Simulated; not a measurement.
{"material": "N in Au at 650 K", "family": "solutes at the grain boundaries of liners, plugs and other chip metals", "design": {"metal": "Au", "solute": "N", "kelvin": 650}, "subject": "A solute's segregation to high-angle grain boundaries of a metal", "method": "The DFT code: r²SCAN with PAW at 420 eV and Gaussian smearing of 0.2 eV, extrapolated to none, with spin where the host is Co, and a starting spin on solutes that may keep one. One solute lies in a crystal of 96 to 128 atoms, or at one of three high-angle boundaries in a periodic bicrystal of 80 to 112. The learned potential PET-OMat (or PET-MAD, for Ti, and for O and F in Co, Mo and W) picks up to four sites at each, and DFT relaxes them. The boundaries' widths, the harmonic vibrations and the thermal expansion come from such a potential. White and Coghlan's isotherm combines the sites. Each energy is corrected, from DFT's stress, for the strain that the cell would release if the grain could swell or the boundary widen. The boundary's stiffness is the potential's.", "check_against_measurements": {"summary": "No usable free energy of one solute was found measured in any of these metals, so the checks are on others. On fourteen pairs in Cu, Ni, Al, Pt and Nb, the change between two solutes was 0.28 eV off, against 0.46 for predicting no change, and on ten in Fe it was 0.55 against 0.35, mostly since P and S were 1.1 and 0.7 eV too strong, with nearly every large change in the right direction. The measured values were about 0.6 of ours, so the error grows with the strength. Four pairs in hcp metals were checked, which is too few for a verdict. Ca and Y in Mg (−0.37 and −0.25 eV) were near the −0.32 and −0.27 that we derived from single boundaries' profiles (Mouhib 2024, whose own value from the peak is about −0.16, and Robson 2016). Co and Cr in Zr were too strong by 1.2 and 0.5 eV, against tracer diffusion's −0.07 and 0 (Corvalán Moya 2007), and the cause is unchecked. In an as-grown Ru film, which needn't be at equilibrium, one impurity that segregates in our calculation wasn't enriched at the boundaries (Wang and co-workers). Nothing checks the deepest site or the added volume, and the clean boundaries' energies, which the reports print, failed a check against hot metals, by threefold in W and Mo.", "properties": {"free energy of segregation to the boundaries": {"bar": "unchecked", "least_change_taken_as_resolved": "0.7 eV"}}, "failed": {"a clean boundary's energy": "an error in a change of 0.60 in the logarithm, against a bar of 0.30 and 0.50 for predicting no change"}}, "limits": "Three ordered boundaries stand for a polycrystal's. The sites fill independently, so solutes neither attract nor repel one another, beyond their own images 5 to 10 Å away. Whether the solute would dissolve or precipitate isn't tested. A site is set aside if the boundary rebuilds around it and stays so without the solute. In the small cell one grain can slide about 1 Å towards a solute. Such sites are kept, and their number is rough. A solute with no preference comes out near −0.05 eV, since the sites that are counted can make several monolayers. The boundaries in Ti, hcp Co and Au include twins or other boundaries of low energy, since some that are more general rebuild in the potential. r²SCAN in the DFT code gives hcp Co a fault of −75 mJ/m², against a measured 27 (Korner 1983), and magnetises Pd, which is held nonmagnetic here. The causes are unchecked. A solute with spin starts from one state in each cell, and no lower one is sought. In test cells of non-magnetic metals, of which only Cu's had a grain boundary, other starts lowered none by more than 0.13 eV, except Co in Au (0.7 eV). At the twist boundaries of Ti and hcp Co, the k-mesh lacks some of the cell's symmetry along its long axis, which the DFT code may warn of. The effect wasn't measured.", "values": [{"property": "volume that one dissolved atom adds", "value": 14.574, "unit": "Å³"}, {"property": "free energy of segregation to the boundaries", "value": -0.433, "unit": "eV"}, {"property": "segregation energy at the deepest site that was calculated", "value": -0.647, "unit": "eV"}], "free_energy_of_segregation_eV_by_kelvin": {"400": -0.499, "500": -0.471, "600": -0.445, "700": -0.421, "800": -0.399, "900": -0.375}, "report": "Au is fcc here, with a = 4.124 Å and a bulk modulus of 153 GPa.\nIn the grain, N (interstitial, 4 neighbours at 2.07 Å and the next at 3.44) changes the volume by +14.57 Å³, or +83% of one Au atom's. The learned potential PET-OMat relaxed that cell, and r²SCAN's forces on it were too small to ask for a further step.\nAnother site there (in place of one Au, 3 neighbours at 2.08 Å and the next at 3.20) is 0.39 eV higher.\nAnother site there (interstitial, 6 neighbours at 2.24 Å and the next at 3.57) is 0.57 eV higher.\nThe energy to move one N from the grain to each site, without vibrations, so that a negative one attracts it. The learned potential PET-OMat picked and first relaxed these sites, and r²SCAN in the DFT code relaxed them further wherever its forces asked for that. A site's number names a place in that clean boundary, and is the same for every solute in this metal. Its count can take in other sites that are nearly alike.\n  Σ9(221) tilt, clean 0.28 J/m² at 0 K:\n    -0.33 eV, counted as 7.8 sites/nm² (interstitial, with like sites only 2.91 Å apart, 5 neighbours at 2.16–2.39 Å and the next at 3.06)\n    -0.28 eV, counted as 7.8 sites/nm² (interstitial, with like sites only 2.91 Å apart, 4 neighbours at 2.11–2.26 Å and the next at 2.94)\n    -0.17 eV, counted as 7.8 sites/nm² (interstitial, with like sites only 2.91 Å apart, 5 neighbours at 2.20–2.27 Å and the next at 3.37)\n    +0.13 eV, counted as 2.0 sites/nm² (in place of one Au, 1.3 Å from site 10, with like sites only 2.92 Å apart, 3 neighbours at 2.07–2.09 Å and the next at 3.17)\n  Σ11(113) tilt, clean 0.12 J/m² at 0 K:\n    -0.46 eV, counted as 7.1 sites/nm² (interstitial, with like sites only 2.92 Å apart, 5 neighbours at 2.11–2.20 Å and the next at 3.43)\n    -0.24 eV, counted as 7.1 sites/nm² (interstitial, with like sites only 2.92 Å apart, 4 neighbours at 2.07–2.09 Å and the next at 3.04)\n    -0.22 eV, counted as 7.1 sites/nm² (in place of one Au, 1.9 Å from site 3, with like sites only 2.92 Å apart, 4 neighbours at 2.06–2.11 Å and the next at 3.40)\n  Σ5(100) twist, clean 0.32 J/m² at 0 K:\n    -0.65 eV, counted as 4.7 sites/nm² (interstitial, 4 neighbours at 2.10–2.12 Å and the next at 3.26)\n    -0.61 eV, counted as 14.1 sites/nm² (interstitial, 4 neighbours at 2.11–2.13 Å and the next at 3.20)\n    -0.45 eV, counted as 4.7 sites/nm² (in place of one Au, 1.3 Å from site 1, with like sites only 2.70 Å apart, 4 neighbours at 2.08–2.19 Å and the next at 3.14)\n    Sites set aside, since the metal stayed rebuilt in the potential once the solute was gone: 1.\nTo the three boundaries together, at 650 K and a quarter of a monolayer, the free energy of segregation is -0.43 eV. It would be -0.52 without the vibrations and thermal expansion, which are the learned potential's, on the structures that it relaxed.", "cells": [{"cell": "clean grain", "k_mesh": [3, 3, 3], "energy_eV": -1421658.6467192245, "stress_GPa": [[0.0945, -0.0, -0.0], [-0.0, 0.0945, 0.0], [-0.0, 0.0, 0.0945]], "total_site_moment_bohr_magnetons": 0.0, "start_made_by": "the ideal lattice", "start_angstrom": {"symbols": ["Au", "Au", "Au", "Au", "Au", "Au", "Au", "Au", "Au", "Au", "Au", "Au", "Au", "Au", "Au", "Au", "Au", "Au", "Au", "Au", "Au", "Au", "Au", "Au", "Au", "Au", "Au", "Au", "Au", "Au", "Au", "Au", "Au", "Au", "Au", "Au", "Au", "Au", "Au", "Au", "Au", "Au", "Au", "Au", "Au", "Au", "Au", "Au", "Au", "Au", "Au", "Au", "Au", "Au", "Au", "Au", "Au", "Au", "Au", "Au", "Au", "Au", "Au", "Au", "Au", "Au", "Au", "Au", "Au", "Au", "Au", "Au", "Au", "Au", "Au", "Au", "Au", "Au", "Au", "Au", "Au", "Au", "Au", "Au", "Au", "Au", "Au", "Au", "Au", "Au", "Au", "Au", "Au", "Au", "Au", "Au", "Au", "Au", "Au", "Au", "Au", "Au", "Au", "Au", "Au", "Au", "Au", "Au"], "cell": [[12.3729, 0.0, 0.0], [0.0, 12.3729, 0.0], [0.0, 0.0, 12.3729]], "positions": [[0.0, 0.0, 0.0], [0.0, 2.06215, 2.06215], [2.06215, 0.0, 2.06215], [2.06215, 2.06215, 0.0], [0.0, 0.0, 4.1243], [0.0, 2.06215, 6.18645], [2.06215, 0.0, 6.18645], [2.06215, 2.06215, 4.1243], [0.0, 0.0, 8.2486], [0.0, 2.06215, 10.31075], [2.06215, 0.0, 10.31075], [2.06215, 2.06215, 8.2486], [0.0, 4.1243, 0.0], [0.0, 6.18645, 2.06215], [2.06215, 4.1243, 2.06215], [2.06215, 6.18645, 0.0], [0.0, 4.1243, 4.1243], [0.0, 6.18645, 6.18645], [2.06215, 4.1243, 6.18645], [2.06215, 6.18645, 4.1243], [0.0, 4.1243, 8.2486], [0.0, 6.18645, 10.31075], [2.06215, 4.1243, 10.31075], [2.06215, 6.18645, 8.2486], [0.0, 8.2486, 0.0], [0.0, 10.31075, 2.06215], [2.06215, 8.2486, 2.06215], [2.06215, 10.31075, 0.0], [0.0, 8.2486, 4.1243], [0.0, 10.31075, 6.18645], [2.06215, 8.2486, 6.18645], [2.06215, 10.31075, 4.1243], [0.0, 8.2486, 8.2486], [0.0, 10.31075, 10.31075], [2.06215, 8.2486, 10.31075], [2.06215, 10.31075, 8.2486], [4.1243, 0.0, 0.0], [4.1243, 2.06215, 2.06215], [6.18645, 0.0, 2.06215], [6.18645, 2.06215, 0.0], [4.1243, 0.0, 4.1243], [4.1243, 2.06215, 6.18645], [6.18645, 0.0, 6.18645], [6.18645, 2.06215, 4.1243], [4.1243, 0.0, 8.2486], [4.1243, 2.06215, 10.31075], [6.18645, 0.0, 10.31075], [6.18645, 2.06215, 8.2486], [4.1243, 4.1243, 0.0], [4.1243, 6.18645, 2.06215], [6.18645, 4.1243, 2.06215], [6.18645, 6.18645, 0.0], [4.1243, 4.1243, 4.1243], [4.1243, 6.18645, 6.18645], [6.18645, 4.1243, 6.18645], [6.18645, 6.18645, 4.1243], [4.1243, 4.1243, 8.2486], [4.1243, 6.18645, 10.31075], [6.18645, 4.1243, 10.31075], [6.18645, 6.18645, 8.2486], [4.1243, 8.2486, 0.0], [4.1243, 10.31075, 2.06215], [6.18645, 8.2486, 2.06215], [6.18645, 10.31075, 0.0], [4.1243, 8.2486, 4.1243], [4.1243, 10.31075, 6.18645], [6.18645, 8.2486, 6.18645], [6.18645, 10.31075, 4.1243], [4.1243, 8.2486, 8.2486], [4.1243, 10.31075, 10.31075], [6.18645, 8.2486, 10.31075], [6.18645, 10.31075, 8.2486], [8.2486, 0.0, 0.0], [8.2486, 2.06215, 2.06215], [10.31075, 0.0, 2.06215], [10.31075, 2.06215, 0.0], [8.2486, 0.0, 4.1243], [8.2486, 2.06215, 6.18645], [10.31075, 0.0, 6.18645], [10.31075, 2.06215, 4.1243], [8.2486, 0.0, 8.2486], [8.2486, 2.06215, 10.31075], [10.31075, 0.0, 10.31075], [10.31075, 2.06215, 8.2486], [8.2486, 4.1243, 0.0], [8.2486, 6.18645, 2.06215], [10.31075, 4.1243, 2.06215], [10.31075, 6.18645, 0.0], [8.2486, 4.1243, 4.1243], [8.2486, 6.18645, 6.18645], [10.31075, 4.1243, 6.18645], [10.31075, 6.18645, 4.1243], [8.2486, 4.1243, 8.2486], [8.2486, 6.18645, 10.31075], [10.31075, 4.1243, 10.31075], [10.31075, 6.18645, 8.2486], [8.2486, 8.2486, 0.0], [8.2486, 10.31075, 2.06215], [10.31075, 8.2486, 2.06215], [10.31075, 10.31075, 0.0], [8.2486, 8.2486, 4.1243], [8.2486, 10.31075, 6.18645], [10.31075, 8.2486, 6.18645], [10.31075, 10.31075, 4.1243], [8.2486, 8.2486, 8.2486], [8.2486, 10.31075, 10.31075], [10.31075, 8.2486, 10.31075], [10.31075, 10.31075, 8.2486]]}, "relaxed_by_dft_angstrom": {"symbols": ["Au", "Au", "Au", "Au", "Au", "Au", "Au", "Au", "Au", "Au", "Au", "Au", "Au", "Au", "Au", "Au", "Au", "Au", "Au", "Au", "Au", "Au", "Au", "Au", "Au", "Au", "Au", "Au", "Au", "Au", "Au", "Au", "Au", "Au", "Au", "Au", "Au", "Au", "Au", "Au", "Au", "Au", "Au", "Au", "Au", "Au", "Au", "Au", "Au", "Au", "Au", "Au", "Au", "Au", "Au", "Au", "Au", "Au", "Au", "Au", "Au", "Au", "Au", "Au", "Au", "Au", "Au", "Au", "Au", "Au", "Au", "Au", "Au", "Au", "Au", "Au", "Au", "Au", "Au", "Au", "Au", "Au", "Au", "Au", "Au", "Au", "Au", "Au", "Au", "Au", "Au", "Au", "Au", "Au", "Au", "Au", "Au", "Au", "Au", "Au", "Au", "Au", "Au", "Au", "Au", "Au", "Au", "Au"], "cell": [[12.3729, 0.0, 0.0], [0.0, 12.3729, 0.0], [0.0, 0.0, 12.3729]], "positions": [[0.0, 0.0, 0.0], [0.0, 2.06215, 2.06215], [2.06215, 0.0, 2.06215], [2.06215, 2.06215, 0.0], [0.0, 0.0, 4.1243], [0.0, 2.06215, 6.18645], [2.06215, 0.0, 6.18645], [2.06215, 2.06215, 4.1243], [0.0, 0.0, 8.2486], [0.0, 2.06215, 10.31075], [2.06215, 0.0, 10.31075], [2.06215, 2.06215, 8.2486], [0.0, 4.1243, 0.0], [0.0, 6.18645, 2.06215], [2.06215, 4.1243, 2.06215], [2.06215, 6.18645, 0.0], [0.0, 4.1243, 4.1243], [0.0, 6.18645, 6.18645], [2.06215, 4.1243, 6.18645], [2.06215, 6.18645, 4.1243], [0.0, 4.1243, 8.2486], [0.0, 6.18645, 10.31075], [2.06215, 4.1243, 10.31075], [2.06215, 6.18645, 8.2486], [0.0, 8.2486, 0.0], [0.0, 10.31075, 2.06215], [2.06215, 8.2486, 2.06215], [2.06215, 10.31075, 0.0], [0.0, 8.2486, 4.1243], [0.0, 10.31075, 6.18645], [2.06215, 8.2486, 6.18645], [2.06215, 10.31075, 4.1243], [0.0, 8.2486, 8.2486], [0.0, 10.31075, 10.31075], [2.06215, 8.2486, 10.31075], [2.06215, 10.31075, 8.2486], [4.1243, 0.0, 0.0], [4.1243, 2.06215, 2.06215], [6.18645, 0.0, 2.06215], [6.18645, 2.06215, 0.0], [4.1243, 0.0, 4.1243], [4.1243, 2.06215, 6.18645], [6.18645, 0.0, 6.18645], [6.18645, 2.06215, 4.1243], [4.1243, 0.0, 8.2486], [4.1243, 2.06215, 10.31075], [6.18645, 0.0, 10.31075], [6.18645, 2.06215, 8.2486], [4.1243, 4.1243, 0.0], [4.1243, 6.18645, 2.06215], [6.18645, 4.1243, 2.06215], [6.18645, 6.18645, 0.0], [4.1243, 4.1243, 4.1243], [4.1243, 6.18645, 6.18645], [6.18645, 4.1243, 6.18645], [6.18645, 6.18645, 4.1243], [4.1243, 4.1243, 8.2486], [4.1243, 6.18645, 10.31075], [6.18645, 4.1243, 10.31075], [6.18645, 6.18645, 8.2486], [4.1243, 8.2486, 0.0], [4.1243, 10.31075, 2.06215], [6.18645, 8.2486, 2.06215], [6.18645, 10.31075, 0.0], [4.1243, 8.2486, 4.1243], [4.1243, 10.31075, 6.18645], [6.18645, 8.2486, 6.18645], [6.18645, 10.31075, 4.1243], [4.1243, 8.2486, 8.2486], [4.1243, 10.31075, 10.31075], [6.18645, 8.2486, 10.31075], [6.18645, 10.31075, 8.2486], [8.2486, 0.0, 0.0], [8.2486, 2.06215, 2.06215], [10.31075, 0.0, 2.06215], [10.31075, 2.06215, 0.0], [8.2486, 0.0, 4.1243], [8.2486, 2.06215, 6.18645], [10.31075, 0.0, 6.18645], [10.31075, 2.06215, 4.1243], [8.2486, 0.0, 8.2486], [8.2486, 2.06215, 10.31075], [10.31075, 0.0, 10.31075], [10.31075, 2.06215, 8.2486], [8.2486, 4.1243, 0.0], [8.2486, 6.18645, 2.06215], [10.31075, 4.1243, 2.06215], [10.31075, 6.18645, 0.0], [8.2486, 4.1243, 4.1243], [8.2486, 6.18645, 6.18645], [10.31075, 4.1243, 6.18645], [10.31075, 6.18645, 4.1243], [8.2486, 4.1243, 8.2486], [8.2486, 6.18645, 10.31075], [10.31075, 4.1243, 10.31075], [10.31075, 6.18645, 8.2486], [8.2486, 8.2486, 0.0], [8.2486, 10.31075, 2.06215], [10.31075, 8.2486, 2.06215], [10.31075, 10.31075, 0.0], [8.2486, 8.2486, 4.1243], [8.2486, 10.31075, 6.18645], [10.31075, 8.2486, 6.18645], [10.31075, 10.31075, 4.1243], [8.2486, 8.2486, 8.2486], [8.2486, 10.31075, 10.31075], [10.31075, 8.2486, 10.31075], [10.31075, 10.31075, 8.2486]]}}, {"cell": "grain with one N", "site": "interstitial, 4 neighbours at 2.07 Å and the next at 3.44", "energy_from_the_grain_eV": 0.0, "k_mesh": [3, 3, 3], "energy_eV": -1422039.5190748759, "stress_GPa": [[-1.0812, 0.0, 0.0], [0.0, -1.0812, -0.0], [0.0, -0.0, -1.0812]], "total_site_moment_bohr_magnetons": 0.0, "start_made_by": "relaxation in the learned potential PET-OMat", "start_angstrom": {"symbols": ["Au", "Au", "Au", "Au", "Au", "Au", "Au", "Au", "Au", "Au", "Au", "Au", "Au", "Au", "Au", "Au", "Au", "Au", "Au", "Au", "Au", "Au", "Au", "Au", "Au", "Au", "Au", "Au", "Au", "Au", "Au", "Au", "Au", "Au", "Au", "Au", "Au", "Au", "Au", "Au", "Au", "Au", "Au", "Au", "Au", "Au", "Au", "Au", "Au", "Au", "Au", "Au", "Au", "Au", "Au", "Au", "Au", "Au", "Au", "Au", "Au", "Au", "Au", "Au", "Au", "Au", "Au", "Au", "Au", "Au", "Au", "Au", "Au", "Au", "Au", "Au", "Au", "Au", "Au", "Au", "Au", "Au", "Au", "Au", "Au", "Au", "Au", "Au", "Au", "Au", "Au", "Au", "Au", "Au", "Au", "Au", "Au", "Au", "Au", "Au", "Au", "Au", "Au", "Au", "Au", "Au", "Au", "Au", "N"], "cell": [[12.3729, 0.0, 0.0], [0.0, 12.3729, 0.0], [0.0, 0.0, 12.3729]], "positions": [[-0.161923, -0.160451, -0.157819], [-0.161923, 2.228263, 2.230895], [2.226791, -0.160451, 2.230895], [2.226791, 2.228263, -0.157819], [-0.000174, 0.001298, 4.149105], [-0.001811, 2.068151, 6.194947], [2.066679, -0.000339, 6.194947], [2.065042, 2.066514, 4.149105], [-0.001811, -0.000339, 8.251029], [-0.000174, 2.066514, 10.296871], [2.065042, 0.001298, 10.296871], [2.066679, 2.068151, 8.251029], [-0.000174, 4.146473, 0.00393], [-0.001811, 6.192315, 2.070783], [2.065042, 4.146473, 2.069146], [2.066679, 6.192315, 0.002293], [-0.019546, 4.192393, 4.195025], [-0.004527, 6.203781, 6.206413], [2.064878, 4.13034, 6.198841], [2.064878, 6.196209, 4.132972], [-1e-05, 4.13034, 8.247135], [-1e-05, 6.196209, 10.313004], [2.084414, 4.192393, 10.250951], [2.069395, 6.203781, 8.239563], [-0.001811, 8.248397, 0.002293], [-0.000174, 10.294239, 2.069146], [2.066679, 8.248397, 2.070783], [2.065042, 10.294239, 0.00393], [-1e-05, 8.244503, 4.132972], [-1e-05, 10.310372, 6.198841], [2.069395, 8.236931, 6.206413], [2.084414, 10.248319, 4.195025], [-0.004527, 8.236931, 8.239563], [-0.019546, 10.248319, 10.250951], [2.064878, 8.244503, 10.313004], [2.064878, 10.310372, 8.247135], [4.145001, 0.001298, 0.00393], [4.145001, 2.066514, 2.069146], [6.190843, -0.000339, 2.070783], [6.190843, 2.068151, 0.002293], [4.190921, -0.018074, 4.195025], [4.128868, 2.06635, 6.198841], [6.202309, -0.003055, 6.206413], [6.194737, 2.06635, 4.132972], [4.128868, 0.001462, 8.247135], [4.190921, 2.085886, 10.250951], [6.194737, 0.001462, 10.313004], [6.202309, 2.070867, 8.239563], [4.190921, 4.192393, -0.015442], [4.128868, 6.196209, 2.068982], [6.194737, 4.13034, 2.068982], [6.202309, 6.203781, -0.000423], [4.111261, 4.112733, 4.115365], [4.128457, 6.181531, 6.184163], [6.180059, 4.129929, 6.184163], [6.180059, 6.181531, 4.13256], [4.142682, 4.144154, 8.227272], [4.142682, 6.216072, 10.29919], [6.2146, 4.144154, 10.29919], [6.194292, 6.195764, 8.24758], [4.128868, 8.244503, 0.004094], [4.190921, 10.248319, 2.088518], [6.202309, 8.236931, 2.073499], [6.194737, 10.310372, 0.004094], [4.142682, 8.22464, 4.146786], [4.142682, 10.296558, 6.218704], [6.194292, 8.244948, 6.198396], [6.2146, 10.296558, 4.146786], [4.128457, 8.259181, 8.261813], [4.111261, 10.327979, 10.330611], [6.180059, 8.259181, 10.313415], [6.180059, 10.310784, 8.261813], [8.246925, -0.000339, 0.002293], [8.246925, 2.068151, 2.070783], [10.292767, 0.001298, 2.069146], [10.292767, 2.066514, 0.00393], [8.243031, 0.001462, 4.132972], [8.235459, 2.070867, 6.206413], [10.3089, 0.001462, 6.198841], [10.246847, 2.085886, 4.195025], [8.235459, -0.003055, 8.239563], [8.243031, 2.06635, 10.313004], [10.246847, -0.018074, 10.250951], [10.3089, 2.06635, 8.247135], [8.243031, 4.13034, 0.004094], [8.235459, 6.203781, 2.073499], [10.246847, 4.192393, 2.088518], [10.3089, 6.196209, 0.004094], [8.223168, 4.144154, 4.146786], [8.243476, 6.195764, 6.198396], [10.295086, 4.144154, 6.218704], [10.295086, 6.216072, 4.146786], [8.257709, 4.129929, 8.261813], [8.257709, 6.181531, 10.313415], [10.326507, 4.112733, 10.330611], [10.309311, 6.181531, 8.261813], [8.235459, 8.236931, -0.000423], [8.243031, 10.310372, 2.068982], [10.3089, 8.244503, 2.068982], [10.246847, 10.248319, -0.015442], [8.257709, 8.259181, 4.13256], [8.257709, 10.310784, 6.184163], [10.309311, 8.259181, 6.184163], [10.326507, 10.327979, 4.115365], [8.243476, 8.244948, 8.24758], [8.223168, 10.296558, 10.29919], [10.295086, 8.22464, 10.29919], [10.295086, 10.296558, 8.227272], [1.032434, 1.033906, 1.036538]]}, "relaxed_by_dft_angstrom": {"symbols": ["Au", "Au", "Au", "Au", "Au", "Au", "Au", "Au", "Au", "Au", "Au", "Au", "Au", "Au", "Au", "Au", "Au", "Au", "Au", "Au", "Au", "Au", "Au", "Au", "Au", "Au", "Au", "Au", "Au", "Au", "Au", "Au", "Au", "Au", "Au", "Au", "Au", "Au", "Au", "Au", "Au", "Au", "Au", "Au", "Au", "Au", "Au", "Au", "Au", "Au", "Au", "Au", "Au", "Au", "Au", "Au", "Au", "Au", "Au", "Au", "Au", "Au", "Au", "Au", "Au", "Au", "Au", "Au", "Au", "Au", "Au", "Au", "Au", "Au", "Au", "Au", "Au", "Au", "Au", "Au", "Au", "Au", "Au", "Au", "Au", "Au", "Au", "Au", "Au", "Au", "Au", "Au", "Au", "Au", "Au", "Au", "Au", "Au", "Au", "Au", "Au", "Au", "Au", "Au", "Au", "Au", "Au", "Au", "N"], "cell": [[12.3729, 0.0, 0.0], [0.0, 12.3729, 0.0], [0.0, 0.0, 12.3729]], "positions": [[-0.161923, -0.160451, -0.157819], [-0.161923, 2.228263, 2.230895], [2.226791, -0.160451, 2.230895], [2.226791, 2.228263, -0.157819], [-0.000174, 0.001298, 4.149105], [-0.001811, 2.068151, 6.194947], [2.066679, -0.000339, 6.194947], [2.065042, 2.066514, 4.149105], [-0.001811, -0.000339, 8.251029], [-0.000174, 2.066514, 10.296871], [2.065042, 0.001298, 10.296871], [2.066679, 2.068151, 8.251029], [-0.000174, 4.146473, 0.00393], [-0.001811, 6.192315, 2.070783], [2.065042, 4.146473, 2.069146], [2.066679, 6.192315, 0.002293], [-0.019546, 4.192393, 4.195025], [-0.004527, 6.203781, 6.206413], [2.064878, 4.13034, 6.198841], [2.064878, 6.196209, 4.132972], [-1e-05, 4.13034, 8.247135], [-1e-05, 6.196209, 10.313004], [2.084414, 4.192393, 10.250951], [2.069395, 6.203781, 8.239563], [-0.001811, 8.248397, 0.002293], [-0.000174, 10.294239, 2.069146], [2.066679, 8.248397, 2.070783], [2.065042, 10.294239, 0.00393], [-1e-05, 8.244503, 4.132972], [-1e-05, 10.310372, 6.198841], [2.069395, 8.236931, 6.206413], [2.084414, 10.248319, 4.195025], [-0.004527, 8.236931, 8.239563], [-0.019546, 10.248319, 10.250951], [2.064878, 8.244503, 10.313004], [2.064878, 10.310372, 8.247135], [4.145001, 0.001298, 0.00393], [4.145001, 2.066514, 2.069146], [6.190843, -0.000339, 2.070783], [6.190843, 2.068151, 0.002293], [4.190921, -0.018074, 4.195025], [4.128868, 2.06635, 6.198841], [6.202309, -0.003055, 6.206413], [6.194737, 2.06635, 4.132972], [4.128868, 0.001462, 8.247135], [4.190921, 2.085886, 10.250951], [6.194737, 0.001462, 10.313004], [6.202309, 2.070867, 8.239563], [4.190921, 4.192393, -0.015442], [4.128868, 6.196209, 2.068982], [6.194737, 4.13034, 2.068982], [6.202309, 6.203781, -0.000423], [4.111261, 4.112733, 4.115365], [4.128457, 6.181531, 6.184163], [6.180059, 4.129929, 6.184163], [6.180059, 6.181531, 4.132561], [4.142682, 4.144154, 8.227272], [4.142682, 6.216072, 10.29919], [6.2146, 4.144154, 10.29919], [6.194292, 6.195764, 8.24758], [4.128868, 8.244503, 0.004094], [4.190921, 10.248319, 2.088518], [6.202309, 8.236931, 2.073499], [6.194737, 10.310372, 0.004094], [4.142682, 8.22464, 4.146786], [4.142682, 10.296558, 6.218704], [6.194292, 8.244948, 6.198396], [6.2146, 10.296558, 4.146786], [4.128457, 8.259181, 8.261813], [4.111261, 10.327979, 10.330611], [6.180059, 8.259181, 10.313415], [6.180059, 10.310783, 8.261813], [8.246925, -0.000339, 0.002293], [8.246925, 2.068151, 2.070783], [10.292767, 0.001298, 2.069146], [10.292767, 2.066514, 0.00393], [8.243031, 0.001462, 4.132972], [8.235459, 2.070867, 6.206413], [10.3089, 0.001462, 6.198841], [10.246847, 2.085886, 4.195025], [8.235459, -0.003055, 8.239563], [8.243031, 2.06635, 10.313004], [10.246847, -0.018074, 10.250951], [10.3089, 2.06635, 8.247135], [8.243031, 4.13034, 0.004094], [8.235459, 6.203781, 2.073499], [10.246847, 4.192393, 2.088518], [10.3089, 6.196209, 0.004094], [8.223168, 4.144154, 4.146786], [8.243476, 6.195764, 6.198396], [10.295086, 4.144154, 6.218704], [10.295086, 6.216072, 4.146786], [8.257709, 4.129929, 8.261813], [8.257709, 6.181531, 10.313415], [10.326507, 4.112733, 10.330611], [10.309311, 6.181531, 8.261813], [8.235459, 8.236931, -0.000423], [8.243031, 10.310372, 2.068982], [10.3089, 8.244503, 2.068982], [10.246847, 10.248319, -0.015442], [8.257709, 8.259181, 4.132561], [8.257709, 10.310783, 6.184163], [10.309311, 8.259181, 6.184163], [10.326507, 10.327979, 4.115365], [8.243476, 8.244948, 8.24758], [8.223168, 10.296558, 10.29919], [10.295086, 8.22464, 10.29919], [10.295086, 10.296558, 8.227272], [1.032434, 1.033906, 1.036538]]}}, {"cell": "grain with one N", "site": "in place of one Au, 3 neighbours at 2.08 Å and the next at 3.20", "energy_from_the_grain_eV": 0.386, "k_mesh": [3, 3, 3], "energy_eV": -1408875.6827700166, "stress_GPa": [[0.0677, -0.059, -0.059], [-0.059, 0.0677, 0.059], [-0.059, 0.059, 0.0677]], "total_site_moment_bohr_magnetons": 0.0, "start_made_by": "relaxation in the learned potential PET-OMat", "start_angstrom": {"symbols": ["N", "Au", "Au", "Au", "Au", "Au", "Au", "Au", "Au", "Au", "Au", "Au", "Au", "Au", "Au", "Au", "Au", "Au", "Au", "Au", "Au", "Au", "Au", "Au", "Au", "Au", "Au", "Au", "Au", "Au", "Au", "Au", "Au", "Au", "Au", "Au", "Au", "Au", "Au", "Au", "Au", "Au", "Au", "Au", "Au", "Au", "Au", "Au", "Au", "Au", "Au", "Au", "Au", "Au", "Au", "Au", "Au", "Au", "Au", "Au", "Au", "Au", "Au", "Au", "Au", "Au", "Au", "Au", "Au", "Au", "Au", "Au", "Au", "Au", "Au", "Au", "Au", "Au", "Au", "Au", "Au", "Au", "Au", "Au", "Au", "Au", "Au", "Au", "Au", "Au", "Au", "Au", "Au", "Au", "Au", "Au", "Au", "Au", "Au", "Au", "Au", "Au", "Au", "Au", "Au", "Au", "Au", "Au"], "cell": [[12.3729, 0.0, 0.0], [0.0, 12.3729, 0.0], [0.0, 0.0, 12.3729]], "positions": [[0.782816, -0.779172, -0.775898], [0.011383, 2.009149, 2.012423], [2.047675, 0.019274, 2.077751], [2.047675, 2.074478, 0.022547], [-0.002336, 0.00598, 4.117871], [-0.010823, 2.078237, 6.184297], [2.049845, 0.020765, 6.19993], [2.049104, 2.07196, 4.124572], [-0.020067, 0.023711, 8.244684], [-0.01563, 2.074478, 10.332143], [2.1021, 0.126245, 10.277717], [2.056808, 2.116749, 8.232975], [-0.002336, 4.114598, 0.009253], [-0.010823, 6.181024, 2.08151], [2.049104, 4.121299, 2.075233], [2.049845, 6.196656, 0.024038], [-0.010158, 4.130657, 4.13393], [-0.013946, 6.20742, 6.210693], [2.055356, 4.143256, 6.186771], [2.055356, 6.183498, 4.146529], [-0.008884, 4.153308, 8.252681], [-0.017121, 6.196656, 10.329972], [2.05567, 4.141991, 10.324148], [2.048306, 6.208321, 8.268247], [-0.020067, 8.241411, 0.026985], [-0.01563, 10.32887, 2.077751], [2.056808, 8.229702, 2.120022], [2.1021, 10.274444, 0.129518], [-0.008884, 8.249408, 4.156581], [-0.017121, 10.326699, 6.19993], [2.048306, 8.264974, 6.211594], [2.05567, 10.320875, 4.145264], [-0.034621, 8.262916, 8.266189], [-0.122601, 10.274444, 10.277717], [2.037546, 8.267598, 10.342271], [2.037546, 10.338998, 8.270871], [4.135133, 0.023711, 0.026985], [4.118802, 2.066904, 2.070177], [6.19552, 0.014467, 2.08151], [6.19552, 2.078237, 0.017741], [4.127136, 0.012528, 4.156581], [4.123932, 2.08603, 6.186307], [6.169124, 0.017591, 6.210693], [6.193265, 2.070407, 4.126099], [4.113628, 0.038265, 8.266189], [4.146842, 2.116749, 10.323009], [6.179888, 0.020765, 10.329972], [6.19351, 2.08603, 8.255885], [4.127136, 4.153308, 0.015801], [4.123932, 6.183034, 2.089304], [6.193265, 4.122826, 2.07368], [6.169124, 6.20742, 0.020864], [4.123935, 4.127521, 4.130795], [4.115459, 6.204938, 6.208211], [6.187395, 4.136515, 6.192423], [6.187395, 6.18915, 4.139788], [4.124889, 4.157406, 8.254929], [4.11157, 6.208321, 10.331511], [6.193047, 4.143256, 10.324461], [6.171606, 6.204938, 8.264358], [4.113628, 8.262916, 0.041538], [4.146842, 10.319736, 2.120022], [6.19351, 8.252612, 2.089304], [6.179888, 10.326699, 0.024038], [4.124889, 8.251655, 4.160679], [4.11157, 10.328238, 6.211594], [6.171606, 8.261085, 6.208211], [6.193047, 10.321188, 4.146529], [4.095646, 8.280898, 8.284171], [4.108946, 10.338998, 10.342271], [6.168223, 8.264974, 10.331511], [6.168223, 10.328238, 8.268247], [8.261946, 0.00598, 0.009253], [8.279124, 2.05177, 2.055043], [10.367395, -0.007739, 2.012423], [10.367395, 2.009149, -0.004466], [8.245887, 0.013802, 4.13393], [8.253718, 2.070407, 6.186552], [10.298307, 0.014467, 6.184297], [10.324774, 2.05177, 4.100694], [8.223236, 0.012528, 8.252681], [8.255246, 2.07196, 10.330714], [10.302066, 0.019274, 10.332143], [10.30964, 2.066904, 8.261015], [8.245887, 4.130657, 0.017076], [8.253718, 6.183279, 2.07368], [10.324774, 4.09742, 2.055043], [10.298307, 6.181024, 0.017741], [8.256749, 4.119795, 4.123069], [8.24003, 6.18915, 6.192423], [10.306137, 4.122826, 6.186552], [10.306137, 6.183279, 4.126099], [8.249023, 4.127521, 8.255882], [8.233289, 6.183498, 10.324461], [10.304584, 4.121299, 10.330714], [10.290514, 6.183034, 8.255885], [8.223236, 8.249408, 0.015801], [8.255246, 10.32744, 2.075233], [10.30964, 8.257742, 2.070177], [10.302066, 10.32887, 0.022547], [8.249023, 8.252609, 4.130795], [8.233289, 10.321188, 6.186771], [10.290514, 8.252612, 6.186307], [10.304584, 10.32744, 4.124572], [8.219138, 8.251655, 8.254929], [8.234553, 10.320875, 10.324148], [10.259795, 8.229702, 10.323009], [10.259795, 10.319736, 8.232975]]}, "relaxed_by_dft_angstrom": {"symbols": ["N", "Au", "Au", "Au", "Au", "Au", "Au", "Au", "Au", "Au", "Au", "Au", "Au", "Au", "Au", "Au", "Au", "Au", "Au", "Au", "Au", "Au", "Au", "Au", "Au", "Au", "Au", "Au", "Au", "Au", "Au", "Au", "Au", "Au", "Au", "Au", "Au", "Au", "Au", "Au", "Au", "Au", "Au", "Au", "Au", "Au", "Au", "Au", "Au", "Au", "Au", "Au", "Au", "Au", "Au", "Au", "Au", "Au", "Au", "Au", "Au", "Au", "Au", "Au", "Au", "Au", "Au", "Au", "Au", "Au", "Au", "Au", "Au", "Au", "Au", "Au", "Au", "Au", "Au", "Au", "Au", "Au", "Au", "Au", "Au", "Au", "Au", "Au", "Au", "Au", "Au", "Au", "Au", "Au", "Au", "Au", "Au", "Au", "Au", "Au", "Au", "Au", "Au", "Au", "Au", "Au", "Au", "Au"], "cell": [[12.3729, 0.0, 0.0], [0.0, 12.3729, 0.0], [0.0, 0.0, 12.3729]], "positions": [[0.753356, -0.749712, -0.746439], [0.004941, 2.014124, 2.017397], [2.035303, 0.018814, 2.078291], [2.035303, 2.075018, 0.022087], [-0.008974, 0.012618, 4.1247], [-0.00827, 2.076438, 6.18864], [2.055562, 0.01548, 6.196025], [2.050241, 2.072725, 4.125231], [-0.021964, 0.025608, 8.244116], [-0.01517, 2.075018, 10.344514], [2.090471, 0.119321, 10.289347], [2.059209, 2.105353, 8.236073], [-0.008974, 4.121427, 0.015892], [-0.00827, 6.185366, 2.079711], [2.050241, 4.121957, 2.075998], [2.055562, 6.192752, 0.018753], [-0.010408, 4.131144, 4.134417], [-0.011921, 6.200542, 6.203816], [2.057061, 4.140181, 6.188192], [2.057061, 6.184919, 4.143454], [-0.005951, 4.141233, 8.253032], [-0.011836, 6.192752, 10.324255], [2.059695, 4.13602, 10.320122], [2.05031, 6.206326, 8.264968], [-0.021964, 8.240843, 0.028881], [-0.01517, 10.341241, 2.078291], [2.059209, 8.2328, 2.108626], [2.090471, 10.286074, 0.122595], [-0.005951, 8.249758, 4.144506], [-0.011836, 10.320982, 6.196025], [2.05031, 8.261694, 6.2096], [2.059695, 10.316849, 4.139293], [-0.028906, 8.262761, 8.266034], [-0.115677, 10.286074, 10.289347], [2.038208, 8.269665, 10.341609], [2.038208, 10.338336, 8.272939], [4.135701, 0.025608, 0.028881], [4.112306, 2.066139, 2.069412], [6.191178, 0.011914, 2.079711], [6.191178, 2.076438, 0.015187], [4.126786, 0.009595, 4.144506], [4.1261, 2.08011, 6.185143], [6.176002, 0.015565, 6.203816], [6.189266, 2.072317, 4.127793], [4.113783, 0.03255, 8.266034], [4.143744, 2.105353, 10.320608], [6.183792, 0.01548, 10.324255], [6.194674, 2.08011, 8.253717], [4.126786, 4.141233, 0.012868], [4.1261, 6.18187, 2.083383], [6.189266, 4.12452, 2.07559], [6.176002, 6.200542, 0.018838], [4.122421, 4.130055, 4.133328], [4.116279, 6.202066, 6.205339], [6.183856, 4.135027, 6.195961], [6.183856, 6.192688, 4.1383], [4.125229, 4.150808, 8.254588], [4.11485, 6.206326, 10.329508], [6.191626, 4.140181, 10.322757], [6.174478, 6.202066, 8.263538], [4.113783, 8.262761, 0.035823], [4.143744, 10.317335, 2.108626], [6.194674, 8.250444, 2.083383], [6.183792, 10.320982, 0.018753], [4.125229, 8.251315, 4.154081], [4.11485, 10.326234, 6.2096], [6.174478, 8.260265, 6.205339], [6.191626, 10.319484, 4.143454], [4.102518, 8.274026, 8.277299], [4.106879, 10.338336, 10.341609], [6.170218, 8.261694, 10.329508], [6.170218, 10.326234, 8.264968], [8.255117, 0.012618, 0.015892], [8.269428, 2.059797, 2.06307], [10.36242, -0.001297, 2.017397], [10.36242, 2.014124, 0.001976], [8.2454, 0.014052, 4.134417], [8.252024, 2.072317, 6.190551], [10.300106, 0.011914, 6.18864], [10.316747, 2.059797, 4.110389], [8.235311, 0.009595, 8.253032], [8.254587, 2.072725, 10.329576], [10.301526, 0.018814, 10.344514], [10.310405, 2.066139, 8.267512], [8.2454, 4.131144, 0.017325], [8.252024, 6.187278, 2.07559], [10.316747, 4.107116, 2.06307], [10.300106, 6.185366, 0.015187], [8.250934, 4.12561, 4.128884], [8.241517, 6.192688, 6.195961], [10.304227, 4.12452, 6.190551], [10.304227, 6.187278, 4.127793], [8.246489, 4.130055, 8.257397], [8.236363, 6.184919, 10.322757], [10.303819, 4.121957, 10.329576], [10.296434, 6.18187, 8.253717], [8.235311, 8.249758, 0.012868], [8.254587, 10.326303, 2.075998], [10.310405, 8.264239, 2.069412], [10.301526, 10.341241, 0.022087], [8.246489, 8.254124, 4.133328], [8.236363, 10.319484, 6.188192], [10.296434, 8.250444, 6.185143], [10.303819, 10.326303, 4.125231], [8.225736, 8.251315, 8.254588], [8.240524, 10.316849, 10.320122], [10.271191, 8.2328, 10.320608], [10.271191, 10.317335, 8.236073]]}}, {"cell": "grain with one N", "site": "interstitial, 6 neighbours at 2.24 Å and the next at 3.57", "energy_from_the_grain_eV": 0.574, "k_mesh": [3, 3, 3], "energy_eV": -1422038.960949444, "stress_GPa": [[-0.8929, -0.0, -0.0], [-0.0, -0.8929, -0.0], [-0.0, -0.0, -0.8929]], "total_site_moment_bohr_magnetons": 0.0, "start_made_by": "relaxation in the learned potential PET-OMat", "start_angstrom": {"symbols": ["Au", "Au", "Au", "Au", "Au", "Au", "Au", "Au", "Au", "Au", "Au", "Au", "Au", "Au", "Au", "Au", "Au", "Au", "Au", "Au", "Au", "Au", "Au", "Au", "Au", "Au", "Au", "Au", "Au", "Au", "Au", "Au", "Au", "Au", "Au", "Au", "Au", "Au", "Au", "Au", "Au", "Au", "Au", "Au", "Au", "Au", "Au", "Au", "Au", "Au", "Au", "Au", "Au", "Au", "Au", "Au", "Au", "Au", "Au", "Au", "Au", "Au", "Au", "Au", "Au", "Au", "Au", "Au", "Au", "Au", "Au", "Au", "Au", "Au", "Au", "Au", "Au", "Au", "Au", "Au", "Au", "Au", "Au", "Au", "Au", "Au", "Au", "Au", "Au", "Au", "Au", "Au", "Au", "Au", "Au", "Au", "Au", "Au", "Au", "Au", "Au", "Au", "Au", "Au", "Au", "Au", "Au", "Au", "N"], "cell": [[12.3729, 0.0, 0.0], [0.0, 12.3729, 0.0], [0.0, 0.0, 12.3729]], "positions": [[-0.164941, 0.002831, 0.005463], [-0.004367, 2.070707, 2.073339], [2.063509, 0.002831, 2.233913], [2.063509, 2.231281, 0.005463], [-0.025537, 0.002831, 4.162942], [-0.008678, 2.075018, 6.191913], [2.063509, 0.002831, 6.191913], [2.063509, 2.091877, 4.162942], [-0.025537, 0.002831, 8.220885], [-0.004367, 2.070707, 10.310487], [2.063509, 0.002831, 10.149913], [2.063509, 2.091877, 8.220885], [-0.025537, 4.160309, 0.005463], [-0.008678, 6.189281, 2.07765], [2.063509, 4.160309, 2.094509], [2.063509, 6.189281, 0.005463], [-0.005609, 4.130434, 4.133067], [-0.009635, 6.189281, 6.191913], [2.063509, 4.142414, 6.191913], [2.063509, 6.189281, 4.145046], [-0.005609, 4.130434, 8.25076], [-0.008678, 6.189281, 10.306176], [2.063509, 4.160309, 10.289317], [2.063509, 6.189281, 8.23878], [-0.025537, 8.218253, 0.005463], [-0.004367, 10.307855, 2.073339], [2.063509, 8.218253, 2.094509], [2.063509, 10.147281, 0.005463], [-0.005609, 8.248128, 4.133067], [-0.008678, 10.303544, 6.191913], [2.063509, 8.236148, 6.191913], [2.063509, 10.286685, 4.162942], [-0.005609, 8.248128, 8.25076], [-0.004367, 10.307855, 10.310487], [2.063509, 8.218253, 10.289317], [2.063509, 10.286685, 8.220885], [4.291959, 0.002831, 0.005463], [4.131385, 2.070707, 2.073339], [6.220987, 0.002831, 2.094509], [6.220987, 2.091877, 0.005463], [4.152555, 0.002831, 4.162942], [4.135696, 2.075018, 6.191913], [6.203092, 0.002831, 6.191913], [6.191112, 2.071949, 4.133067], [4.152555, 0.002831, 8.220885], [4.131385, 2.070707, 10.310487], [6.220987, 0.002831, 10.289317], [6.191112, 2.071949, 8.25076], [4.152555, 4.160309, 0.005463], [4.135696, 6.189281, 2.07765], [6.191112, 4.130434, 2.074581], [6.203092, 6.189281, 0.005463], [4.132627, 4.130434, 4.133067], [4.136653, 6.189281, 6.191913], [6.19116, 4.130482, 6.191913], [6.19116, 6.189281, 4.133114], [4.132627, 4.130434, 8.25076], [4.135696, 6.189281, 10.306176], [6.191112, 4.130434, 10.309246], [6.19116, 6.189281, 8.250712], [4.152555, 8.218253, 0.005463], [4.131385, 10.307855, 2.073339], [6.191112, 8.248128, 2.074581], [6.220987, 10.286685, 0.005463], [4.132627, 8.248128, 4.133067], [4.135696, 10.303544, 6.191913], [6.19116, 8.24808, 6.191913], [6.191112, 10.306613, 4.133067], [4.132627, 8.248128, 8.25076], [4.131385, 10.307855, 10.310487], [6.191112, 8.248128, 10.309246], [6.191112, 10.306613, 8.25076], [8.249959, 0.002831, 0.005463], [8.249959, 2.075018, 2.07765], [10.278931, 0.002831, 2.094509], [10.278931, 2.091877, 0.005463], [8.249959, 0.002831, 4.145046], [8.249959, 2.075975, 6.191913], [10.296826, 0.002831, 6.191913], [10.308805, 2.071949, 4.133067], [8.249959, 0.002831, 8.23878], [8.249959, 2.075018, 10.306176], [10.278931, 0.002831, 10.289317], [10.308805, 2.071949, 8.25076], [8.249959, 4.142414, 0.005463], [8.249959, 6.189281, 2.078607], [10.308805, 4.130434, 2.074581], [10.296826, 6.189281, 0.005463], [8.249959, 4.130482, 4.133114], [8.249959, 6.189281, 6.191913], [10.308758, 4.130482, 6.191913], [10.308758, 6.189281, 4.133114], [8.249959, 4.130482, 8.250712], [8.249959, 6.189281, 10.305219], [10.308805, 4.130434, 10.309246], [10.308758, 6.189281, 8.250712], [8.249959, 8.236148, 0.005463], [8.249959, 10.303544, 2.07765], [10.308805, 8.248128, 2.074581], [10.278931, 10.286685, 0.005463], [8.249959, 8.24808, 4.133114], [8.249959, 10.302587, 6.191913], [10.308758, 8.24808, 6.191913], [10.308805, 10.306613, 4.133067], [8.249959, 8.24808, 8.250712], [8.249959, 10.303544, 10.306176], [10.308805, 8.248128, 10.309246], [10.308805, 10.306613, 8.25076], [2.063509, 0.002831, 0.005463]]}, "relaxed_by_dft_angstrom": {"symbols": ["Au", "Au", "Au", "Au", "Au", "Au", "Au", "Au", "Au", "Au", "Au", "Au", "Au", "Au", "Au", "Au", "Au", "Au", "Au", "Au", "Au", "Au", "Au", "Au", "Au", "Au", "Au", "Au", "Au", "Au", "Au", "Au", "Au", "Au", "Au", "Au", "Au", "Au", "Au", "Au", "Au", "Au", "Au", "Au", "Au", "Au", "Au", "Au", "Au", "Au", "Au", "Au", "Au", "Au", "Au", "Au", "Au", "Au", "Au", "Au", "Au", "Au", "Au", "Au", "Au", "Au", "Au", "Au", "Au", "Au", "Au", "Au", "Au", "Au", "Au", "Au", "Au", "Au", "Au", "Au", "Au", "Au", "Au", "Au", "Au", "Au", "Au", "Au", "Au", "Au", "Au", "Au", "Au", "Au", "Au", "Au", "Au", "Au", "Au", "Au", "Au", "Au", "Au", "Au", "Au", "Au", "Au", "Au", "N"], "cell": [[12.3729, 0.0, 0.0], [0.0, 12.3729, 0.0], [0.0, 0.0, 12.3729]], "positions": [[-0.17689, 0.002831, 0.005463], [0.001714, 2.064626, 2.067258], [2.063509, 0.002831, 2.245863], [2.063509, 2.24323, 0.005463], [-0.029628, 0.002831, 4.165284], [-0.009912, 2.076252, 6.191913], [2.063509, 0.002831, 6.191913], [2.063509, 2.095968, 4.165284], [-0.029628, 0.002831, 8.218542], [0.001714, 2.064626, 10.316569], [2.063509, 0.002831, 10.137964], [2.063509, 2.095968, 8.218542], [-0.029628, 4.162652, 0.005463], [-0.009912, 6.189281, 2.078884], [2.063509, 4.162652, 2.0986], [2.063509, 6.189281, 0.005463], [-0.008279, 4.129524, 4.132156], [-0.009966, 6.189281, 6.191913], [2.063509, 4.144915, 6.191913], [2.063509, 6.189281, 4.147547], [-0.008279, 4.129524, 8.25167], [-0.009912, 6.189281, 10.304942], [2.063509, 4.162652, 10.285226], [2.063509, 6.189281, 8.236279], [-0.029628, 8.21591, 0.005463], [0.001714, 10.313936, 2.067258], [2.063509, 8.21591, 2.0986], [2.063509, 10.135332, 0.005463], [-0.008279, 8.249038, 4.132156], [-0.009912, 10.30231, 6.191913], [2.063509, 8.233647, 6.191913], [2.063509, 10.282594, 4.165284], [-0.008279, 8.249038, 8.25167], [0.001714, 10.313936, 10.316569], [2.063509, 8.21591, 10.285226], [2.063509, 10.282594, 8.218542], [4.303908, 0.002831, 0.005463], [4.125304, 2.064626, 2.067258], [6.22333, 0.002831, 2.0986], [6.22333, 2.095968, 0.005463], [4.156646, 0.002831, 4.165284], [4.13693, 2.076252, 6.191913], [6.205593, 0.002831, 6.191913], [6.190202, 2.074619, 4.132156], [4.156646, 0.002831, 8.218542], [4.125304, 2.064626, 10.316569], [6.22333, 0.002831, 10.285226], [6.190202, 2.074619, 8.25167], [4.156646, 4.162652, 0.005463], [4.13693, 6.189281, 2.078884], [6.190202, 4.129524, 2.077251], [6.205593, 6.189281, 0.005463], [4.135297, 4.129524, 4.132156], [4.136984, 6.189281, 6.191913], [6.192088, 4.13141, 6.191913], [6.192088, 6.189281, 4.134042], [4.135297, 4.129524, 8.25167], [4.13693, 6.189281, 10.304942], [6.190202, 4.129524, 10.306575], [6.192088, 6.189281, 8.249784], [4.156646, 8.21591, 0.005463], [4.125304, 10.313936, 2.067258], [6.190202, 8.249038, 2.077251], [6.22333, 10.282594, 0.005463], [4.135297, 8.249038, 4.132156], [4.13693, 10.30231, 6.191913], [6.192088, 8.247152, 6.191913], [6.190202, 10.303943, 4.132156], [4.135297, 8.249038, 8.25167], [4.125304, 10.313936, 10.316569], [6.190202, 8.249038, 10.306575], [6.190202, 10.303943, 8.25167], [8.249959, 0.002831, 0.005463], [8.249959, 2.076252, 2.078884], [10.276588, 0.002831, 2.0986], [10.276588, 2.095968, 0.005463], [8.249959, 0.002831, 4.147547], [8.249959, 2.076306, 6.191913], [10.294325, 0.002831, 6.191913], [10.309716, 2.074619, 4.132156], [8.249959, 0.002831, 8.236279], [8.249959, 2.076252, 10.304942], [10.276588, 0.002831, 10.285226], [10.309716, 2.074619, 8.25167], [8.249959, 4.144915, 0.005463], [8.249959, 6.189281, 2.078938], [10.309716, 4.129524, 2.077251], [10.294325, 6.189281, 0.005463], [8.249959, 4.13141, 4.134042], [8.249959, 6.189281, 6.191913], [10.30783, 4.13141, 6.191913], [10.30783, 6.189281, 4.134042], [8.249959, 4.13141, 8.249784], [8.249959, 6.189281, 10.304889], [10.309716, 4.129524, 10.306575], [10.30783, 6.189281, 8.249784], [8.249959, 8.233647, 0.005463], [8.249959, 10.30231, 2.078884], [10.309716, 8.249038, 2.077251], [10.276588, 10.282594, 0.005463], [8.249959, 8.247152, 4.134042], [8.249959, 10.302256, 6.191913], [10.30783, 8.247152, 6.191913], [10.309716, 10.303943, 4.132156], [8.249959, 8.247152, 8.249784], [8.249959, 10.30231, 10.304942], [10.309716, 8.249038, 10.306575], [10.309716, 10.303943, 8.25167], [2.063509, 0.002831, 0.005463]]}}, {"cell": "clean Σ9(221) tilt boundary", "k_mesh": [4, 4, 2], "energy_eV": -1263693.6479817806, "stress_GPa": [[1.8215, -0.0, -0.0], [-0.0, 0.8446, -0.0224], [-0.0, -0.0224, 0.1522]], "total_site_moment_bohr_magnetons": 0.0, "start_made_by": "relaxation in the learned potential PET-OMat", "start_angstrom": {"symbols": ["Au", "Au", "Au", "Au", "Au", "Au", "Au", "Au", "Au", "Au", "Au", "Au", "Au", "Au", "Au", "Au", "Au", "Au", "Au", "Au", "Au", "Au", "Au", "Au", "Au", "Au", "Au", "Au", "Au", "Au", "Au", "Au", "Au", "Au", "Au", "Au", "Au", "Au", "Au", "Au", "Au", "Au", "Au", "Au", "Au", "Au", "Au", "Au", "Au", "Au", "Au", "Au", "Au", "Au", "Au", "Au", "Au", "Au", "Au", "Au", "Au", "Au", "Au", "Au", "Au", "Au", "Au", "Au", "Au", "Au", "Au", "Au", "Au", "Au", "Au", "Au", "Au", "Au", "Au", "Au", "Au", "Au", "Au", "Au", "Au", "Au", "Au", "Au", "Au", "Au", "Au", "Au", "Au", "Au", "Au", "Au"], "cell": [[8.748961, -0.0, -0.0], [-0.0, 8.748961, -0.0], [-0.0, 0.874896, 22.723757]], "positions": [[0.733412, 8.960013, 17.651786], [2.191572, 2.654693, 18.190773], [0.733412, 5.008933, 18.8799], [2.191572, 7.443583, 19.701152], [0.733412, 1.157521, 20.371398], [2.191572, 3.588873, 20.951993], [0.733412, 5.997183, 21.730097], [2.191572, 8.419217, 22.417087], [0.733412, 1.274692, 0.333305], [2.191572, 3.696726, 1.020296], [0.733412, 6.105035, 1.798399], [2.191572, 8.536388, 2.378995], [0.733412, 2.250326, 3.049241], [2.191572, 4.684976, 3.870492], [0.733412, 7.039216, 4.559619], [2.191572, 0.733896, 5.098607], [2.191572, 6.579051, 16.989356], [0.733412, 2.227644, 15.759791], [2.191572, 4.598527, 15.063931], [0.733412, 7.06246, 14.569688], [2.191572, 0.665099, 13.858661], [0.733412, 3.07793, 13.030464], [2.191572, 5.591557, 12.386317], [0.733412, 8.031318, 11.790418], [2.191572, 1.662591, 10.959975], [0.733412, 4.102352, 10.364076], [2.191572, 6.615979, 9.719929], [0.733412, 9.02881, 8.891731], [2.191572, 2.631449, 8.180705], [0.733412, 5.095382, 7.686462], [2.191572, 7.466265, 6.990602], [0.733412, 3.114858, 5.761037], [3.649732, 8.960013, 17.651786], [5.107893, 2.654693, 18.190773], [3.649732, 5.008933, 18.8799], [5.107893, 7.443583, 19.701152], [3.649732, 1.157521, 20.371398], [5.107893, 3.588873, 20.951993], [3.649732, 5.997183, 21.730097], [5.107893, 8.419217, 22.417087], [3.649732, 1.274692, 0.333305], [5.107893, 3.696726, 1.020296], [3.649732, 6.105035, 1.798399], [5.107893, 8.536388, 2.378995], [3.649732, 2.250326, 3.049241], [5.107893, 4.684976, 3.870492], [3.649732, 7.039216, 4.559619], [5.107893, 0.733896, 5.098607], [5.107893, 6.579051, 16.989356], [3.649732, 2.227644, 15.759791], [5.107893, 4.598527, 15.063931], [3.649732, 7.06246, 14.569688], [5.107893, 0.665099, 13.858661], [3.649732, 3.07793, 13.030464], [5.107893, 5.591557, 12.386317], [3.649732, 8.031318, 11.790418], [5.107893, 1.662591, 10.959975], [3.649732, 4.102352, 10.364076], [5.107893, 6.615979, 9.719929], [3.649732, 9.02881, 8.891731], [5.107893, 2.631449, 8.180705], [3.649732, 5.095382, 7.686462], [5.107893, 7.466265, 6.990602], [3.649732, 3.114858, 5.761037], [6.566053, 8.960013, 17.651786], [8.024213, 2.654693, 18.190773], [6.566053, 5.008933, 18.8799], [8.024213, 7.443583, 19.701152], [6.566053, 1.157521, 20.371398], [8.024213, 3.588873, 20.951993], [6.566053, 5.997183, 21.730097], [8.024213, 8.419217, 22.417087], [6.566053, 1.274692, 0.333305], [8.024213, 3.696726, 1.020296], [6.566053, 6.105035, 1.798399], [8.024213, 8.536388, 2.378995], [6.566053, 2.250326, 3.049241], [8.024213, 4.684976, 3.870492], [6.566053, 7.039216, 4.559619], [8.024213, 0.733896, 5.098607], [8.024213, 6.579051, 16.989356], [6.566053, 2.227644, 15.759791], [8.024213, 4.598527, 15.063931], [6.566053, 7.06246, 14.569688], [8.024213, 0.665099, 13.858661], [6.566053, 3.07793, 13.030464], [8.024213, 5.591557, 12.386317], [6.566053, 8.031318, 11.790418], [8.024213, 1.662591, 10.959975], [6.566053, 4.102352, 10.364076], [8.024213, 6.615979, 9.719929], [6.566053, 9.02881, 8.891731], [8.024213, 2.631449, 8.180705], [6.566053, 5.095382, 7.686462], [8.024213, 7.466265, 6.990602], [6.566053, 3.114858, 5.761037]]}, "relaxed_by_dft_angstrom": {"symbols": ["Au", "Au", "Au", "Au", "Au", "Au", "Au", "Au", "Au", "Au", "Au", "Au", "Au", "Au", "Au", "Au", "Au", "Au", "Au", "Au", "Au", "Au", "Au", "Au", "Au", "Au", "Au", "Au", "Au", "Au", "Au", "Au", "Au", "Au", "Au", "Au", "Au", "Au", "Au", "Au", "Au", "Au", "Au", "Au", "Au", "Au", "Au", "Au", "Au", "Au", "Au", "Au", "Au", "Au", "Au", "Au", "Au", "Au", "Au", "Au", "Au", "Au", "Au", "Au", "Au", "Au", "Au", "Au", "Au", "Au", "Au", "Au", "Au", "Au", "Au", "Au", "Au", "Au", "Au", "Au", "Au", "Au", "Au", "Au", "Au", "Au", "Au", "Au", "Au", "Au", "Au", "Au", "Au", "Au", "Au", "Au"], "cell": [[8.748961, 0.0, 0.0], [0.0, 8.748961, 0.0], [0.0, 0.874896, 22.723757]], "positions": [[0.733412, 8.955521, 17.629233], [2.191572, 2.656861, 18.177018], [0.733412, 5.007063, 18.882518], [2.191572, 7.455437, 19.694462], [0.733412, 1.166417, 20.348328], [2.191572, 3.591299, 20.96301], [0.733412, 6.002419, 21.722182], [2.191572, 8.431066, 22.413244], [0.733412, 1.262843, 0.337149], [2.191572, 3.69149, 1.02821], [0.733412, 6.10261, 1.787383], [2.191572, 8.527492, 2.402065], [0.733412, 2.238472, 3.055931], [2.191572, 4.686846, 3.867875], [0.733412, 7.037048, 4.573375], [2.191572, 0.738388, 5.12116], [2.191572, 6.568374, 16.993431], [0.733412, 2.22723, 15.748321], [2.191572, 4.59751, 15.075037], [0.733412, 7.068918, 14.577137], [2.191572, 0.666951, 13.856788], [0.733412, 3.088457, 13.025806], [2.191572, 5.590352, 12.39871], [0.733412, 8.030089, 11.785881], [2.191572, 1.66382, 10.964511], [0.733412, 4.103557, 10.351683], [2.191572, 6.605452, 9.724587], [0.733412, 9.026958, 8.893605], [2.191572, 2.624991, 8.173255], [0.733412, 5.096399, 7.675355], [2.191572, 7.466679, 7.002071], [0.733412, 3.125535, 5.756962], [3.649732, 8.955521, 17.629233], [5.107893, 2.656861, 18.177018], [3.649732, 5.007063, 18.882518], [5.107893, 7.455437, 19.694462], [3.649732, 1.166417, 20.348328], [5.107893, 3.591299, 20.96301], [3.649732, 6.002419, 21.722182], [5.107893, 8.431066, 22.413244], [3.649732, 1.262843, 0.337149], [5.107893, 3.69149, 1.02821], [3.649732, 6.10261, 1.787383], [5.107893, 8.527492, 2.402065], [3.649732, 2.238472, 3.055931], [5.107893, 4.686846, 3.867875], [3.649732, 7.037048, 4.573375], [5.107893, 0.738388, 5.12116], [5.107893, 6.568374, 16.993431], [3.649732, 2.22723, 15.748321], [5.107893, 4.59751, 15.075037], [3.649732, 7.068918, 14.577137], [5.107893, 0.666951, 13.856788], [3.649732, 3.088457, 13.025806], [5.107893, 5.590352, 12.39871], [3.649732, 8.030089, 11.785881], [5.107893, 1.66382, 10.964511], [3.649732, 4.103557, 10.351683], [5.107893, 6.605452, 9.724587], [3.649732, 9.026958, 8.893605], [5.107893, 2.624991, 8.173255], [3.649732, 5.096399, 7.675355], [5.107893, 7.466679, 7.002071], [3.649732, 3.125535, 5.756962], [6.566053, 8.955521, 17.629233], [8.024213, 2.656861, 18.177018], [6.566053, 5.007063, 18.882518], [8.024213, 7.455437, 19.694462], [6.566053, 1.166417, 20.348328], [8.024213, 3.591299, 20.96301], [6.566053, 6.002419, 21.722182], [8.024213, 8.431066, 22.413244], [6.566053, 1.262843, 0.337149], [8.024213, 3.69149, 1.02821], [6.566053, 6.10261, 1.787383], [8.024213, 8.527492, 2.402065], [6.566053, 2.238472, 3.055931], [8.024213, 4.686846, 3.867875], [6.566053, 7.037048, 4.573375], [8.024213, 0.738388, 5.12116], [8.024213, 6.568374, 16.993431], [6.566053, 2.22723, 15.748321], [8.024213, 4.59751, 15.075037], [6.566053, 7.068918, 14.577137], [8.024213, 0.666951, 13.856788], [6.566053, 3.088457, 13.025806], [8.024213, 5.590352, 12.39871], [6.566053, 8.030089, 11.785881], [8.024213, 1.66382, 10.964511], [6.566053, 4.103557, 10.351683], [8.024213, 6.605452, 9.724587], [6.566053, 9.026958, 8.893605], [8.024213, 2.624991, 8.173255], [6.566053, 5.096399, 7.675355], [8.024213, 7.466679, 7.002071], [6.566053, 3.125535, 5.756962]]}}, {"cell": "Σ9(221) tilt boundary with one N", "site": "interstitial, with like sites only 2.91 Å apart, 5 neighbours at 2.16–2.39 Å and the next at 3.06", "energy_from_the_grain_eV": -0.333, "k_mesh": [4, 4, 2], "energy_eV": -1264074.8967317685, "stress_GPa": [[1.1078, -0.0, -0.0], [-0.0, 0.1409, 0.1189], [-0.0, 0.1189, -0.3645]], "total_site_moment_bohr_magnetons": 0.0, "start_made_by": "relaxation in the learned potential PET-OMat", "start_angstrom": {"symbols": ["Au", "Au", "Au", "Au", "Au", "Au", "Au", "Au", "Au", "Au", "Au", "Au", "Au", "Au", "Au", "Au", "Au", "Au", "Au", "Au", "Au", "Au", "Au", "Au", "Au", "Au", "Au", "Au", "Au", "Au", "Au", "Au", "Au", "Au", "Au", "Au", "Au", "Au", "Au", "Au", "Au", "Au", "Au", "Au", "Au", "Au", "Au", "Au", "Au", "Au", "Au", "Au", "Au", "Au", "Au", "Au", "Au", "Au", "Au", "Au", "Au", "Au", "Au", "Au", "Au", "Au", "Au", "Au", "Au", "Au", "Au", "Au", "Au", "Au", "Au", "Au", "Au", "Au", "Au", "Au", "Au", "Au", "Au", "Au", "Au", "Au", "Au", "Au", "Au", "Au", "Au", "Au", "Au", "Au", "Au", "Au", "N"], "cell": [[8.748961, 0.0, 0.0], [0.0, 8.748961, 0.0], [0.0, 0.874896, 22.723757]], "positions": [[0.733886, 8.958072, 17.636423], [2.19091, 2.664841, 18.177518], [0.733886, 5.015832, 18.88456], [2.19121, 7.469767, 19.692158], [0.733886, 1.195741, 20.343393], [2.192586, 3.625204, 20.964704], [0.733886, 6.036933, 21.722168], [2.194767, 8.474131, 22.392967], [0.733886, 1.31217, 0.325466], [2.192939, 3.738189, 1.028095], [0.733886, 6.151929, 1.766837], [2.187417, 8.578192, 2.37526], [0.733886, 2.270879, 3.050573], [2.183265, 4.709431, 3.851634], [0.733886, 7.045925, 4.558026], [2.169808, 0.745932, 5.116101], [2.190599, 6.57212, 16.99736], [0.733886, 2.212479, 15.751959], [2.191727, 4.585755, 15.097842], [0.733886, 7.050333, 14.580645], [2.188874, 0.643928, 13.861816], [0.733886, 3.074636, 13.046425], [2.194067, 5.557042, 12.408654], [0.733886, 7.975565, 11.779889], [2.190611, 1.629673, 11.012258], [0.733886, 4.079792, 10.373373], [2.198684, 6.555214, 9.717501], [0.733886, 8.992515, 8.932785], [2.181583, 2.619314, 8.256136], [0.733886, 5.085773, 7.675756], [2.183886, 7.481149, 6.995543], [0.733886, 3.104709, 5.779288], [3.649572, 8.955901, 17.635056], [5.108367, 2.661877, 18.182172], [3.651046, 5.013269, 18.878091], [5.108367, 7.47141, 19.692069], [3.64972, 1.200579, 20.33647], [5.108367, 3.631738, 20.975983], [3.652056, 6.033586, 21.714269], [5.108367, 8.479867, 22.389914], [3.653666, 1.317702, 0.323579], [5.108367, 3.763146, 1.063433], [3.639982, 6.165925, 1.759379], [5.108367, 8.585673, 2.373372], [3.64996, 2.287262, 3.049575], [5.108367, 4.813504, 3.824938], [3.625086, 7.120966, 4.545666], [5.108367, 0.763999, 5.092054], [5.108367, 6.574457, 16.997766], [3.648669, 2.213715, 15.754635], [5.108367, 4.584925, 15.103209], [3.649502, 7.049567, 14.583595], [5.108367, 0.648011, 13.873245], [3.649827, 3.078332, 13.047211], [5.108367, 5.557771, 12.414426], [3.649129, 7.988027, 11.804442], [5.108367, 1.622025, 11.025575], [3.658543, 4.075674, 10.35984], [5.108367, 6.585485, 9.731987], [3.627337, 8.987514, 8.945107], [5.108367, 2.54548, 8.282835], [3.631852, 5.127226, 7.688755], [5.108367, 7.546983, 7.0113], [3.540898, 3.014665, 5.802247], [6.567161, 8.955901, 17.635056], [8.025823, 2.664841, 18.177518], [6.565688, 5.013269, 18.878091], [8.025523, 7.469767, 19.692158], [6.567013, 1.200579, 20.33647], [8.024148, 3.625204, 20.964704], [6.564677, 6.033586, 21.714269], [8.021967, 8.474131, 22.392967], [6.563067, 1.317702, 0.323579], [8.023795, 3.738189, 1.028095], [6.576751, 6.165925, 1.759379], [8.029317, 8.578192, 2.37526], [6.566773, 2.287262, 3.049575], [8.033468, 4.709431, 3.851634], [6.591648, 7.120966, 4.545666], [8.046925, 0.745932, 5.116101], [8.026135, 6.57212, 16.99736], [6.568064, 2.213715, 15.754635], [8.025007, 4.585755, 15.097842], [6.567231, 7.049567, 14.583595], [8.027859, 0.643928, 13.861816], [6.566906, 3.078332, 13.047211], [8.022667, 5.557042, 12.408654], [6.567604, 7.988027, 11.804442], [8.026122, 1.629673, 11.012258], [6.558191, 4.075674, 10.35984], [8.01805, 6.555214, 9.717501], [6.589396, 8.987514, 8.945107], [8.03515, 2.619314, 8.256136], [6.584881, 5.127226, 7.688755], [8.032847, 7.481149, 6.995543], [6.675835, 3.014665, 5.802247], [5.108367, 4.462956, 5.964912]]}, "relaxed_by_dft_angstrom": {"symbols": ["Au", "Au", "Au", "Au", "Au", "Au", "Au", "Au", "Au", "Au", "Au", "Au", "Au", "Au", "Au", "Au", "Au", "Au", "Au", "Au", "Au", "Au", "Au", "Au", "Au", "Au", "Au", "Au", "Au", "Au", "Au", "Au", "Au", "Au", "Au", "Au", "Au", "Au", "Au", "Au", "Au", "Au", "Au", "Au", "Au", "Au", "Au", "Au", "Au", "Au", "Au", "Au", "Au", "Au", "Au", "Au", "Au", "Au", "Au", "Au", "Au", "Au", "Au", "Au", "Au", "Au", "Au", "Au", "Au", "Au", "Au", "Au", "Au", "Au", "Au", "Au", "Au", "Au", "Au", "Au", "Au", "Au", "Au", "Au", "Au", "Au", "Au", "Au", "Au", "Au", "Au", "Au", "Au", "Au", "Au", "Au", "N"], "cell": [[8.748961, 0.0, 0.0], [0.0, 8.748961, 0.0], [0.0, 0.874896, 22.723757]], "positions": [[0.733886, 8.965413, 17.639315], [2.191181, 2.670483, 18.178988], [0.733886, 5.023127, 18.88175], [2.189098, 7.473238, 19.691048], [0.733886, 1.19511, 20.351202], [2.191285, 3.622311, 20.95974], [0.733886, 6.033523, 21.721299], [2.193684, 8.469196, 22.39409], [0.733886, 1.312423, 0.328815], [2.19252, 3.734153, 1.021378], [0.733886, 6.14825, 1.773811], [2.188422, 8.583656, 2.370372], [0.733886, 2.279766, 3.055122], [2.183004, 4.7064, 3.851927], [0.733886, 7.047973, 4.544186], [2.169956, 0.740145, 5.111366], [2.192252, 6.58205, 16.995951], [0.733886, 2.218582, 15.756982], [2.191935, 4.589858, 15.102132], [0.733886, 7.055426, 14.577767], [2.189542, 0.648437, 13.862906], [0.733886, 3.074474, 13.054506], [2.194061, 5.558924, 12.412446], [0.733886, 7.981068, 11.786498], [2.191673, 1.63001, 11.013356], [0.733886, 4.080196, 10.388446], [2.196964, 6.561286, 9.72184], [0.733886, 8.985313, 8.932014], [2.176403, 2.613981, 8.267765], [0.733886, 5.085854, 7.690479], [2.183848, 7.476876, 6.987097], [0.733886, 3.108131, 5.785975], [3.650957, 8.961304, 17.640145], [5.108367, 2.667464, 18.182185], [3.650702, 5.016578, 18.875394], [5.108367, 7.472352, 19.692396], [3.648188, 1.197845, 20.343958], [5.108367, 3.624819, 20.969808], [3.65095, 6.028766, 21.706995], [5.108367, 8.47386, 22.390108], [3.653718, 1.319395, 0.329515], [5.108367, 3.764745, 1.048468], [3.636108, 6.164129, 1.753399], [5.108367, 8.582246, 2.368343], [3.653572, 2.298173, 3.055892], [5.108367, 4.812339, 3.800708], [3.623219, 7.115685, 4.541002], [5.108367, 0.756812, 5.087227], [5.108367, 6.57944, 16.995154], [3.649224, 2.216388, 15.757374], [5.108367, 4.588083, 15.099233], [3.648527, 7.049684, 14.580217], [5.108367, 0.649593, 13.874648], [3.650372, 3.077989, 13.049508], [5.108367, 5.557501, 12.410227], [3.653173, 7.987234, 11.802668], [5.108367, 1.618309, 11.02194], [3.65737, 4.074861, 10.362249], [5.108367, 6.579197, 9.718839], [3.624476, 8.983013, 8.939599], [5.108367, 2.536126, 8.294784], [3.619368, 5.122593, 7.697689], [5.108367, 7.533367, 7.006587], [3.539506, 3.000369, 5.816174], [6.565777, 8.961304, 17.640145], [8.025552, 2.670483, 18.178988], [6.566032, 5.016578, 18.875394], [8.027636, 7.473238, 19.691048], [6.568545, 1.197845, 20.343958], [8.025448, 3.622311, 20.95974], [6.565783, 6.028766, 21.706995], [8.023049, 8.469196, 22.39409], [6.563015, 1.319395, 0.329515], [8.024213, 3.734153, 1.021378], [6.580625, 6.164129, 1.753399], [8.028311, 8.583656, 2.370372], [6.563161, 2.298173, 3.055892], [8.033729, 4.7064, 3.851927], [6.593515, 7.115685, 4.541002], [8.046778, 0.740145, 5.111366], [8.024482, 6.58205, 16.995951], [6.56751, 2.216388, 15.757374], [8.024799, 4.589858, 15.102132], [6.568207, 7.049684, 14.580217], [8.027192, 0.648437, 13.862906], [6.566361, 3.077989, 13.049508], [8.022672, 5.558924, 12.412446], [6.56356, 7.987234, 11.802668], [8.02506, 1.63001, 11.013356], [6.559364, 4.074861, 10.362249], [8.019769, 6.561286, 9.72184], [6.592257, 8.983013, 8.939599], [8.040331, 2.613981, 8.267765], [6.597366, 5.122593, 7.697689], [8.032886, 7.476876, 6.987097], [6.677227, 3.000369, 5.816174], [5.108367, 4.481277, 5.936498]]}}, {"cell": "Σ9(221) tilt boundary with one N", "site": "interstitial, with like sites only 2.91 Å apart, 4 neighbours at 2.11–2.26 Å and the next at 2.94", "energy_from_the_grain_eV": -0.285, "k_mesh": [4, 4, 2], "energy_eV": -1264074.848196533, "stress_GPa": [[0.9668, -0.0, -0.0], [-0.0, 0.1311, -0.0012], [-0.0, -0.0012, -0.361]], "total_site_moment_bohr_magnetons": 0.0, "start_made_by": "relaxation in the learned potential PET-OMat", "start_angstrom": {"symbols": ["Au", "Au", "Au", "Au", "Au", "Au", "Au", "Au", "Au", "Au", "Au", "Au", "Au", "Au", "Au", "Au", "Au", "Au", "Au", "Au", "Au", "Au", "Au", "Au", "Au", "Au", "Au", "Au", "Au", "Au", "Au", "Au", "Au", "Au", "Au", "Au", "Au", "Au", "Au", "Au", "Au", "Au", "Au", "Au", "Au", "Au", "Au", "Au", "Au", "Au", "Au", "Au", "Au", "Au", "Au", "Au", "Au", "Au", "Au", "Au", "Au", "Au", "Au", "Au", "Au", "Au", "Au", "Au", "Au", "Au", "Au", "Au", "Au", "Au", "Au", "Au", "Au", "Au", "Au", "Au", "Au", "Au", "Au", "Au", "Au", "Au", "Au", "Au", "Au", "Au", "Au", "Au", "Au", "Au", "Au", "Au", "N"], "cell": [[8.748961, 0.0, 0.0], [0.0, 8.748961, 0.0], [0.0, 0.874896, 22.723757]], "positions": [[0.733886, 8.942366, 17.687083], [2.1788, 2.678392, 18.196551], [0.733886, 5.02228, 18.901513], [2.194781, 7.453634, 19.728558], [0.733886, 1.187499, 20.379697], [2.19726, 3.619749, 20.972354], [0.733886, 6.016384, 21.747041], [2.189854, 8.448299, 22.436657], [0.733886, 1.288725, 0.350765], [2.190221, 3.708433, 1.048424], [0.733886, 6.117323, 1.805997], [2.189776, 8.544393, 2.417887], [0.733886, 2.255387, 3.070278], [2.19175, 4.702861, 3.888029], [0.733886, 7.053855, 4.583715], [2.192057, 0.75669, 5.129589], [2.183545, 6.578681, 17.007895], [0.733886, 2.139707, 15.759701], [2.154958, 4.539852, 15.128738], [0.733886, 7.034184, 14.559818], [2.189657, 0.668387, 13.821512], [0.733886, 3.067064, 13.031187], [2.186275, 5.56779, 12.395463], [0.733886, 8.016283, 11.766102], [2.192092, 1.674533, 10.963618], [0.733886, 4.121175, 10.358523], [2.189379, 6.610464, 9.716145], [0.733886, 9.046155, 8.895492], [2.189799, 2.64639, 8.183204], [0.733886, 5.114857, 7.66786], [2.190473, 7.489996, 7.007901], [0.733886, 3.137425, 5.768722], [3.627486, 8.986989, 17.711959], [5.108367, 2.667336, 18.208459], [3.66126, 5.023071, 18.88586], [5.108367, 7.483576, 19.754803], [3.648413, 1.194635, 20.395996], [5.108367, 3.617792, 20.989375], [3.649466, 6.017544, 21.753483], [5.108367, 8.448646, 22.452656], [3.647683, 1.285916, 0.364146], [5.108367, 3.71118, 1.053774], [3.647795, 6.117983, 1.811024], [5.108367, 8.544627, 2.422705], [3.649512, 2.257191, 3.071505], [5.108367, 4.704372, 3.889474], [3.649338, 7.053457, 4.585832], [5.108367, 0.755687, 5.12905], [5.108367, 6.590882, 17.063626], [3.632429, 2.247766, 15.794592], [5.108367, 4.57568, 15.097931], [3.519232, 6.937458, 14.474938], [5.108367, 0.807633, 13.801017], [3.630143, 3.131872, 13.032426], [5.108367, 5.58062, 12.37248], [3.65135, 8.04306, 11.752427], [5.108367, 1.678463, 10.994926], [3.648639, 4.108882, 10.331129], [5.108367, 6.617282, 9.713562], [3.651288, 9.049665, 8.889576], [5.108367, 2.644368, 8.19426], [3.65062, 5.119799, 7.662955], [5.108367, 7.489543, 7.007061], [3.652462, 3.135281, 5.770449], [6.589247, 8.986989, 17.711959], [8.037934, 2.678392, 18.196551], [6.555473, 5.023071, 18.88586], [8.021952, 7.453634, 19.728558], [6.56832, 1.194635, 20.395996], [8.019473, 3.619749, 20.972354], [6.567267, 6.017544, 21.753483], [8.026879, 8.448299, 22.436657], [6.56905, 1.285916, 0.364146], [8.026512, 3.708433, 1.048424], [6.568938, 6.117983, 1.811024], [8.026957, 8.544393, 2.417887], [6.567221, 2.257191, 3.071505], [8.024983, 4.702861, 3.888029], [6.567395, 7.053457, 4.585832], [8.024676, 0.75669, 5.129589], [8.033188, 6.578681, 17.007895], [6.584305, 2.247766, 15.794592], [8.061775, 4.539852, 15.128738], [6.697501, 6.937458, 14.474938], [8.027076, 0.668387, 13.821512], [6.58659, 3.131872, 13.032426], [8.030459, 5.56779, 12.395463], [6.565383, 8.04306, 11.752427], [8.024641, 1.674533, 10.963618], [6.568094, 4.108882, 10.331129], [8.027354, 6.610464, 9.716145], [6.565445, 9.049665, 8.889576], [8.026935, 2.64639, 8.183204], [6.566113, 5.119799, 7.662955], [8.02626, 7.489996, 7.007901], [6.564272, 3.135281, 5.770449], [5.108367, 8.001687, 15.304331]]}, "relaxed_by_dft_angstrom": {"symbols": ["Au", "Au", "Au", "Au", "Au", "Au", "Au", "Au", "Au", "Au", "Au", "Au", "Au", "Au", "Au", "Au", "Au", "Au", "Au", "Au", "Au", "Au", "Au", "Au", "Au", "Au", "Au", "Au", "Au", "Au", "Au", "Au", "Au", "Au", "Au", "Au", "Au", "Au", "Au", "Au", "Au", "Au", "Au", "Au", "Au", "Au", "Au", "Au", "Au", "Au", "Au", "Au", "Au", "Au", "Au", "Au", "Au", "Au", "Au", "Au", "Au", "Au", "Au", "Au", "Au", "Au", "Au", "Au", "Au", "Au", "Au", "Au", "Au", "Au", "Au", "Au", "Au", "Au", "Au", "Au", "Au", "Au", "Au", "Au", "Au", "Au", "Au", "Au", "Au", "Au", "Au", "Au", "Au", "Au", "Au", "Au", "N"], "cell": [[8.748961, 0.0, 0.0], [0.0, 8.748961, 0.0], [0.0, 0.874896, 22.723757]], "positions": [[0.733886, 8.948686, 17.677747], [2.180406, 2.676282, 18.201843], [0.733886, 5.020421, 18.905845], [2.194382, 7.454313, 19.721291], [0.733886, 1.184806, 20.379907], [2.195261, 3.616885, 20.97851], [0.733886, 6.021545, 21.748858], [2.191003, 8.448981, 22.432684], [0.733886, 1.288971, 0.354805], [2.1885, 3.71046, 1.048231], [0.733886, 6.122852, 1.807937], [2.189111, 8.545394, 2.416388], [0.733886, 2.255099, 3.073787], [2.190132, 4.700174, 3.885147], [0.733886, 7.050354, 4.58983], [2.193004, 0.752754, 5.130869], [2.182431, 6.580222, 17.008214], [0.733886, 2.16201, 15.762037], [2.15471, 4.551685, 15.116249], [0.733886, 7.039827, 14.557019], [2.191233, 0.671526, 13.838872], [0.733886, 3.055753, 13.027794], [2.185254, 5.571739, 12.391018], [0.733886, 8.027581, 11.77481], [2.196934, 1.673081, 10.959092], [0.733886, 4.114864, 10.358871], [2.194244, 6.611547, 9.722648], [0.733886, 9.036288, 8.906563], [2.188952, 2.637144, 8.177546], [0.733886, 5.110186, 7.67459], [2.190143, 7.486556, 7.010545], [0.733886, 3.133675, 5.770955], [3.632204, 8.984643, 17.701404], [5.108367, 2.664747, 18.208603], [3.657292, 5.015223, 18.900635], [5.108367, 7.481628, 19.748863], [3.647089, 1.190286, 20.389242], [5.108367, 3.607922, 20.997456], [3.649535, 6.016748, 21.752411], [5.108367, 8.446828, 22.443728], [3.645473, 1.285392, 0.361859], [5.108367, 3.711842, 1.052836], [3.646951, 6.120274, 1.809194], [5.108367, 8.545446, 2.411083], [3.65019, 2.256484, 3.068303], [5.108367, 4.703967, 3.882265], [3.647255, 7.05076, 4.582006], [5.108367, 0.748615, 5.121831], [5.108367, 6.561935, 17.078095], [3.631737, 2.259908, 15.793424], [5.108367, 4.585946, 15.085911], [3.520047, 6.943285, 14.476512], [5.108367, 0.812938, 13.806514], [3.629149, 3.130291, 13.029305], [5.108367, 5.588153, 12.365586], [3.655377, 8.051872, 11.767657], [5.108367, 1.685248, 10.98996], [3.649178, 4.111018, 10.328742], [5.108367, 6.622312, 9.711228], [3.656317, 9.045765, 8.889894], [5.108367, 2.641553, 8.184138], [3.648884, 5.11298, 7.662809], [5.108367, 7.479479, 6.999535], [3.653754, 3.131418, 5.764663], [6.584529, 8.984643, 17.701404], [8.036327, 2.676282, 18.201843], [6.559441, 5.015223, 18.900635], [8.022351, 7.454313, 19.721291], [6.569645, 1.190286, 20.389242], [8.021472, 3.616885, 20.97851], [6.567199, 6.016748, 21.752411], [8.02573, 8.448981, 22.432684], [6.57126, 1.285392, 0.361859], [8.028233, 3.71046, 1.048231], [6.569783, 6.120274, 1.809194], [8.027622, 8.545394, 2.416388], [6.566544, 2.256484, 3.068303], [8.026601, 4.700174, 3.885147], [6.569478, 7.05076, 4.582006], [8.023729, 0.752754, 5.130869], [8.034302, 6.580222, 17.008214], [6.584996, 2.259908, 15.793424], [8.062023, 4.551685, 15.116249], [6.696686, 6.943285, 14.476512], [8.0255, 0.671526, 13.838872], [6.587584, 3.130291, 13.029305], [8.031479, 5.571739, 12.391018], [6.561356, 8.051872, 11.767657], [8.019799, 1.673081, 10.959092], [6.567555, 4.111018, 10.328742], [8.02249, 6.611547, 9.722648], [6.560416, 9.045765, 8.889894], [8.027781, 2.637144, 8.177546], [6.56785, 5.11298, 7.662809], [8.02659, 7.486556, 7.010545], [6.562979, 3.131418, 5.764663], [5.108367, 8.026614, 15.351229]]}}, {"cell": "Σ9(221) tilt boundary with one N", "site": "interstitial, with like sites only 2.91 Å apart, 5 neighbours at 2.20–2.27 Å and the next at 3.37", "energy_from_the_grain_eV": -0.172, "k_mesh": [4, 4, 2], "energy_eV": -1264074.7388706103, "stress_GPa": [[1.0371, -0.0, -0.0], [-0.0, 0.0881, 0.071], [-0.0, 0.071, -0.2644]], "total_site_moment_bohr_magnetons": 0.0, "start_made_by": "relaxation in the learned potential PET-OMat", "start_angstrom": {"symbols": ["Au", "Au", "Au", "Au", "Au", "Au", "Au", "Au", "Au", "Au", "Au", "Au", "Au", "Au", "Au", "Au", "Au", "Au", "Au", "Au", "Au", "Au", "Au", "Au", "Au", "Au", "Au", "Au", "Au", "Au", "Au", "Au", "Au", "Au", "Au", "Au", "Au", "Au", "Au", "Au", "Au", "Au", "Au", "Au", "Au", "Au", "Au", "Au", "Au", "Au", "Au", "Au", "Au", "Au", "Au", "Au", "Au", "Au", "Au", "Au", "Au", "Au", "Au", "Au", "Au", "Au", "Au", "Au", "Au", "Au", "Au", "Au", "Au", "Au", "Au", "Au", "Au", "Au", "Au", "Au", "Au", "Au", "Au", "Au", "Au", "Au", "Au", "Au", "Au", "Au", "Au", "Au", "Au", "Au", "Au", "Au", "N"], "cell": [[8.748961, 0.0, 0.0], [0.0, 8.748961, 0.0], [0.0, 0.874896, 22.723757]], "positions": [[0.723865, 8.93015, 17.621358], [2.175829, 2.615389, 18.234614], [0.729752, 4.980672, 18.9459], [2.197404, 7.442214, 19.693164], [0.737561, 1.138417, 20.358907], [2.201193, 3.5592, 21.00401], [0.744367, 5.99249, 21.745311], [2.199036, 8.416741, 22.416403], [0.739343, 1.243111, 0.354335], [2.199172, 3.676463, 1.045036], [0.736475, 6.095454, 1.795619], [2.196746, 8.517818, 2.409932], [0.737172, 2.235344, 3.064717], [2.19611, 4.685792, 3.873645], [0.738671, 7.03806, 4.577913], [2.196415, 0.744595, 5.12119], [2.166878, 6.482961, 17.046774], [0.710106, 2.28263, 15.79766], [2.140513, 4.630417, 15.030634], [0.710723, 7.087761, 14.593308], [2.117175, 0.706672, 13.867525], [0.728976, 3.113082, 13.004951], [2.198253, 5.628338, 12.378913], [0.734054, 8.064066, 11.776436], [2.192413, 1.673137, 10.983232], [0.743229, 4.134936, 10.339033], [2.196466, 6.624984, 9.715519], [0.739499, 9.049289, 8.87964], [2.195765, 2.643635, 8.187273], [0.737272, 5.113857, 7.661112], [2.197964, 7.482933, 7.003867], [0.740154, 3.127425, 5.763864], [3.653546, 8.915096, 17.561924], [5.131262, 2.615389, 18.234614], [3.653546, 4.960964, 18.922992], [5.109688, 7.442214, 19.693164], [3.653546, 1.116692, 20.290911], [5.105899, 3.5592, 21.00401], [3.653546, 5.987406, 21.732696], [5.108055, 8.416741, 22.416403], [3.653546, 1.224863, 0.327704], [5.107919, 3.676463, 1.045036], [3.653546, 6.093472, 1.792158], [5.110346, 8.517818, 2.409932], [3.653546, 2.229966, 3.059071], [5.110982, 4.685792, 3.873645], [3.653546, 7.036951, 4.577736], [5.110676, 0.744595, 5.12119], [5.140214, 6.482961, 17.046774], [3.653546, 2.486778, 15.80822], [5.166579, 4.630417, 15.030634], [3.653546, 6.977566, 14.605992], [5.189917, 0.706672, 13.867525], [3.653546, 3.116329, 13.013246], [5.108839, 5.628338, 12.378913], [3.653546, 8.059556, 11.793872], [5.114679, 1.673137, 10.983232], [3.653546, 4.111383, 10.338322], [5.110626, 6.624984, 9.715519], [3.653546, 9.048769, 8.895429], [5.111327, 2.643635, 8.187273], [3.653546, 5.11219, 7.666574], [5.109128, 7.482933, 7.003867], [3.653546, 3.129295, 5.764725], [6.583227, 8.93015, 17.621358], [8.028026, 2.627985, 18.231397], [6.57734, 4.980672, 18.9459], [8.028026, 7.434764, 19.717396], [6.569531, 1.138417, 20.358907], [8.028026, 3.567939, 21.008441], [6.562725, 5.99249, 21.745311], [8.028026, 8.420797, 22.423142], [6.567749, 1.243111, 0.354335], [8.028026, 3.683068, 1.044195], [6.570616, 6.095454, 1.795619], [8.028026, 8.518915, 2.413793], [6.56992, 2.235344, 3.064717], [8.028026, 4.686836, 3.878819], [6.568421, 7.03806, 4.577913], [8.028026, 0.74486, 5.124184], [8.028026, 6.534182, 17.023056], [6.596986, 2.28263, 15.79766], [8.028026, 4.621162, 15.042386], [6.596368, 7.087761, 14.593308], [8.028026, 0.710739, 13.849267], [6.578116, 3.113082, 13.004951], [8.028026, 5.623848, 12.374766], [6.573038, 8.064066, 11.776436], [8.028026, 1.695573, 10.937563], [6.563863, 4.134936, 10.339033], [8.028026, 6.635848, 9.715749], [6.567593, 9.049289, 8.87964], [8.028026, 2.650237, 8.175178], [6.569819, 5.113857, 7.661112], [8.028026, 7.477758, 6.999678], [6.566938, 3.127425, 5.763864], [3.653546, 9.024958, 15.350863]]}, "relaxed_by_dft_angstrom": {"symbols": ["Au", "Au", "Au", "Au", "Au", "Au", "Au", "Au", "Au", "Au", "Au", "Au", "Au", "Au", "Au", "Au", "Au", "Au", "Au", "Au", "Au", "Au", "Au", "Au", "Au", "Au", "Au", "Au", "Au", "Au", "Au", "Au", "Au", "Au", "Au", "Au", "Au", "Au", "Au", "Au", "Au", "Au", "Au", "Au", "Au", "Au", "Au", "Au", "Au", "Au", "Au", "Au", "Au", "Au", "Au", "Au", "Au", "Au", "Au", "Au", "Au", "Au", "Au", "Au", "Au", "Au", "Au", "Au", "Au", "Au", "Au", "Au", "Au", "Au", "Au", "Au", "Au", "Au", "Au", "Au", "Au", "Au", "Au", "Au", "Au", "Au", "Au", "Au", "Au", "Au", "Au", "Au", "Au", "Au", "Au", "Au", "N"], "cell": [[8.748961, 0.0, 0.0], [0.0, 8.748961, 0.0], [0.0, 0.874896, 22.723757]], "positions": [[0.724496, 8.936989, 17.626985], [2.174724, 2.619288, 18.240956], [0.731344, 4.98438, 18.932663], [2.195101, 7.438706, 19.699426], [0.738309, 1.135821, 20.369856], [2.200325, 3.56001, 20.999055], [0.742096, 5.989241, 21.740968], [2.198119, 8.41363, 22.424998], [0.737033, 1.247776, 0.356788], [2.197148, 3.680269, 1.040908], [0.734543, 6.093093, 1.797814], [2.196108, 8.520686, 2.40723], [0.736691, 2.23505, 3.064905], [2.194257, 4.682154, 3.872176], [0.739041, 7.033474, 4.576257], [2.198095, 0.738005, 5.116703], [2.171771, 6.498753, 17.041236], [0.705619, 2.283351, 15.803693], [2.130025, 4.631238, 15.032668], [0.707038, 7.089396, 14.587202], [2.102255, 0.708176, 13.871285], [0.728613, 3.111757, 13.003549], [2.200633, 5.628128, 12.37745], [0.735654, 8.06434, 11.771384], [2.194844, 1.675745, 10.975739], [0.744133, 4.131421, 10.340015], [2.198938, 6.630034, 9.714946], [0.741432, 9.049961, 8.874002], [2.196439, 2.647042, 8.184354], [0.735713, 5.10887, 7.661953], [2.198357, 7.476724, 6.999101], [0.741172, 3.11805, 5.76334], [3.653546, 8.925007, 17.598472], [5.132368, 2.619288, 18.240956], [3.653546, 4.966055, 18.919638], [5.11199, 7.438706, 19.699426], [3.653546, 1.116581, 20.316102], [5.106766, 3.56001, 20.999055], [3.653546, 5.986339, 21.734124], [5.108973, 8.41363, 22.424998], [3.653546, 1.237113, 0.336616], [5.109944, 3.680269, 1.040908], [3.653546, 6.092981, 1.795867], [5.110984, 8.520686, 2.40723], [3.653546, 2.234753, 3.059091], [5.112835, 4.682154, 3.872176], [3.653546, 7.03093, 4.574425], [5.108997, 0.738005, 5.116703], [5.13532, 6.498753, 17.041236], [3.653546, 2.496142, 15.812326], [5.177067, 4.631238, 15.032668], [3.653546, 6.960563, 14.603828], [5.204837, 0.708176, 13.871285], [3.653546, 3.093609, 13.024554], [5.106458, 5.628128, 12.37745], [3.653546, 8.070464, 11.802526], [5.112247, 1.675745, 10.975739], [3.653546, 4.117772, 10.351412], [5.108153, 6.630034, 9.714946], [3.653546, 9.047072, 8.888316], [5.110653, 2.647042, 8.184354], [3.653546, 5.106865, 7.671773], [5.108735, 7.476724, 6.999101], [3.653546, 3.12608, 5.763306], [6.582596, 8.936989, 17.626985], [8.028026, 2.63151, 18.237376], [6.575747, 4.98438, 18.932663], [8.028026, 7.433067, 19.709566], [6.568783, 1.135821, 20.369856], [8.028026, 3.568535, 20.999622], [6.564996, 5.989241, 21.740968], [8.028026, 8.414126, 22.423277], [6.570059, 1.247776, 0.356788], [8.028026, 3.683803, 1.037604], [6.572549, 6.093093, 1.797814], [8.028026, 8.518431, 2.411358], [6.5704, 2.23505, 3.064905], [8.028026, 4.680002, 3.877076], [6.568051, 7.033474, 4.576257], [8.028026, 0.738948, 5.124082], [8.028026, 6.543212, 17.017299], [6.601473, 2.283351, 15.803693], [8.028026, 4.625883, 15.036406], [6.600054, 7.089396, 14.587202], [8.028026, 0.713297, 13.840474], [6.578479, 3.111757, 13.003549], [8.028026, 5.624931, 12.36427], [6.571437, 8.06434, 11.771384], [8.028026, 1.692318, 10.929213], [6.562959, 4.131421, 10.340015], [8.028026, 6.637668, 9.709672], [6.565659, 9.049961, 8.874002], [8.028026, 2.649624, 8.174547], [6.571379, 5.10887, 7.661953], [8.028026, 7.474201, 6.998185], [6.56592, 3.11805, 5.76334], [3.653546, 9.021813, 15.363422]]}}, {"cell": "Σ9(221) tilt boundary with one N", "site": "in place of one Au, 1.3 Å from site 10, with like sites only 2.92 Å apart, 3 neighbours at 2.07–2.09 Å and the next at 3.17", "energy_from_the_grain_eV": 0.134, "k_mesh": [4, 4, 2], "energy_eV": -1250910.9358183232, "stress_GPa": [[1.5582, -0.0, -0.0], [-0.0, 0.8892, 0.1648], [-0.0, 0.1648, 0.2228]], "total_site_moment_bohr_magnetons": 0.0, "start_made_by": "relaxation in the learned potential PET-OMat", "start_angstrom": {"symbols": ["Au", "Au", "Au", "Au", "Au", "Au", "Au", "Au", "Au", "Au", "Au", "Au", "Au", "Au", "Au", "Au", "Au", "Au", "Au", "Au", "Au", "Au", "Au", "Au", "Au", "Au", "Au", "Au", "Au", "Au", "Au", "Au", "Au", "Au", "Au", "Au", "Au", "Au", "Au", "Au", "Au", "Au", "Au", "Au", "Au", "Au", "Au", "Au", "Au", "Au", "Au", "Au", "Au", "Au", "Au", "Au", "Au", "Au", "Au", "Au", "Au", "Au", "Au", "Au", "Au", "Au", "Au", "Au", "Au", "Au", "Au", "Au", "Au", "Au", "Au", "Au", "Au", "Au", "Au", "Au", "Au", "Au", "Au", "Au", "Au", "Au", "N", "Au", "Au", "Au", "Au", "Au", "Au", "Au", "Au", "Au"], "cell": [[8.748961, 0.0, 0.0], [0.0, 8.748961, 0.0], [0.0, 0.874896, 22.723757]], "positions": [[0.733718, 8.921759, 17.640324], [2.193525, 2.628544, 18.196443], [0.731451, 4.98303, 18.888467], [2.190001, 7.438396, 19.70336], [0.734547, 1.152785, 20.367198], [2.190517, 3.586868, 20.980442], [0.733559, 6.006741, 21.730643], [2.193169, 8.442423, 22.426279], [0.735084, 1.284435, 0.356765], [2.193754, 3.71904, 1.042755], [0.735631, 6.136339, 1.794629], [2.193137, 8.572262, 2.418153], [0.739062, 2.295038, 3.080154], [2.192899, 4.740521, 3.88924], [0.731727, 7.100728, 4.570568], [2.190687, 0.800672, 5.147473], [2.190303, 6.534946, 17.003808], [0.722598, 2.2064, 15.782485], [2.176814, 4.555885, 15.091934], [0.717263, 7.010408, 14.55205], [2.203345, 0.609705, 13.906965], [0.740936, 3.025117, 13.073805], [2.163642, 5.587428, 12.448177], [0.73186, 8.004729, 11.848244], [2.211168, 1.62959, 10.982317], [0.821707, 4.044392, 10.428651], [2.199561, 6.651005, 9.75269], [0.739443, 9.08374, 8.873997], [2.193682, 2.678112, 8.203842], [0.733372, 5.156155, 7.718917], [2.191303, 7.496805, 6.999471], [0.730385, 3.19513, 5.790997], [3.650676, 8.921175, 17.643306], [5.107827, 2.628544, 18.196443], [3.650676, 4.981652, 18.900526], [5.111352, 7.438396, 19.70336], [3.650676, 1.157311, 20.361606], [5.110836, 3.586868, 20.980442], [3.650676, 6.007881, 21.730751], [5.108184, 8.442423, 22.426279], [3.650676, 1.28275, 0.353217], [5.107598, 3.71904, 1.042755], [3.650676, 6.1354, 1.797639], [5.108216, 8.572262, 2.418153], [3.650676, 2.287604, 3.078409], [5.108454, 4.740521, 3.88924], [3.650676, 7.101445, 4.571598], [5.110666, 0.800672, 5.147473], [5.11105, 6.534946, 17.003808], [3.650676, 2.194425, 15.767918], [5.124538, 4.555885, 15.091934], [3.650676, 6.99623, 14.594978], [5.098008, 0.609705, 13.906965], [3.650676, 3.052507, 13.050492], [5.13771, 5.587428, 12.448177], [3.650676, 8.007508, 11.817602], [5.090185, 1.62959, 10.982317], [3.650676, 4.124612, 10.404781], [5.101792, 6.651005, 9.75269], [3.650676, 9.058926, 8.870368], [5.10767, 2.678112, 8.203842], [3.650676, 5.141148, 7.723886], [5.110049, 7.496805, 6.999471], [3.650676, 3.184066, 5.784627], [6.567635, 8.921759, 17.640324], [8.025157, 2.616487, 18.217127], [6.569902, 4.98303, 18.888467], [8.025157, 7.429377, 19.684478], [6.566806, 1.152785, 20.367198], [8.025157, 3.588597, 20.98245], [6.567793, 6.006741, 21.730643], [8.025157, 8.437488, 22.417898], [6.566269, 1.284435, 0.356765], [8.025157, 3.717827, 1.044202], [6.565722, 6.136339, 1.794629], [8.025157, 8.570471, 2.405547], [6.56229, 2.295038, 3.080154], [8.025157, 4.740573, 3.882099], [6.569626, 7.100728, 4.570568], [8.025157, 0.811487, 5.116523], [8.025157, 6.520452, 16.967897], [6.578755, 2.2064, 15.782485], [8.025157, 4.586388, 14.973251], [6.58409, 7.010408, 14.55205], [8.025157, 0.624821, 13.899026], [6.560417, 3.025117, 13.073805], [8.025157, 5.246497, 11.132975], [6.569493, 8.004729, 11.848244], [8.025157, 1.617531, 10.999157], [6.479646, 4.044392, 10.428651], [8.025157, 6.7601, 9.729792], [6.56191, 9.08374, 8.873997], [8.025157, 2.691639, 8.209825], [6.567981, 5.156155, 7.718917], [8.025157, 7.529047, 6.991135], [6.570968, 3.19513, 5.790997]]}, "relaxed_by_dft_angstrom": {"symbols": ["Au", "Au", "Au", "Au", "Au", "Au", "Au", "Au", "Au", "Au", "Au", "Au", "Au", "Au", "Au", "Au", "Au", "Au", "Au", "Au", "Au", "Au", "Au", "Au", "Au", "Au", "Au", "Au", "Au", "Au", "Au", "Au", "Au", "Au", "Au", "Au", "Au", "Au", "Au", "Au", "Au", "Au", "Au", "Au", "Au", "Au", "Au", "Au", "Au", "Au", "Au", "Au", "Au", "Au", "Au", "Au", "Au", "Au", "Au", "Au", "Au", "Au", "Au", "Au", "Au", "Au", "Au", "Au", "Au", "Au", "Au", "Au", "Au", "Au", "Au", "Au", "Au", "Au", "Au", "Au", "Au", "Au", "Au", "Au", "Au", "Au", "N", "Au", "Au", "Au", "Au", "Au", "Au", "Au", "Au", "Au"], "cell": [[8.748961, 0.0, 0.0], [0.0, 8.748961, 0.0], [0.0, 0.874896, 22.723757]], "positions": [[0.732173, 8.930114, 17.634943], [2.194584, 2.633245, 18.193198], [0.730735, 4.986575, 18.888075], [2.189008, 7.442671, 19.697723], [0.735938, 1.151713, 20.371914], [2.190365, 3.587181, 20.976532], [0.733962, 6.005766, 21.731838], [2.195014, 8.43918, 22.424298], [0.735233, 1.288392, 0.36051], [2.195456, 3.7195, 1.040312], [0.736125, 6.135184, 1.796551], [2.194559, 8.570833, 2.412659], [0.739897, 2.294361, 3.084829], [2.192378, 4.734372, 3.890736], [0.731237, 7.097226, 4.568022], [2.188212, 0.79462, 5.150116], [2.188416, 6.537654, 17.000177], [0.718045, 2.223589, 15.779633], [2.179737, 4.560546, 15.082321], [0.720221, 7.015816, 14.553028], [2.201646, 0.616428, 13.907895], [0.737819, 3.028147, 13.066966], [2.162623, 5.582852, 12.443719], [0.726885, 8.002951, 11.856788], [2.208585, 1.61948, 10.980183], [0.817779, 4.047883, 10.442562], [2.202391, 6.657633, 9.755034], [0.739049, 9.077807, 8.867528], [2.197882, 2.676355, 8.210682], [0.72999, 5.146312, 7.748494], [2.188892, 7.484248, 6.995499], [0.731463, 3.194878, 5.797686], [3.650676, 8.924553, 17.63183], [5.106769, 2.633245, 18.193198], [3.650676, 4.986098, 18.896428], [5.112344, 7.442671, 19.697723], [3.650676, 1.156968, 20.357241], [5.110987, 3.587181, 20.976532], [3.650676, 6.007372, 21.724049], [5.106338, 8.43918, 22.424298], [3.650676, 1.284978, 0.348671], [5.105897, 3.7195, 1.040312], [3.650676, 6.129933, 1.79897], [5.106794, 8.570833, 2.412659], [3.650676, 2.281749, 3.078527], [5.108975, 4.734372, 3.890736], [3.650676, 7.09766, 4.567833], [5.113141, 0.79462, 5.150116], [5.112937, 6.537654, 17.000177], [3.650676, 2.204858, 15.764478], [5.121616, 4.560546, 15.082321], [3.650676, 7.001648, 14.590701], [5.099707, 0.616428, 13.907895], [3.650676, 3.05001, 13.041558], [5.13873, 5.582852, 12.443719], [3.650676, 8.002222, 11.824671], [5.092768, 1.61948, 10.980183], [3.650676, 4.120748, 10.404674], [5.098962, 6.657633, 9.755034], [3.650676, 9.055193, 8.863394], [5.103471, 2.676355, 8.210682], [3.650676, 5.140152, 7.725992], [5.112461, 7.484248, 6.995499], [3.650676, 3.174996, 5.787397], [6.56918, 8.930114, 17.634943], [8.025157, 2.619328, 18.220514], [6.570618, 4.986575, 18.888075], [8.025157, 7.430855, 19.68331], [6.565415, 1.151713, 20.371914], [8.025157, 3.587943, 20.983141], [6.567391, 6.005766, 21.731838], [8.025157, 8.43452, 22.416707], [6.566119, 1.288392, 0.36051], [8.025157, 3.719854, 1.046874], [6.565227, 6.135184, 1.796551], [8.025157, 8.570912, 2.400388], [6.561456, 2.294361, 3.084829], [8.025157, 4.736481, 3.883733], [6.570116, 7.097226, 4.568022], [8.025157, 0.806322, 5.119746], [8.025157, 6.522883, 16.967048], [6.583308, 2.223589, 15.779633], [8.025157, 4.607574, 14.93665], [6.581132, 7.015816, 14.553028], [8.025157, 0.626466, 13.904927], [6.563534, 3.028147, 13.066966], [8.025157, 5.254489, 11.165039], [6.574468, 8.002951, 11.856788], [8.025157, 1.610731, 10.992016], [6.483574, 4.047883, 10.442562], [8.025157, 6.762819, 9.74063], [6.562303, 9.077807, 8.867528], [8.025157, 2.685892, 8.211684], [6.571363, 5.146312, 7.748494], [8.025157, 7.518444, 6.987852], [6.569889, 3.194878, 5.797686]]}}, {"cell": "clean Σ11(113) tilt boundary", "k_mesh": [4, 4, 2], "energy_eV": -1263695.1050534805, "stress_GPa": [[1.6013, 0.0228, -0.0602], [0.0228, 1.009, -0.0839], [-0.0602, -0.0839, 0.1366]], "total_site_moment_bohr_magnetons": 0.0, "start_made_by": "relaxation in the learned potential PET-OMat", "start_angstrom": {"symbols": ["Au", "Au", "Au", "Au", "Au", "Au", "Au", "Au", "Au", "Au", "Au", "Au", "Au", "Au", "Au", "Au", "Au", "Au", "Au", "Au", "Au", "Au", "Au", "Au", "Au", "Au", "Au", "Au", "Au", "Au", "Au", "Au", "Au", "Au", "Au", "Au", "Au", "Au", "Au", "Au", "Au", "Au", "Au", "Au", "Au", "Au", "Au", "Au", "Au", "Au", "Au", "Au", "Au", "Au", "Au", "Au", "Au", "Au", "Au", "Au", "Au", "Au", "Au", "Au", "Au", "Au", "Au", "Au", "Au", "Au", "Au", "Au", "Au", "Au", "Au", "Au", "Au", "Au", "Au", "Au", "Au", "Au", "Au", "Au", "Au", "Au", "Au", "Au", "Au", "Au", "Au", "Au", "Au", "Au", "Au", "Au"], "cell": [[8.748961, 0.0, -0.0], [0.0, 9.672341, 0.0], [-1.45816, 0.322411, 20.203903]], "positions": [[1.474496, 0.889188, 15.903014], [1.472455, 3.501271, 17.052538], [0.012107, 1.27836, 18.371809], [0.009896, 3.880504, 19.562474], [2.925532, 1.340649, 0.649553], [2.923322, 3.942793, 1.840217], [1.462973, 1.719882, 3.159488], [1.460933, 4.331966, 4.309012], [0.013176, 3.117841, 14.535569], [1.46879, 0.89803, 13.159774], [1.469209, 3.515287, 12.022887], [0.009664, 1.307419, 10.686783], [2.925765, 3.913735, 9.525243], [1.46622, 1.705866, 8.18914], [1.466639, 4.323123, 7.052253], [2.922253, 2.103312, 5.676458], [2.932656, 5.725358, 15.903014], [2.930615, 8.337442, 17.052538], [1.470267, 6.114531, 18.371809], [1.468057, 8.716675, 19.562474], [4.383692, 6.17682, 0.649553], [4.381482, 8.778964, 1.840217], [2.921134, 6.556053, 3.159488], [2.919093, 9.168136, 4.309012], [1.471336, 7.954012, 14.535569], [2.92695, 5.734201, 13.159774], [2.927369, 8.351458, 12.022887], [1.467824, 6.143589, 10.686783], [4.383925, 8.749905, 9.525243], [2.92438, 6.542037, 8.18914], [2.924799, 9.159294, 7.052253], [4.380413, 6.939483, 5.676458], [4.390816, 0.889188, 15.903014], [4.388776, 3.501271, 17.052538], [2.928428, 1.27836, 18.371809], [2.926217, 3.880504, 19.562474], [5.841853, 1.340649, 0.649553], [5.839642, 3.942793, 1.840217], [4.379294, 1.719882, 3.159488], [4.377253, 4.331966, 4.309012], [2.929496, 3.117841, 14.535569], [4.38511, 0.89803, 13.159774], [4.385529, 3.515287, 12.022887], [2.925984, 1.307419, 10.686783], [5.842086, 3.913735, 9.525243], [4.382541, 1.705866, 8.18914], [4.382959, 4.323123, 7.052253], [5.838574, 2.103312, 5.676458], [5.848977, 5.725358, 15.903014], [5.846936, 8.337442, 17.052538], [4.386588, 6.114531, 18.371809], [4.384377, 8.716675, 19.562474], [7.300013, 6.17682, 0.649553], [7.297802, 8.778964, 1.840217], [5.837454, 6.556053, 3.159488], [5.835413, 9.168136, 4.309012], [4.387656, 7.954012, 14.535569], [5.84327, 5.734201, 13.159774], [5.843689, 8.351458, 12.022887], [4.384144, 6.143589, 10.686783], [7.300246, 8.749905, 9.525243], [5.840701, 6.542037, 8.18914], [5.84112, 9.159294, 7.052253], [7.296734, 6.939483, 5.676458], [7.307137, 0.889188, 15.903014], [7.305096, 3.501271, 17.052538], [5.844748, 1.27836, 18.371809], [5.842537, 3.880504, 19.562474], [0.009212, 1.340649, 0.649553], [0.007001, 3.942793, 1.840217], [7.295614, 1.719882, 3.159488], [7.293574, 4.331966, 4.309012], [5.845817, 3.117841, 14.535569], [7.301431, 0.89803, 13.159774], [7.30185, 3.515287, 12.022887], [5.842305, 1.307419, 10.686783], [0.009445, 3.913735, 9.525243], [7.298861, 1.705866, 8.18914], [7.29928, 4.323123, 7.052253], [0.005933, 2.103312, 5.676458], [0.016336, 5.725358, 15.903014], [0.014295, 8.337442, 17.052538], [7.302908, 6.114531, 18.371809], [7.300698, 8.716675, 19.562474], [1.467372, 6.17682, 0.649553], [1.465161, 8.778964, 1.840217], [0.004813, 6.556053, 3.159488], [0.002772, 9.168136, 4.309012], [7.303977, 7.954012, 14.535569], [0.010629, 5.734201, 13.159774], [0.011048, 8.351458, 12.022887], [7.300465, 6.143589, 10.686783], [1.467605, 8.749905, 9.525243], [0.00806, 6.542037, 8.18914], [0.008479, 9.159294, 7.052253], [1.464093, 6.939483, 5.676458]]}, "relaxed_by_dft_angstrom": {"symbols": ["Au", "Au", "Au", "Au", "Au", "Au", "Au", "Au", "Au", "Au", "Au", "Au", "Au", "Au", "Au", "Au", "Au", "Au", "Au", "Au", "Au", "Au", "Au", "Au", "Au", "Au", "Au", "Au", "Au", "Au", "Au", "Au", "Au", "Au", "Au", "Au", "Au", "Au", "Au", "Au", "Au", "Au", "Au", "Au", "Au", "Au", "Au", "Au", "Au", "Au", "Au", "Au", "Au", "Au", "Au", "Au", "Au", "Au", "Au", "Au", "Au", "Au", "Au", "Au", "Au", "Au", "Au", "Au", "Au", "Au", "Au", "Au", "Au", "Au", "Au", "Au", "Au", "Au", "Au", "Au", "Au", "Au", "Au", "Au", "Au", "Au", "Au", "Au", "Au", "Au", "Au", "Au", "Au", "Au", "Au", "Au"], "cell": [[8.748961, 0.0, 0.0], [0.0, 9.672341, 0.0], [-1.45816, 0.322411, 20.203903]], "positions": [[1.462733, 0.82337, 15.901835], [1.465332, 3.448402, 17.048125], [0.008065, 1.247848, 18.374719], [0.009498, 3.867455, 19.557189], [2.92593, 1.353698, 0.654838], [2.927363, 3.973306, 1.837307], [1.470097, 1.772751, 3.163901], [1.472696, 4.397784, 4.310191], [0.010022, 3.039723, 14.536268], [1.473554, 0.843399, 13.15572], [1.470501, 3.47619, 12.028495], [0.010741, 1.298794, 10.679949], [2.924688, 3.92236, 9.532078], [1.464928, 1.744964, 8.183531], [1.461875, 4.377754, 7.056307], [2.925407, 2.181431, 5.675758], [2.920893, 5.65954, 15.901835], [2.923492, 8.284573, 17.048125], [1.466226, 6.084018, 18.374719], [1.467659, 8.703626, 19.557189], [4.384091, 6.189869, 0.654838], [4.385524, 8.809476, 1.837307], [2.928257, 6.608922, 3.163901], [2.930856, 9.233954, 4.310191], [1.468182, 7.875893, 14.536268], [2.931714, 5.67957, 13.15572], [2.928662, 8.31236, 12.028495], [1.468901, 6.134964, 10.679949], [4.382848, 8.75853, 9.532078], [2.923088, 6.581134, 8.183531], [2.920035, 9.213925, 7.056307], [4.383567, 7.017601, 5.675758], [4.379053, 0.82337, 15.901835], [4.381652, 3.448402, 17.048125], [2.924386, 1.247848, 18.374719], [2.925819, 3.867455, 19.557189], [5.842251, 1.353698, 0.654838], [5.843684, 3.973306, 1.837307], [4.386417, 1.772751, 3.163901], [4.389017, 4.397784, 4.310191], [2.926343, 3.039723, 14.536268], [4.389874, 0.843399, 13.15572], [4.386822, 3.47619, 12.028495], [2.927061, 1.298794, 10.679949], [5.841008, 3.92236, 9.532078], [4.381248, 1.744964, 8.183531], [4.378195, 4.377754, 7.056307], [5.841727, 2.181431, 5.675758], [5.837213, 5.65954, 15.901835], [5.839812, 8.284573, 17.048125], [4.382546, 6.084018, 18.374719], [4.383979, 8.703626, 19.557189], [7.300411, 6.189869, 0.654838], [7.301844, 8.809476, 1.837307], [5.844578, 6.608922, 3.163901], [5.847177, 9.233954, 4.310191], [4.384503, 7.875893, 14.536268], [5.848035, 5.67957, 13.15572], [5.844982, 8.31236, 12.028495], [4.385221, 6.134964, 10.679949], [7.299168, 8.75853, 9.532078], [5.839408, 6.581134, 8.183531], [5.836355, 9.213925, 7.056307], [7.299887, 7.017601, 5.675758], [7.295373, 0.82337, 15.901835], [7.297973, 3.448402, 17.048125], [5.840706, 1.247848, 18.374719], [5.842139, 3.867455, 19.557189], [0.00961, 1.353698, 0.654838], [0.011043, 3.973306, 1.837307], [7.302738, 1.772751, 3.163901], [7.305337, 4.397784, 4.310191], [5.842663, 3.039723, 14.536268], [7.306195, 0.843399, 13.15572], [7.303142, 3.47619, 12.028495], [5.843382, 1.298794, 10.679949], [0.008368, 3.92236, 9.532078], [7.297568, 1.744964, 8.183531], [7.294516, 4.377754, 7.056307], [0.009086, 2.181431, 5.675758], [0.004572, 5.65954, 15.901835], [0.007172, 8.284573, 17.048125], [7.298866, 6.084018, 18.374719], [7.300299, 8.703626, 19.557189], [1.46777, 6.189869, 0.654838], [1.469203, 8.809476, 1.837307], [0.011937, 6.608922, 3.163901], [0.014536, 9.233954, 4.310191], [7.300823, 7.875893, 14.536268], [0.015394, 5.67957, 13.15572], [0.012341, 8.31236, 12.028495], [7.301542, 6.134964, 10.679949], [1.466528, 8.75853, 9.532078], [0.006767, 6.581134, 8.183531], [0.003715, 9.213925, 7.056307], [1.467247, 7.017601, 5.675758]]}}, {"cell": "Σ11(113) tilt boundary with one N", "site": "interstitial, with like sites only 2.92 Å apart, 5 neighbours at 2.11–2.20 Å and the next at 3.43", "energy_from_the_grain_eV": -0.457, "k_mesh": [4, 4, 2], "energy_eV": -1264076.4752175491, "stress_GPa": [[0.6068, 0.0071, -0.0011], [0.0071, 0.0017, -0.0895], [-0.0011, -0.0895, -0.4686]], "total_site_moment_bohr_magnetons": 0.0, "start_made_by": "relaxation in the learned potential PET-OMat", "start_angstrom": {"symbols": ["Au", "Au", "Au", "Au", "Au", "Au", "Au", "Au", "Au", "Au", "Au", "Au", "Au", "Au", "Au", "Au", "Au", "Au", "Au", "Au", "Au", "Au", "Au", "Au", "Au", "Au", "Au", "Au", "Au", "Au", "Au", "Au", "Au", "Au", "Au", "Au", "Au", "Au", "Au", "Au", "Au", "Au", "Au", "Au", "Au", "Au", "Au", "Au", "Au", "Au", "Au", "Au", "Au", "Au", "Au", "Au", "Au", "Au", "Au", "Au", "Au", "Au", "Au", "Au", "Au", "Au", "Au", "Au", "Au", "Au", "Au", "Au", "Au", "Au", "Au", "Au", "Au", "Au", "Au", "Au", "Au", "Au", "Au", "Au", "Au", "Au", "Au", "Au", "Au", "Au", "Au", "Au", "Au", "Au", "Au", "Au", "N"], "cell": [[8.748961, 0.0, 0.0], [0.0, 9.672341, 0.0], [-1.45816, 0.322411, 20.203903]], "positions": [[1.463834, 0.824326, 15.905843], [1.459769, 3.446435, 17.056422], [0.009922, 1.255476, 18.371869], [0.009252, 3.879817, 19.567423], [2.922583, 1.367403, 0.648367], [2.927168, 3.994175, 1.823721], [1.469344, 1.808786, 3.154712], [1.476874, 4.433743, 4.306374], [0.010897, 3.042443, 14.540698], [1.471375, 0.85439, 13.166328], [1.471121, 3.490331, 12.027304], [0.014948, 1.315623, 10.695615], [2.924477, 3.944777, 9.555853], [1.467518, 1.786568, 8.201467], [1.461699, 4.419458, 7.071716], [2.908366, 2.172858, 5.679556], [2.915541, 5.65417, 15.907461], [2.923192, 8.284102, 17.044299], [1.468833, 6.085904, 18.369468], [1.472137, 8.715775, 19.544055], [4.385918, 6.187825, 0.634696], [4.385065, 8.812669, 1.812946], [2.918639, 6.666352, 3.131374], [2.921455, 9.266251, 4.305602], [1.466136, 7.8763, 14.543768], [2.935508, 5.682456, 13.169398], [2.930101, 8.324335, 12.049809], [1.46947, 6.16197, 10.716035], [4.383005, 8.764292, 9.567157], [2.911806, 6.644769, 8.224775], [2.913807, 9.250435, 7.069359], [4.35158, 7.071755, 5.681867], [4.379578, 0.822667, 15.906466], [4.378171, 3.444512, 17.04828], [2.926505, 1.252529, 18.374992], [2.930498, 3.867947, 19.554596], [5.841648, 1.356325, 0.654867], [5.844108, 3.957582, 1.853648], [4.383957, 1.762745, 3.156921], [4.273051, 4.457109, 4.263878], [2.919582, 3.041752, 14.540962], [4.389139, 0.851754, 13.163721], [4.39232, 3.479671, 12.042146], [2.926253, 1.315854, 10.696008], [5.84172, 3.908893, 9.523271], [4.381918, 1.737048, 8.200946], [4.257458, 4.437668, 7.114225], [5.841619, 1.827371, 5.679652], [5.832502, 5.654811, 15.908786], [5.840104, 8.284399, 17.046543], [4.382055, 6.083478, 18.36937], [4.386298, 8.707777, 19.54318], [7.300031, 6.188245, 0.634726], [7.305103, 8.813547, 1.813245], [5.847731, 6.580708, 3.123999], [5.846567, 9.125069, 4.280229], [4.382864, 7.87838, 14.546771], [5.848853, 5.682226, 13.170845], [5.845122, 8.316612, 12.051194], [4.387546, 6.132919, 10.706515], [7.302271, 8.764017, 9.567173], [5.840917, 6.556587, 8.23022], [5.83921, 9.112523, 7.094904], [7.333491, 7.072272, 5.680745], [7.296181, 0.824643, 15.906908], [7.298869, 3.445976, 17.05472], [5.841088, 1.253174, 18.375563], [5.838225, 3.868516, 19.554596], [0.012115, 1.368146, 0.648537], [0.01319, 3.994696, 1.824366], [7.303978, 1.763369, 3.157128], [7.429379, 4.456945, 4.264525], [5.840751, 3.040482, 14.546796], [7.303221, 0.851376, 13.16401], [7.299342, 3.48019, 12.042303], [5.845202, 1.304721, 10.690379], [0.009301, 3.944023, 9.555098], [7.301407, 1.736572, 8.199984], [7.415999, 4.437452, 7.112004], [0.025533, 2.170231, 5.680266], [0.000329, 5.656335, 15.911199], [0.007843, 8.285096, 17.048365], [7.295999, 6.08561, 18.3694], [7.301253, 8.716162, 19.544791], [1.468867, 6.214407, 0.625299], [1.470645, 8.837866, 1.82294], [0.028309, 6.666354, 3.130963], [0.022449, 9.265478, 4.3053], [7.299946, 7.878922, 14.548593], [0.013104, 5.682547, 13.171949], [0.010378, 8.323722, 12.050033], [7.301697, 6.132726, 10.706738], [1.468379, 8.791589, 9.555795], [0.020825, 6.644249, 8.224446], [0.016522, 9.249409, 7.069648], [1.468277, 7.063905, 5.679494], [5.838906, 3.847449, 5.685006]]}, "relaxed_by_dft_angstrom": {"symbols": ["Au", "Au", "Au", "Au", "Au", "Au", "Au", "Au", "Au", "Au", "Au", "Au", "Au", "Au", "Au", "Au", "Au", "Au", "Au", "Au", "Au", "Au", "Au", "Au", "Au", "Au", "Au", "Au", "Au", "Au", "Au", "Au", "Au", "Au", "Au", "Au", "Au", "Au", "Au", "Au", "Au", "Au", "Au", "Au", "Au", "Au", "Au", "Au", "Au", "Au", "Au", "Au", "Au", "Au", "Au", "Au", "Au", "Au", "Au", "Au", "Au", "Au", "Au", "Au", "Au", "Au", "Au", "Au", "Au", "Au", "Au", "Au", "Au", "Au", "Au", "Au", "Au", "Au", "Au", "Au", "Au", "Au", "Au", "Au", "Au", "Au", "Au", "Au", "Au", "Au", "Au", "Au", "Au", "Au", "Au", "Au", "N"], "cell": [[8.748961, 0.0, 0.0], [0.0, 9.672341, 0.0], [-1.45816, 0.322411, 20.203903]], "positions": [[1.467695, 0.825584, 15.907493], [1.465483, 3.447312, 17.05648], [0.009247, 1.254129, 18.370197], [0.009492, 3.876492, 19.564606], [2.92634, 1.370366, 0.648738], [2.926328, 3.992864, 1.827207], [1.468063, 1.805277, 3.152606], [1.470567, 4.428621, 4.307029], [0.010588, 3.03795, 14.539202], [1.467259, 0.848094, 13.169047], [1.468262, 3.485212, 12.028769], [0.009735, 1.318274, 10.696535], [2.926934, 3.942281, 9.550496], [1.469066, 1.778246, 8.205075], [1.46727, 4.410189, 7.070341], [2.903407, 2.149881, 5.681147], [2.922297, 5.655371, 15.909823], [2.924739, 8.285038, 17.044977], [1.469738, 6.084143, 18.369373], [1.469157, 8.715198, 19.545275], [4.387148, 6.191896, 0.634483], [4.383858, 8.817313, 1.815696], [2.912784, 6.66854, 3.128147], [2.916101, 9.259419, 4.304413], [1.466154, 7.874689, 14.542228], [2.930572, 5.678404, 13.170411], [2.927769, 8.321812, 12.049254], [1.468151, 6.152755, 10.717894], [4.384828, 8.767979, 9.565302], [2.908246, 6.644355, 8.23029], [2.916557, 9.241296, 7.070302], [4.352768, 7.073281, 5.683399], [4.385121, 0.8234, 15.90806], [4.380384, 3.44609, 17.050015], [2.92583, 1.253116, 18.373809], [2.9312, 3.871017, 19.562336], [5.841139, 1.362263, 0.652767], [5.844374, 3.966507, 1.865267], [4.382235, 1.768331, 3.160815], [4.2627, 4.460058, 4.262426], [2.923531, 3.041448, 14.538628], [4.387105, 0.849954, 13.164382], [4.39096, 3.481579, 12.034395], [2.928105, 1.318543, 10.697611], [5.841655, 3.921881, 9.51154], [4.384592, 1.742545, 8.197992], [4.255635, 4.439526, 7.11009], [5.843332, 1.811462, 5.678953], [5.840121, 5.655212, 15.910232], [5.839877, 8.281996, 17.050592], [4.382335, 6.082371, 18.368631], [4.382396, 8.707873, 19.545566], [7.299237, 6.191922, 0.633725], [7.301677, 8.817348, 1.813869], [5.84552, 6.583297, 3.129078], [5.842996, 9.126802, 4.275575], [4.385404, 7.874299, 14.544905], [5.845379, 5.678697, 13.170336], [5.844186, 8.315799, 12.049913], [4.385959, 6.137993, 10.709427], [7.301754, 8.768253, 9.563496], [5.841548, 6.563068, 8.225301], [5.842779, 9.119069, 7.097309], [7.333095, 7.073588, 5.679654], [7.297832, 0.819816, 15.906285], [7.300696, 3.444218, 17.054232], [5.840319, 1.252101, 18.374629], [5.836564, 3.872396, 19.558946], [0.009176, 1.371329, 0.646004], [0.012079, 3.993382, 1.826612], [7.303021, 1.768307, 3.157926], [7.430657, 4.457778, 4.266118], [5.84292, 3.046306, 14.546086], [7.300319, 0.849665, 13.163643], [7.29674, 3.482059, 12.034081], [5.844135, 1.31109, 10.692124], [0.009713, 3.942478, 9.550091], [7.302758, 1.741322, 8.197301], [7.424092, 4.437557, 7.1147], [0.033469, 2.150492, 5.682013], [0.007557, 5.654303, 15.911431], [0.010466, 8.284007, 17.049358], [7.298937, 6.08437, 18.369385], [7.299011, 8.714597, 19.54619], [1.468638, 6.207372, 0.624701], [1.468217, 8.840791, 1.816486], [0.027454, 6.668126, 3.127767], [0.019688, 9.25945, 4.303218], [7.30114, 7.875308, 14.547218], [0.008903, 5.676865, 13.17296], [0.008679, 8.320005, 12.048635], [7.29882, 6.136666, 10.708312], [1.468472, 8.793164, 9.562654], [0.024934, 6.644464, 8.228408], [0.021729, 9.241951, 7.069035], [1.468642, 7.045285, 5.680563], [5.842494, 3.918719, 5.685459]]}}, {"cell": "Σ11(113) tilt boundary with one N", "site": "interstitial, with like sites only 2.92 Å apart, 4 neighbours at 2.07–2.09 Å and the next at 3.04", "energy_from_the_grain_eV": -0.242, "k_mesh": [4, 4, 2], "energy_eV": -1264076.228619831, "stress_GPa": [[0.2606, -0.0076, 0.0161], [-0.0076, -0.1058, -0.0971], [0.0161, -0.0971, -0.9778]], "total_site_moment_bohr_magnetons": 0.0, "start_made_by": "relaxation in the learned potential PET-OMat", "start_angstrom": {"symbols": ["Au", "Au", "Au", "Au", "Au", "Au", "Au", "Au", "Au", "Au", "Au", "Au", "Au", "Au", "Au", "Au", "Au", "Au", "Au", "Au", "Au", "Au", "Au", "Au", "Au", "Au", "Au", "Au", "Au", "Au", "Au", "Au", "Au", "Au", "Au", "Au", "Au", "Au", "Au", "Au", "Au", "Au", "Au", "Au", "Au", "Au", "Au", "Au", "Au", "Au", "Au", "Au", "Au", "Au", "Au", "Au", "Au", "Au", "Au", "Au", "Au", "Au", "Au", "Au", "Au", "Au", "Au", "Au", "Au", "Au", "Au", "Au", "Au", "Au", "Au", "Au", "Au", "Au", "Au", "Au", "Au", "Au", "Au", "Au", "Au", "Au", "Au", "Au", "Au", "Au", "Au", "Au", "Au", "Au", "Au", "Au", "N"], "cell": [[8.748961, 0.0, 0.0], [0.0, 9.672341, 0.0], [-1.45816, 0.322411, 20.203903]], "positions": [[1.457092, 0.761153, 15.893616], [1.460172, 3.385555, 17.048665], [-0.001387, 1.196799, 18.342684], [-0.001389, 3.840308, 19.546839], [2.892548, 1.317687, 0.554122], [2.916738, 3.980573, 1.83558], [1.459232, 1.824159, 3.143962], [1.460537, 4.477253, 4.320623], [0.008726, 2.993068, 14.53602], [1.472292, 0.809957, 13.162617], [1.477243, 3.458878, 12.045738], [0.01269, 1.305798, 10.719074], [2.919577, 3.948146, 9.558863], [1.439651, 1.783096, 8.272664], [1.459923, 4.483699, 7.085396], [2.739425, 2.208017, 5.866744], [2.914435, 5.591303, 15.903402], [2.920546, 8.214483, 17.035811], [1.464834, 6.018966, 18.368953], [1.460531, 8.638589, 19.522377], [4.383104, 6.142641, 0.645612], [4.387169, 8.760404, 1.770176], [2.896972, 6.703586, 3.131389], [2.908825, 9.314752, 4.306975], [1.466262, 7.822487, 14.54301], [2.934387, 5.650188, 13.16478], [2.930268, 8.292259, 12.045372], [1.474438, 6.14436, 10.703511], [4.38511, 8.783109, 9.558041], [2.919102, 6.653525, 8.215122], [2.921969, 9.259691, 7.086986], [4.384811, 7.190502, 5.677354], [4.376383, 0.761384, 15.893987], [4.377883, 3.386852, 17.052262], [2.923392, 1.186548, 18.336551], [2.924869, 3.821966, 19.557859], [5.876099, 1.318579, 0.554911], [5.853924, 3.980498, 1.835971], [4.388338, 1.680644, 2.881931], [4.391174, 4.700058, 4.321021], [2.924689, 2.991964, 14.544862], [4.389505, 0.813396, 13.164421], [4.387926, 3.462452, 12.043641], [2.931176, 1.298738, 10.714463], [5.853285, 3.948102, 9.558905], [4.384479, 1.804565, 8.249935], [4.381352, 4.504801, 7.133585], [6.034251, 2.208503, 5.864643], [5.829466, 5.598846, 15.904416], [5.838905, 8.219904, 17.039508], [4.38018, 6.019179, 18.369324], [4.390912, 8.63896, 19.522994], [7.306316, 6.175807, 0.646952], [7.306555, 8.836213, 1.818522], [5.879698, 6.703372, 3.131358], [5.87581, 9.314121, 4.306285], [4.380954, 7.824884, 14.540512], [5.84923, 5.649298, 13.165027], [5.844792, 8.291782, 12.045003], [4.388794, 6.141189, 10.697582], [7.308243, 8.776705, 9.561132], [5.851748, 6.653665, 8.214664], [5.837323, 9.259991, 7.086255], [7.306118, 7.097086, 5.677316], [7.290797, 0.765588, 15.897299], [7.294642, 3.3959, 17.036088], [5.847186, 1.197321, 18.343447], [5.85307, 3.840685, 19.54796], [0.009901, 1.341545, 0.62259], [0.011461, 3.985434, 1.846725], [7.318219, 1.824269, 3.142723], [7.322761, 4.478325, 4.319879], [5.836646, 2.994668, 14.54207], [7.306029, 0.809349, 13.164218], [7.300786, 3.4576, 12.046602], [5.843601, 1.299282, 10.714123], [0.011729, 3.972619, 9.564636], [7.329331, 1.782823, 8.271516], [7.30341, 4.483474, 7.084857], [0.01198, 2.253048, 5.710479], [-0.001326, 5.598069, 15.905955], [0.001105, 8.219675, 17.038385], [7.296517, 6.039518, 18.371841], [7.301009, 8.66824, 19.546163], [1.459867, 6.17561, 0.647321], [1.467309, 8.836649, 1.81861], [0.014157, 6.677021, 3.154042], [0.018155, 9.305072, 4.308631], [7.295996, 7.825141, 14.541996], [0.017265, 5.641408, 13.166965], [0.012753, 8.28326, 12.054374], [7.302766, 6.143537, 10.703694], [1.461739, 8.776479, 9.561171], [0.010595, 6.653679, 8.201765], [0.005374, 9.275556, 7.06385], [1.465088, 7.096347, 5.677806], [4.382535, 2.590845, 4.710809]]}, "relaxed_by_dft_angstrom": {"symbols": ["Au", "Au", "Au", "Au", "Au", "Au", "Au", "Au", "Au", "Au", "Au", "Au", "Au", "Au", "Au", "Au", "Au", "Au", "Au", "Au", "Au", "Au", "Au", "Au", "Au", "Au", "Au", "Au", "Au", "Au", "Au", "Au", "Au", "Au", "Au", "Au", "Au", "Au", "Au", "Au", "Au", "Au", "Au", "Au", "Au", "Au", "Au", "Au", "Au", "Au", "Au", "Au", "Au", "Au", "Au", "Au", "Au", "Au", "Au", "Au", "Au", "Au", "Au", "Au", "Au", "Au", "Au", "Au", "Au", "Au", "Au", "Au", "Au", "Au", "Au", "Au", "Au", "Au", "Au", "Au", "Au", "Au", "Au", "Au", "Au", "Au", "Au", "Au", "Au", "Au", "Au", "Au", "Au", "Au", "Au", "Au", "N"], "cell": [[8.748961, 0.0, 0.0], [0.0, 9.672341, 0.0], [-1.45816, 0.322411, 20.203903]], "positions": [[1.467969, 0.772476, 15.898193], [1.464566, 3.401483, 17.048139], [-0.002026, 1.212561, 18.338665], [0.003072, 3.857575, 19.553415], [2.890026, 1.324918, 0.547256], [2.920809, 3.986672, 1.841292], [1.453418, 1.811981, 3.142159], [1.455012, 4.457859, 4.314496], [0.011214, 3.011675, 14.535], [1.46769, 0.822977, 13.167389], [1.474944, 3.471771, 12.042286], [0.012844, 1.309052, 10.728211], [2.920676, 3.94216, 9.545548], [1.443398, 1.765898, 8.274841], [1.464132, 4.458182, 7.073102], [2.731337, 2.155312, 5.865656], [2.926324, 5.604361, 15.904985], [2.926373, 8.229069, 17.036739], [1.466656, 6.039418, 18.368817], [1.459489, 8.657846, 19.524999], [4.383633, 6.159158, 0.640242], [4.384295, 8.770002, 1.77449], [2.893709, 6.697366, 3.130902], [2.895819, 9.293959, 4.307263], [1.469121, 7.835558, 14.54404], [2.928563, 5.660683, 13.163673], [2.927154, 8.297891, 12.04462], [1.470462, 6.146812, 10.70168], [4.385817, 8.775378, 9.563218], [2.921411, 6.631335, 8.212442], [2.927003, 9.231847, 7.090194], [4.385149, 7.164009, 5.670777], [4.389495, 0.769275, 15.895914], [4.383202, 3.399614, 17.055249], [2.926785, 1.201099, 18.336205], [2.923014, 3.838235, 19.557615], [5.877093, 1.325647, 0.553465], [5.846264, 3.985414, 1.83956], [4.377426, 1.674263, 2.8689], [4.385584, 4.679109, 4.328146], [2.928222, 3.004383, 14.546441], [4.382259, 0.824304, 13.16568], [4.384049, 3.471635, 12.038458], [2.929072, 1.304205, 10.71909], [5.850454, 3.938245, 9.546774], [4.383484, 1.774262, 8.247322], [4.386766, 4.473277, 7.127003], [6.039079, 2.152734, 5.881779], [5.838481, 5.60903, 15.903707], [5.846568, 8.233627, 17.041856], [4.382103, 6.040435, 18.367934], [4.391223, 8.659465, 19.525168], [7.302465, 6.184333, 0.650366], [7.305948, 8.841991, 1.818657], [5.876024, 6.698452, 3.133827], [5.866701, 9.296007, 4.306216], [4.384919, 7.837358, 14.538029], [5.841996, 5.657475, 13.161631], [5.842968, 8.298384, 12.044479], [4.386213, 6.137364, 10.695313], [7.306874, 8.778333, 9.561547], [5.851107, 6.631512, 8.21194], [5.848588, 9.229399, 7.089458], [7.306878, 7.067643, 5.679321], [7.29999, 0.779074, 15.896328], [7.300827, 3.411585, 17.041437], [5.853168, 1.213169, 18.344035], [5.846779, 3.858262, 19.55368], [0.00921, 1.358882, 0.62679], [0.008547, 3.98873, 1.848881], [7.309145, 1.813464, 3.146397], [7.315036, 4.455488, 4.315491], [5.838676, 3.005493, 14.541708], [7.298791, 0.82328, 13.164289], [7.297168, 3.470138, 12.043519], [5.839048, 1.303637, 10.717246], [0.012015, 3.964165, 9.557459], [7.334069, 1.765089, 8.279737], [7.307603, 4.458183, 7.074003], [0.011524, 2.221363, 5.703825], [0.008136, 5.612376, 15.905888], [0.00455, 8.233793, 17.040381], [7.29761, 6.053119, 18.373975], [7.300017, 8.679252, 19.548748], [1.462733, 6.183313, 0.650619], [1.462987, 8.84177, 1.818101], [0.010325, 6.665469, 3.156421], [0.007673, 9.284514, 4.31075], [7.298741, 7.836908, 14.538764], [0.010688, 5.657751, 13.163456], [0.009649, 8.297219, 12.054349], [7.300363, 6.144807, 10.699046], [1.464517, 8.777984, 9.561588], [0.012037, 6.63636, 8.205755], [0.012257, 9.253207, 7.067618], [1.464843, 7.069669, 5.679309], [4.39197, 2.621816, 4.715093]]}}, {"cell": "Σ11(113) tilt boundary with one N", "site": "in place of one Au, 1.9 Å from site 3, with like sites only 2.92 Å apart, 4 neighbours at 2.06–2.11 Å and the next at 3.40", "energy_from_the_grain_eV": -0.221, "k_mesh": [4, 4, 2], "energy_eV": -1250912.7466613192, "stress_GPa": [[1.2583, 0.1139, -0.0071], [0.1139, 0.5398, -0.0969], [-0.0071, -0.0969, 0.3499]], "total_site_moment_bohr_magnetons": 0.0, "start_made_by": "relaxation in the learned potential PET-OMat", "start_angstrom": {"symbols": ["Au", "Au", "Au", "Au", "Au", "Au", "Au", "Au", "Au", "Au", "Au", "Au", "Au", "Au", "Au", "Au", "Au", "Au", "Au", "Au", "Au", "Au", "Au", "Au", "Au", "Au", "Au", "Au", "Au", "Au", "Au", "Au", "Au", "Au", "Au", "Au", "Au", "Au", "Au", "Au", "Au", "Au", "Au", "Au", "Au", "Au", "Au", "Au", "Au", "Au", "Au", "Au", "Au", "Au", "Au", "Au", "Au", "Au", "Au", "Au", "Au", "Au", "Au", "Au", "Au", "Au", "Au", "Au", "Au", "Au", "Au", "N", "Au", "Au", "Au", "Au", "Au", "Au", "Au", "Au", "Au", "Au", "Au", "Au", "Au", "Au", "Au", "Au", "Au", "Au", "Au", "Au", "Au", "Au", "Au", "Au"], "cell": [[8.748961, 0.0, 0.0], [0.0, 9.672341, 0.0], [-1.45816, 0.322411, 20.203903]], "positions": [[1.469113, 0.808966, 15.907634], [1.469616, 3.435217, 17.040365], [0.016995, 1.240581, 18.377071], [0.025366, 3.862576, 19.578272], [2.93851, 1.378444, 0.642835], [2.946746, 3.999724, 1.859709], [1.486472, 1.804063, 3.155754], [1.526285, 4.423022, 4.312086], [0.018551, 3.034192, 14.529642], [1.482408, 0.844578, 13.161961], [1.4927, 3.480497, 12.020312], [0.027424, 1.317399, 10.678565], [2.942225, 3.957421, 9.518746], [1.480155, 1.782618, 8.199035], [1.511849, 4.407071, 7.062348], [2.936741, 2.199809, 5.68014], [2.922332, 5.647021, 15.902697], [2.931406, 8.268605, 17.055232], [1.473191, 6.064713, 18.387096], [1.473877, 8.68816, 19.553233], [4.398892, 6.180319, 0.654265], [4.382293, 8.837155, 1.806154], [2.917734, 6.671821, 3.140728], [2.928621, 9.283674, 4.302755], [1.475901, 7.865976, 14.541507], [2.948823, 5.66914, 13.152067], [2.934233, 8.305812, 12.043396], [1.457579, 6.124795, 10.668587], [4.377839, 8.79394, 9.576406], [2.907711, 6.650523, 8.219909], [2.912489, 9.266374, 7.075472], [4.331945, 7.134343, 5.682016], [4.388296, 0.810345, 15.906765], [4.390095, 3.437844, 17.061628], [2.938089, 1.238724, 18.37917], [2.936472, 3.863297, 19.561379], [5.86123, 1.35835, 0.667953], [5.90487, 3.978943, 1.875688], [4.40849, 1.808951, 3.158991], [4.416876, 4.506644, 4.230964], [2.940954, 3.025434, 14.550897], [4.406341, 0.839627, 13.159506], [4.404802, 3.477329, 12.034813], [2.942169, 1.337948, 10.700356], [5.901534, 3.935961, 9.503883], [4.400955, 1.786219, 8.197849], [4.401081, 4.488927, 7.148391], [5.887358, 1.988682, 5.678923], [5.83984, 5.64364, 15.90559], [5.847719, 8.269789, 17.050745], [4.395939, 6.071559, 18.381756], [4.398741, 8.693753, 19.558652], [7.320295, 6.157238, 0.671141], [7.321165, 8.789151, 1.824171], [5.86868, 6.642531, 3.141887], [5.840732, 9.254998, 4.272798], [4.390652, 7.862655, 14.540862], [5.871713, 5.673024, 13.156035], [5.858554, 8.308746, 12.037914], [4.40171, 6.132975, 10.688533], [7.318031, 8.748047, 9.556438], [5.861016, 6.622023, 8.213351], [5.826004, 9.242573, 7.10424], [7.234769, 7.240988, 5.68111], [7.302412, 0.813363, 15.904565], [7.307765, 3.435486, 17.060676], [5.851068, 1.237474, 18.382972], [5.860247, 3.850152, 19.574466], [0.023951, 1.354751, 0.665188], [-0.008653, 3.971417, 1.918131], [7.337346, 1.825698, 3.167984], [5.863994, 4.072282, 5.687791], [5.853693, 3.033558, 14.540936], [7.316638, 0.842962, 13.155967], [7.326305, 3.470415, 12.020171], [5.867153, 1.314101, 10.67493], [-0.010264, 3.933034, 9.456921], [7.331247, 1.807258, 8.186335], [7.841551, 4.564519, 5.689437], [0.057942, 2.007301, 5.678798], [0.007729, 5.646608, 15.907881], [0.014582, 8.26888, 17.052721], [7.308015, 6.067755, 18.384388], [7.309631, 8.691781, 19.555939], [1.456883, 6.169549, 0.678917], [1.482369, 8.814392, 1.816322], [-0.043037, 6.547002, 3.224392], [0.044541, 9.21527, 4.271381], [7.308624, 7.867132, 14.54259], [0.034617, 5.672659, 13.158124], [0.019947, 8.310586, 12.039394], [7.322931, 6.113037, 10.672366], [1.477808, 8.774145, 9.567029], [-0.052259, 6.52388, 8.132562], [0.028854, 9.200968, 7.10683], [1.451763, 7.042692, 5.681575]]}, "relaxed_by_dft_angstrom": {"symbols": ["Au", "Au", "Au", "Au", "Au", "Au", "Au", "Au", "Au", "Au", "Au", "Au", "Au", "Au", "Au", "Au", "Au", "Au", "Au", "Au", "Au", "Au", "Au", "Au", "Au", "Au", "Au", "Au", "Au", "Au", "Au", "Au", "Au", "Au", "Au", "Au", "Au", "Au", "Au", "Au", "Au", "Au", "Au", "Au", "Au", "Au", "Au", "Au", "Au", "Au", "Au", "Au", "Au", "Au", "Au", "Au", "Au", "Au", "Au", "Au", "Au", "Au", "Au", "Au", "Au", "Au", "Au", "Au", "Au", "Au", "Au", "N", "Au", "Au", "Au", "Au", "Au", "Au", "Au", "Au", "Au", "Au", "Au", "Au", "Au", "Au", "Au", "Au", "Au", "Au", "Au", "Au", "Au", "Au", "Au", "Au"], "cell": [[8.748961, 0.0, 0.0], [0.0, 9.672341, 0.0], [-1.45816, 0.322411, 20.203903]], "positions": [[1.473718, 0.812142, 15.90637], [1.475649, 3.433487, 17.048957], [0.016761, 1.242119, 18.379816], [0.022981, 3.866441, 19.576946], [2.936344, 1.379221, 0.658318], [2.94485, 3.998781, 1.860972], [1.480156, 1.804367, 3.162399], [1.525596, 4.420458, 4.312002], [0.018404, 3.0338, 14.526579], [1.478126, 0.842142, 13.159269], [1.486076, 3.481503, 12.020599], [0.01858, 1.325162, 10.676868], [2.94473, 3.95344, 9.518698], [1.479287, 1.77707, 8.200734], [1.521842, 4.39565, 7.066921], [2.931666, 2.161255, 5.682395], [2.93073, 5.647816, 15.910936], [2.934363, 8.274587, 17.055826], [1.476718, 6.068531, 18.384951], [1.472134, 8.694399, 19.559618], [4.401335, 6.182179, 0.658543], [4.381699, 8.832602, 1.815189], [2.91565, 6.669404, 3.133751], [2.917962, 9.262907, 4.301057], [1.478574, 7.863831, 14.54064], [2.942441, 5.672625, 13.160322], [2.935389, 8.307407, 12.037039], [1.463295, 6.128269, 10.68259], [4.385378, 8.788178, 9.566172], [2.908293, 6.647902, 8.226777], [2.918417, 9.246773, 7.076707], [4.333263, 7.119012, 5.681648], [4.395235, 0.81453, 15.906722], [4.389528, 3.437885, 17.068716], [2.934891, 1.239323, 18.38453], [2.937138, 3.866095, 19.577605], [5.856202, 1.365571, 0.671821], [5.911195, 3.985875, 1.892925], [4.404083, 1.80545, 3.171544], [4.402262, 4.495885, 4.230097], [2.940238, 3.026912, 14.545773], [4.401175, 0.840525, 13.154308], [4.400292, 3.483265, 12.022534], [2.938838, 1.332082, 10.690626], [5.905488, 3.948977, 9.478439], [4.404537, 1.78548, 8.185947], [4.391048, 4.485395, 7.14194], [5.899531, 1.972282, 5.678679], [5.846992, 5.639447, 15.90844], [5.847989, 8.271061, 17.052175], [4.394127, 6.073999, 18.382392], [4.394341, 8.697473, 19.562922], [7.318306, 6.171985, 0.663671], [7.315462, 8.799638, 1.82828], [5.87948, 6.625809, 3.149264], [5.829528, 9.243306, 4.271514], [4.395351, 7.86342, 14.541974], [5.865264, 5.674663, 13.157276], [5.857177, 8.311275, 12.036063], [4.403028, 6.134444, 10.687487], [7.314835, 8.755368, 9.550091], [5.876177, 6.609093, 8.205122], [5.83039, 9.234107, 7.09964], [7.234764, 7.228293, 5.676753], [7.307165, 0.810889, 15.901509], [7.309809, 3.432983, 17.061163], [5.848942, 1.242864, 18.383506], [5.859394, 3.862382, 19.581543], [0.018271, 1.369776, 0.666448], [-0.005554, 3.988315, 1.920544], [7.334493, 1.826961, 3.174313], [5.872117, 4.082186, 5.691723], [5.852338, 3.038884, 14.536839], [7.31072, 0.848088, 13.149694], [7.317952, 3.481997, 12.009424], [5.858051, 1.325291, 10.669218], [-0.007639, 3.948022, 9.45604], [7.333592, 1.808545, 8.180631], [7.872165, 4.582772, 5.67995], [0.05968, 1.989438, 5.683452], [0.015276, 5.643021, 15.910107], [0.019051, 8.27121, 17.054589], [7.308515, 6.074474, 18.379526], [7.304856, 8.701031, 19.554865], [1.463108, 6.17861, 0.66441], [1.46964, 8.820664, 1.81576], [-0.039981, 6.547071, 3.208404], [0.035801, 9.206483, 4.27269], [7.310107, 7.866258, 14.543382], [0.024788, 5.674202, 13.162368], [0.017949, 8.313236, 12.040008], [7.320771, 6.125267, 10.675975], [1.468928, 8.7738, 9.565358], [-0.046201, 6.518668, 8.141265], [0.034864, 9.191677, 7.104681], [1.452319, 7.028135, 5.68179]]}}, {"cell": "clean Σ5(100) twist boundary", "k_mesh": [4, 4, 2], "energy_eV": -1316346.947718376, "stress_GPa": [[1.8846, -0.038, -0.0541], [-0.038, 1.7833, 0.018], [-0.0541, 0.018, 0.1908]], "total_site_moment_bohr_magnetons": 0.0, "start_made_by": "relaxation in the learned potential PET-OMat", "start_angstrom": {"symbols": ["Au", "Au", "Au", "Au", "Au", "Au", "Au", "Au", "Au", "Au", "Au", "Au", "Au", "Au", "Au", "Au", "Au", "Au", "Au", "Au", "Au", "Au", "Au", "Au", "Au", "Au", "Au", "Au", "Au", "Au", "Au", "Au", "Au", "Au", "Au", "Au", "Au", "Au", "Au", "Au", "Au", "Au", "Au", "Au", "Au", "Au", "Au", "Au", "Au", "Au", "Au", "Au", "Au", "Au", "Au", "Au", "Au", "Au", "Au", "Au", "Au", "Au", "Au", "Au", "Au", "Au", "Au", "Au", "Au", "Au", "Au", "Au", "Au", "Au", "Au", "Au", "Au", "Au", "Au", "Au", "Au", "Au", "Au", "Au", "Au", "Au", "Au", "Au", "Au", "Au", "Au", "Au", "Au", "Au", "Au", "Au", "Au", "Au", "Au", "Au"], "cell": [[8.748961, -2.91632, 0.0], [2.91632, 8.748961, 0.0], [1.749792, -0.583264, 21.268301]], "positions": [[10.52832, 2.248546, 17.20622], [4.685574, 2.324675, 16.860195], [4.673985, 5.31329, 17.206249], [7.675675, 2.337467, 17.205697], [10.43812, -0.601266, 17.205359], [11.928068, 3.802462, 19.191777], [6.127068, 3.735578, 19.197805], [9.05504, 0.870618, 19.289798], [3.24663, 0.924336, 19.188972], [3.276237, 3.7679, 19.193999], [0.018773, 0.001207, 0.010574], [10.527249, -0.582976, 21.277035], [10.520151, 2.338549, 21.267928], [2.93247, 2.913242, 0.02152], [2.925372, 5.834768, 0.012413], [1.524553, 1.449329, 2.097671], [10.176384, 1.483891, 2.09545], [10.205991, 4.327455, 2.100476], [4.397581, 4.381173, 1.99965], [7.325553, 1.516214, 2.091643], [2.9243, 3.003246, 4.083229], [3.014501, 5.853057, 4.08409], [5.776946, 2.914324, 4.083752], [8.778636, -0.061499, 4.0832], [8.767047, 2.927117, 4.429254], [2.695462, 1.97962, 14.71824], [10.855504, 3.252784, 14.71735], [4.333188, 4.31359, 14.71738], [6.668658, 2.67314, 14.717902], [9.053063, 0.868845, 15.063404], [4.685056, 2.32728, 12.633801], [4.145741, 6.396571, 12.731822], [9.364015, -1.114792, 12.734627], [8.74641, 2.862464, 12.725794], [11.046468, 1.177823, 12.729601], [9.642631, -3.206745, 10.644724], [9.058894, 0.871101, 10.633778], [2.635133, 2.047729, 10.646564], [10.817488, 3.204062, 10.642885], [4.393726, 4.380691, 10.655671], [8.767564, 2.924512, 8.655648], [2.406153, 4.073968, 8.559848], [4.706211, 2.389328, 8.563655], [4.088606, 6.366584, 8.554822], [9.30688, -1.14478, 8.557627], [10.757159, 3.272172, 6.571209], [4.399557, 4.382946, 6.226045], [6.783963, 2.578652, 6.571547], [9.119432, 0.938202, 6.572069], [2.597117, 1.999008, 6.572098], [4.695679, -0.667775, 17.20622], [10.518215, 5.240995, 16.860195], [7.590305, -0.519351, 17.206249], [1.843034, -0.578853, 17.205697], [7.521799, 5.231375, 17.205359], [6.095427, 0.886142, 19.191777], [9.043388, -2.097063, 19.197805], [6.138719, 6.703259, 19.289798], [9.079271, 3.840657, 19.188972], [9.108878, 6.684221, 19.193999], [5.851414, 2.917528, 0.010574], [7.610928, 5.249665, 21.277035], [4.68751, -0.577771, 21.267928], [8.765111, 5.829563, 0.02152], [5.841692, 0.002127, 0.012413], [7.357194, 4.36565, 2.097671], [4.343743, -1.432429, 2.09545], [4.37335, 1.411135, 2.100476], [7.313901, -1.451468, 1.99965], [4.409232, 7.348855, 2.091643], [8.756941, 5.919566, 4.083229], [5.930821, 0.020416, 4.08409], [11.609587, 5.830644, 4.083752], [5.862316, 5.771142, 4.0832], [2.934406, 0.010796, 4.429254], [8.528103, 4.89594, 14.71824], [5.022863, 0.336463, 14.71735], [7.249509, -1.519051, 14.71738], [9.584978, -3.159501, 14.717902], [6.136743, 6.701486, 15.063404], [10.517697, 5.2436, 12.633801], [7.062061, 0.56393, 12.731822], [6.447695, 4.717849, 12.734627], [2.913769, -0.053857, 12.725794], [5.213827, -1.738497, 12.729601], [6.72631, 2.625896, 10.644724], [6.142574, 6.703742, 10.633778], [8.467774, 4.96405, 10.646564], [4.984847, 0.287742, 10.642885], [7.310047, -1.45195, 10.655671], [2.934923, 0.008191, 8.655648], [5.322473, -1.758673, 8.559848], [10.538852, 5.305648, 8.563655], [7.004926, 0.533943, 8.554822], [6.39056, 4.687861, 8.557627], [4.924518, 0.355851, 6.571209], [7.315878, -1.449695, 6.226045], [3.867642, 8.411293, 6.571547], [6.203112, 6.770843, 6.572069], [8.429758, 4.915328, 6.572098]]}, "relaxed_by_dft_angstrom": {"symbols": ["Au", "Au", "Au", "Au", "Au", "Au", "Au", "Au", "Au", "Au", "Au", "Au", "Au", "Au", "Au", "Au", "Au", "Au", "Au", "Au", "Au", "Au", "Au", "Au", "Au", "Au", "Au", "Au", "Au", "Au", "Au", "Au", "Au", "Au", "Au", "Au", "Au", "Au", "Au", "Au", "Au", "Au", "Au", "Au", "Au", "Au", "Au", "Au", "Au", "Au", "Au", "Au", "Au", "Au", "Au", "Au", "Au", "Au", "Au", "Au", "Au", "Au", "Au", "Au", "Au", "Au", "Au", "Au", "Au", "Au", "Au", "Au", "Au", "Au", "Au", "Au", "Au", "Au", "Au", "Au", "Au", "Au", "Au", "Au", "Au", "Au", "Au", "Au", "Au", "Au", "Au", "Au", "Au", "Au", "Au", "Au", "Au", "Au", "Au", "Au"], "cell": [[8.748961, -2.91632, 0.0], [2.91632, 8.748961, 0.0], [1.749792, -0.583264, 21.268301]], "positions": [[10.526207, 2.264002, 17.208182], [4.684093, 2.327112, 16.847706], [4.674184, 5.304876, 17.207951], [7.659124, 2.337966, 17.210229], [10.451172, -0.59909, 17.207412], [11.932421, 3.810074, 19.191038], [6.125629, 3.748337, 19.205041], [9.05925, 0.8701, 19.289341], [3.245659, 0.915497, 19.188831], [3.271506, 3.769402, 19.191925], [0.018774, 0.001207, 0.010574], [10.532606, -0.584734, 21.27878], [10.524332, 2.340078, 21.271041], [2.928289, 2.911713, 0.018408], [2.920015, 5.836526, 0.010669], [1.5202, 1.441717, 2.098411], [10.181115, 1.48239, 2.097524], [10.206961, 4.336295, 2.100617], [4.393371, 4.381691, 2.000107], [7.326992, 1.503454, 2.084407], [2.926414, 2.98779, 4.081267], [3.001449, 5.850881, 4.082037], [5.793497, 2.913825, 4.07922], [8.778437, -0.053084, 4.081498], [8.768527, 2.92468, 4.441743], [2.686326, 1.989192, 14.716188], [10.850295, 3.246172, 14.715649], [4.344153, 4.324686, 14.715418], [6.682198, 2.663608, 14.71337], [9.05571, 0.869907, 15.075893], [4.681378, 2.329391, 12.634258], [4.146825, 6.405272, 12.732562], [9.359488, -1.122446, 12.734768], [8.755216, 2.871808, 12.718558], [11.051153, 1.176186, 12.731675], [9.642631, -3.206745, 10.644724], [9.061322, 0.867369, 10.63689], [2.629792, 2.049537, 10.64482], [10.822828, 3.202255, 10.644629], [4.391299, 4.384423, 10.652558], [8.771243, 2.922401, 8.655191], [2.401467, 4.075605, 8.557774], [4.697404, 2.379983, 8.570891], [4.093133, 6.374237, 8.554681], [9.305796, -1.153481, 8.556887], [10.766295, 3.262599, 6.573261], [4.396911, 4.381885, 6.213555], [6.770423, 2.588183, 6.576078], [9.108468, 0.927105, 6.574031], [2.602325, 2.005619, 6.5738], [4.693566, -0.652319, 17.208182], [10.516734, 5.243432, 16.847706], [7.590505, -0.527765, 17.207951], [1.826484, -0.578354, 17.210229], [7.534852, 5.233551, 17.207412], [6.09978, 0.893754, 19.191038], [9.041949, -2.084303, 19.205041], [6.142929, 6.702741, 19.289341], [9.0783, 3.831817, 19.188831], [9.104147, 6.685722, 19.191925], [5.851414, 2.917528, 0.010574], [7.616285, 5.247906, 21.27878], [4.691691, -0.576242, 21.271041], [8.760929, 5.828033, 0.018408], [5.836336, 0.003885, 0.010669], [7.352841, 4.358038, 2.098411], [4.348474, -1.433931, 2.097524], [4.374321, 1.419974, 2.100617], [7.309692, -1.450949, 2.000107], [4.410671, 7.336095, 2.084407], [8.759055, 5.90411, 4.081267], [5.917769, 0.018241, 4.082037], [11.626137, 5.830146, 4.07922], [5.862116, 5.779556, 4.081498], [2.935887, 0.008359, 4.441743], [8.518966, 4.905513, 14.716188], [5.017655, 0.329852, 14.715649], [7.260473, -1.507954, 14.715418], [9.598518, -3.169032, 14.71337], [6.139389, 6.702547, 15.075893], [10.514018, 5.245711, 12.634258], [7.063145, 0.572632, 12.732562], [6.443167, 4.710195, 12.734768], [2.922576, -0.044512, 12.718558], [5.218513, -1.740134, 12.731675], [6.72631, 2.625896, 10.644724], [6.145001, 6.700009, 10.63689], [8.462433, 4.965857, 10.64482], [4.990188, 0.285934, 10.644629], [7.307619, -1.448218, 10.652558], [2.938603, 0.00608, 8.655191], [5.317788, -1.757035, 8.557774], [10.530045, 5.296304, 8.570891], [7.009453, 0.541597, 8.554681], [6.389475, 4.67916, 8.556887], [4.933654, 0.346279, 6.573261], [7.313232, -1.450756, 6.213555], [3.854103, 8.420824, 6.576078], [6.192147, 6.759746, 6.574031], [8.434966, 4.92194, 6.5738]]}}, {"cell": "Σ5(100) twist boundary with one N", "site": "interstitial, 4 neighbours at 2.10–2.12 Å and the next at 3.26", "energy_from_the_grain_eV": -0.647, "k_mesh": [4, 4, 2], "energy_eV": -1316728.5028969212, "stress_GPa": [[0.9336, 0.0547, -0.1596], [0.0547, 0.9109, -0.091], [-0.1596, -0.091, -0.4838]], "total_site_moment_bohr_magnetons": 0.0, "start_made_by": "relaxation in the learned potential PET-OMat", "start_angstrom": {"symbols": ["Au", "Au", "Au", "Au", "Au", "Au", "Au", "Au", "Au", "Au", "Au", "Au", "Au", "Au", "Au", "Au", "Au", "Au", "Au", "Au", "Au", "Au", "Au", "Au", "Au", "Au", "Au", "Au", "Au", "Au", "Au", "Au", "Au", "Au", "Au", "Au", "Au", "Au", "Au", "Au", "Au", "Au", "Au", "Au", "Au", "Au", "Au", "Au", "Au", "Au", "Au", "Au", "Au", "Au", "Au", "Au", "Au", "Au", "Au", "Au", "Au", "Au", "Au", "Au", "Au", "Au", "Au", "Au", "Au", "Au", "Au", "Au", "Au", "Au", "Au", "Au", "Au", "Au", "Au", "Au", "Au", "Au", "Au", "Au", "Au", "Au", "Au", "Au", "Au", "Au", "Au", "Au", "Au", "Au", "Au", "Au", "Au", "Au", "Au", "Au", "N"], "cell": [[8.748961, -2.91632, 0.0], [2.91632, 8.748961, 0.0], [1.749792, -0.583264, 21.268301]], "positions": [[10.476563, 2.224767, 17.201072], [4.678288, 2.316976, 16.854944], [4.623637, 5.26522, 17.207806], [7.618827, 2.285448, 17.228251], [10.39868, -0.656604, 17.185837], [11.869763, 3.741607, 19.182278], [6.068556, 3.70845, 19.2019], [9.01469, 0.820159, 19.285976], [3.19375, 0.87203, 19.170283], [3.21471, 3.710816, 19.175842], [-0.040408, -0.084799, -0.024028], [10.471101, -0.686487, 21.232807], [10.453917, 2.267526, 21.276305], [2.86693, 2.861674, 0.01977], [2.846668, 5.766303, 0.005007], [1.400092, 1.372707, 2.096188], [10.097983, 1.403396, 2.067729], [10.166915, 4.265872, 2.08996], [4.31147, 4.312312, 2.0493], [7.200006, 1.254715, 1.95986], [2.646123, 2.975608, 4.144999], [2.986068, 5.782156, 4.092766], [5.381442, 2.795203, 4.343377], [8.604998, -0.133606, 4.090566], [8.946538, 2.928869, 4.622585], [2.741877, 2.012821, 14.729998], [10.907692, 3.259967, 14.742918], [4.397441, 4.334536, 14.698443], [6.735047, 2.706439, 14.722215], [9.07427, 0.873674, 15.073665], [4.750369, 2.344921, 12.652504], [4.196078, 6.439147, 12.745056], [9.435622, -1.096639, 12.743287], [8.824602, 2.90504, 12.736394], [11.111004, 1.20899, 12.739296], [9.721623, -3.164957, 10.67447], [9.144675, 0.902922, 10.66011], [2.722604, 2.078656, 10.673685], [10.890977, 3.246393, 10.653507], [4.463115, 4.426731, 10.680428], [8.862788, 2.947551, 8.662625], [2.48145, 4.129219, 8.589626], [4.812569, 2.406858, 8.65133], [4.165145, 6.45434, 8.578327], [9.439375, -1.110887, 8.592955], [10.842816, 3.354259, 6.607707], [4.426389, 4.523397, 6.348105], [6.864119, 2.662518, 6.656364], [9.238051, 0.868643, 6.55776], [2.825559, 2.041593, 6.644731], [4.644691, -0.685086, 17.196698], [10.501543, 5.224596, 16.852781], [7.539183, -0.552892, 17.211787], [1.79244, -0.64445, 17.215887], [7.491581, 5.177285, 17.190292], [6.038107, 0.84997, 19.187163], [8.982742, -2.154864, 19.169901], [6.100354, 6.642893, 19.277858], [9.01226, 3.773315, 19.197049], [9.041028, 6.630928, 19.164055], [5.764483, 2.858869, 0.014776], [7.526664, 5.199922, 21.265795], [4.612323, -0.611039, 21.253527], [8.693309, 5.756642, -0.023382], [5.756338, -0.077379, -0.045749], [7.245838, 4.407913, 2.025839], [4.275437, -1.474079, 2.040407], [4.24112, 1.385842, 2.114582], [7.240566, -1.593995, 1.980613], [4.349087, 7.275008, 2.071424], [8.720872, 5.822229, 4.074705], [5.741201, -0.123143, 4.042751], [11.583354, 5.726215, 4.128908], [5.808674, 5.789099, 4.099978], [2.8718, 0.03538, 4.436753], [8.56788, 4.938362, 14.727308], [5.092901, 0.348791, 14.745328], [7.32356, -1.49936, 14.707747], [9.645398, -3.139534, 14.715861], [6.154175, 6.699388, 15.072302], [10.565723, 5.263931, 12.646415], [7.138311, 0.606621, 12.760848], [6.509419, 4.745832, 12.743388], [2.997622, -0.024051, 12.751221], [5.284451, -1.707845, 12.742683], [6.81846, 2.670431, 10.675244], [6.211946, 6.743297, 10.665794], [8.534015, 5.006743, 10.6487], [5.08924, 0.320071, 10.676878], [7.392639, -1.409302, 10.67933], [3.038322, 0.034134, 8.677941], [5.384573, -1.685402, 8.597042], [10.613847, 5.367688, 8.60496], [7.1487, 0.571261, 8.577226], [6.454902, 4.749852, 8.594908], [5.096329, 0.394016, 6.602833], [7.335379, -1.443515, 6.243846], [3.936817, 8.534561, 6.603239], [6.275497, 6.835861, 6.551582], [8.496254, 5.010827, 6.645422], [7.241059, 2.80851, 3.400399]]}, "relaxed_by_dft_angstrom": {"symbols": ["Au", "Au", "Au", "Au", "Au", "Au", "Au", "Au", "Au", "Au", "Au", "Au", "Au", "Au", "Au", "Au", "Au", "Au", "Au", "Au", "Au", "Au", "Au", "Au", "Au", "Au", "Au", "Au", "Au", "Au", "Au", "Au", "Au", "Au", "Au", "Au", "Au", "Au", "Au", "Au", "Au", "Au", "Au", "Au", "Au", "Au", "Au", "Au", "Au", "Au", "Au", "Au", "Au", "Au", "Au", "Au", "Au", "Au", "Au", "Au", "Au", "Au", "Au", "Au", "Au", "Au", "Au", "Au", "Au", "Au", "Au", "Au", "Au", "Au", "Au", "Au", "Au", "Au", "Au", "Au", "Au", "Au", "Au", "Au", "Au", "Au", "Au", "Au", "Au", "Au", "Au", "Au", "Au", "Au", "Au", "Au", "Au", "Au", "Au", "Au", "N"], "cell": [[8.748961, -2.91632, 0.0], [2.91632, 8.748961, 0.0], [1.749792, -0.583264, 21.268301]], "positions": [[10.478515, 2.222745, 17.205139], [4.678291, 2.315081, 16.854885], [4.615237, 5.26912, 17.211111], [7.618441, 2.282153, 17.222113], [10.404684, -0.65374, 17.186149], [11.873373, 3.742225, 19.190294], [6.066915, 3.700648, 19.191146], [9.012301, 0.820557, 19.283536], [3.195111, 0.87218, 19.171631], [3.211529, 3.713771, 19.186543], [-0.042393, -0.078962, -0.021188], [10.468389, -0.680381, 21.232533], [10.454272, 2.280144, 21.273067], [2.869316, 2.860365, 0.021469], [2.858869, 5.767386, 0.013336], [1.407057, 1.375162, 2.088631], [10.103702, 1.413549, 2.070447], [10.16713, 4.263221, 2.097145], [4.321178, 4.308741, 2.043678], [7.218721, 1.275293, 1.96532], [2.645805, 2.966701, 4.133658], [3.008449, 5.780764, 4.093354], [5.355139, 2.801696, 4.34225], [8.61053, -0.134877, 4.085649], [8.95573, 2.932073, 4.638531], [2.744878, 2.016317, 14.726521], [10.909309, 3.259863, 14.745102], [4.40363, 4.3345, 14.703458], [6.739061, 2.707804, 14.716856], [9.07628, 0.876701, 15.07613], [4.755338, 2.351079, 12.645996], [4.204426, 6.439757, 12.753955], [9.433676, -1.090312, 12.74341], [8.828237, 2.904003, 12.736629], [11.117032, 1.209433, 12.741917], [9.72559, -3.168792, 10.681824], [9.143602, 0.905051, 10.658779], [2.715868, 2.082853, 10.672889], [10.88906, 3.241951, 10.66031], [4.461858, 4.429906, 10.682273], [8.858379, 2.94351, 8.653493], [2.472118, 4.123401, 8.585816], [4.793565, 2.414804, 8.63606], [4.164103, 6.448358, 8.587383], [9.41964, -1.120369, 8.598932], [10.843332, 3.352184, 6.604113], [4.424006, 4.514444, 6.37063], [6.859247, 2.651875, 6.647909], [9.218107, 0.857754, 6.565903], [2.782239, 2.022394, 6.632281], [4.644709, -0.684233, 17.19361], [10.500109, 5.225388, 16.852055], [7.54306, -0.554955, 17.210117], [1.794708, -0.637473, 17.215916], [7.4823, 5.174646, 17.17978], [6.040618, 0.845694, 19.188555], [8.980049, -2.155626, 19.161124], [6.094313, 6.643626, 19.272225], [9.016097, 3.779916, 19.179095], [9.034939, 6.6317, 19.155969], [5.773447, 2.861929, 0.007578], [7.531913, 5.199857, 21.254252], [4.614097, -0.617126, 21.249906], [8.695625, 5.764612, -0.023748], [5.757804, -0.077222, -0.042121], [7.249805, 4.420937, 2.027369], [4.275199, -1.470782, 2.052214], [4.253223, 1.377747, 2.107686], [7.239494, -1.585335, 1.980296], [4.354041, 7.277499, 2.073705], [8.728076, 5.841692, 4.079341], [5.764584, -0.10301, 4.049618], [11.584349, 5.732581, 4.124873], [5.81946, 5.774661, 4.113989], [2.873541, 0.01351, 4.439517], [8.572706, 4.93863, 14.721366], [5.094126, 0.348459, 14.739537], [7.321916, -1.498562, 14.706438], [9.646391, -3.133602, 14.717127], [6.157264, 6.702035, 15.06937], [10.574026, 5.266125, 12.645371], [7.139236, 0.607711, 12.755678], [6.512598, 4.744513, 12.736488], [3.000793, -0.018309, 12.752117], [5.288842, -1.709118, 12.736836], [6.817156, 2.664208, 10.665477], [6.215093, 6.744007, 10.665116], [8.533433, 4.999425, 10.651804], [5.084376, 0.323519, 10.673731], [7.391408, -1.410864, 10.678435], [3.032279, 0.03766, 8.683971], [5.385156, -1.690674, 8.600569], [10.608285, 5.353103, 8.614128], [7.12875, 0.572264, 8.577423], [6.454323, 4.741682, 8.596677], [5.071852, 0.398086, 6.60015], [7.334445, -1.449626, 6.246989], [3.927783, 8.512119, 6.608114], [6.27568, 6.836028, 6.565087], [8.491227, 5.007204, 6.643422], [7.251401, 2.816457, 3.416398]]}}, {"cell": "Σ5(100) twist boundary with one N", "site": "interstitial, 4 neighbours at 2.11–2.13 Å and the next at 3.20", "energy_from_the_grain_eV": -0.608, "k_mesh": [4, 4, 2], "energy_eV": -1316728.4664245348, "stress_GPa": [[1.0186, -0.0101, -0.3113], [-0.0101, 0.8848, -0.0846], [-0.3113, -0.0846, -0.4192]], "total_site_moment_bohr_magnetons": 0.0, "start_made_by": "relaxation in the learned potential PET-OMat", "start_angstrom": {"symbols": ["Au", "Au", "Au", "Au", "Au", "Au", "Au", "Au", "Au", "Au", "Au", "Au", "Au", "Au", "Au", "Au", "Au", "Au", "Au", "Au", "Au", "Au", "Au", "Au", "Au", "Au", "Au", "Au", "Au", "Au", "Au", "Au", "Au", "Au", "Au", "Au", "Au", "Au", "Au", "Au", "Au", "Au", "Au", "Au", "Au", "Au", "Au", "Au", "Au", "Au", "Au", "Au", "Au", "Au", "Au", "Au", "Au", "Au", "Au", "Au", "Au", "Au", "Au", "Au", "Au", "Au", "Au", "Au", "Au", "Au", "Au", "Au", "Au", "Au", "Au", "Au", "Au", "Au", "Au", "Au", "Au", "Au", "Au", "Au", "Au", "Au", "Au", "Au", "Au", "Au", "Au", "Au", "Au", "Au", "Au", "Au", "Au", "Au", "Au", "Au", "N"], "cell": [[8.748961, -2.91632, 0.0], [2.91632, 8.748961, 0.0], [1.749792, -0.583264, 21.268301]], "positions": [[10.437913, 2.231741, 17.200888], [4.671453, 2.33001, 16.870222], [4.580686, 5.283695, 17.212134], [7.58446, 2.262966, 17.235362], [10.381007, -0.664077, 17.17307], [11.831823, 3.751892, 19.194611], [6.028182, 3.705038, 19.191874], [8.978551, 0.800087, 19.282079], [3.148335, 0.876161, 19.195615], [3.170572, 3.716792, 19.175526], [-0.103269, -0.053402, -0.011929], [10.397032, -0.657893, 21.273784], [10.394753, 2.260975, 21.258378], [2.796667, 2.868247, 0.014695], [2.800665, 5.780179, 0.002632], [1.342569, 1.418032, 2.106826], [10.004334, 1.423064, 2.069623], [10.055335, 4.301297, 2.051276], [4.250551, 4.274568, 2.002528], [7.119108, 1.353276, 2.083896], [2.738641, 2.990073, 4.088405], [2.830867, 5.832954, 3.997725], [5.699511, 2.684771, 4.158519], [8.544857, -0.072421, 4.081573], [8.710598, 2.860306, 4.383927], [2.790275, 2.05046, 14.73649], [11.002832, 3.278311, 14.772181], [4.487156, 4.347853, 14.696792], [6.797854, 2.717521, 14.706878], [9.095885, 0.874566, 15.07359], [4.803545, 2.357496, 12.645717], [4.286444, 6.458886, 12.751799], [9.500056, -1.082073, 12.73533], [8.920928, 2.903045, 12.765332], [11.194122, 1.221139, 12.752609], [9.796204, -3.131719, 10.677734], [9.224464, 0.900769, 10.681823], [2.794393, 2.097965, 10.641493], [10.995204, 3.242626, 10.691839], [4.558111, 4.440002, 10.65903], [8.983623, 2.928758, 8.681601], [2.538493, 4.10532, 8.570416], [4.873096, 2.453661, 8.619734], [4.18751, 6.525947, 8.626751], [9.465581, -1.108143, 8.587894], [10.91394, 3.271835, 6.594595], [4.304437, 4.275589, 6.051915], [7.000074, 2.738414, 6.586196], [9.291923, 0.917285, 6.503086], [2.744366, 1.973017, 6.586612], [4.618453, -0.680995, 17.20822], [10.503989, 5.235358, 16.863651], [7.501274, -0.566493, 17.221262], [1.770368, -0.638981, 17.236964], [7.454514, 5.164514, 17.16496], [5.994814, 0.835554, 19.203165], [8.945804, -2.136011, 19.184755], [6.069965, 6.646199, 19.282676], [8.972534, 3.76837, 19.182993], [8.995641, 6.609576, 19.172775], [5.712973, 2.815398, -0.003466], [7.473992, 5.152899, 21.261345], [4.563865, -0.620269, 21.266276], [8.630126, 5.747199, -0.008571], [5.704305, -0.086453, -0.014871], [7.162657, 4.186302, 2.067018], [4.19771, -1.552593, 2.003335], [4.214911, 1.356436, 2.106308], [7.163508, -1.547086, 2.009694], [4.253531, 7.309736, 2.048527], [8.529975, 5.705343, 4.025607], [5.623369, -0.25203, 4.073675], [11.418532, 5.772682, 4.15635], [5.672595, 5.710315, 3.977153], [2.696336, 0.059871, 4.289404], [8.622022, 4.950669, 14.734039], [5.138586, 0.366127, 14.768911], [7.376617, -1.484216, 14.701776], [9.709654, -3.104851, 14.714841], [6.190293, 6.729079, 15.065645], [10.63447, 5.278453, 12.663703], [7.17957, 0.623625, 12.757296], [6.58626, 4.756209, 12.726768], [3.063833, 0.013079, 12.740358], [5.336782, -1.681507, 12.750147], [6.900001, 2.664941, 10.692804], [6.298387, 6.774693, 10.643004], [8.62721, 5.013436, 10.688047], [5.13254, 0.340505, 10.645114], [7.440041, -1.381059, 10.687768], [3.103943, 0.036308, 8.601532], [5.473609, -1.627655, 8.546469], [10.666276, 5.363314, 8.652406], [7.224173, 0.640872, 8.589178], [6.711743, 4.702116, 8.655441], [5.208825, 0.607636, 6.57132], [7.389277, -1.346765, 6.303485], [3.916224, 8.503224, 6.567194], [6.662242, 7.027689, 6.197372], [8.743284, 5.008997, 6.617322], [5.469153, 5.61192, 7.206449]]}, "relaxed_by_dft_angstrom": {"symbols": ["Au", "Au", "Au", "Au", "Au", "Au", "Au", "Au", "Au", "Au", "Au", "Au", "Au", "Au", "Au", "Au", "Au", "Au", "Au", "Au", "Au", "Au", "Au", "Au", "Au", "Au", "Au", "Au", "Au", "Au", "Au", "Au", "Au", "Au", "Au", "Au", "Au", "Au", "Au", "Au", "Au", "Au", "Au", "Au", "Au", "Au", "Au", "Au", "Au", "Au", "Au", "Au", "Au", "Au", "Au", "Au", "Au", "Au", "Au", "Au", "Au", "Au", "Au", "Au", "Au", "Au", "Au", "Au", "Au", "Au", "Au", "Au", "Au", "Au", "Au", "Au", "Au", "Au", "Au", "Au", "Au", "Au", "Au", "Au", "Au", "Au", "Au", "Au", "Au", "Au", "Au", "Au", "Au", "Au", "Au", "Au", "Au", "Au", "Au", "Au", "N"], "cell": [[8.748961, -2.91632, 0.0], [2.91632, 8.748961, 0.0], [1.749792, -0.583264, 21.268301]], "positions": [[10.439476, 2.232265, 17.207131], [4.670025, 2.319972, 16.868255], [4.581056, 5.277371, 17.214686], [7.589811, 2.265871, 17.231615], [10.371047, -0.666072, 17.168662], [11.824315, 3.747058, 19.202322], [6.020172, 3.694986, 19.186127], [8.96834, 0.800484, 19.276331], [3.140592, 0.87201, 19.193219], [3.162975, 3.71049, 19.177132], [-0.11041, -0.056028, -0.011459], [10.392886, -0.660172, 21.260944], [10.390163, 2.259817, 21.260528], [2.804346, 2.861356, 0.013171], [2.802138, 5.770452, 0.002207], [1.346694, 1.412598, 2.093022], [10.025164, 1.415487, 2.057524], [10.058408, 4.292732, 2.051239], [4.263943, 4.27598, 2.012174], [7.145537, 1.37167, 2.071645], [2.746776, 2.982602, 4.089168], [2.842781, 5.827382, 4.003407], [5.722011, 2.70574, 4.142521], [8.575026, -0.077154, 4.070317], [8.71323, 2.86538, 4.370877], [2.791852, 2.047162, 14.733123], [11.003184, 3.279587, 14.7744], [4.475744, 4.342296, 14.701895], [6.790861, 2.721138, 14.710934], [9.104159, 0.889653, 15.06683], [4.809052, 2.358288, 12.642981], [4.283497, 6.457054, 12.758127], [9.499418, -1.075731, 12.7367], [8.917646, 2.897256, 12.782266], [11.19885, 1.217013, 12.745066], [9.797248, -3.137081, 10.680038], [9.217944, 0.908629, 10.679295], [2.785057, 2.09136, 10.638018], [10.98227, 3.243626, 10.690115], [4.547441, 4.443503, 10.664161], [8.974314, 2.938827, 8.679814], [2.533964, 4.103689, 8.566022], [4.860496, 2.461163, 8.61592], [4.181171, 6.522481, 8.624467], [9.453902, -1.109853, 8.586432], [10.899164, 3.278384, 6.58923], [4.296778, 4.257296, 6.050586], [7.005305, 2.739032, 6.582043], [9.284034, 0.928823, 6.505269], [2.718377, 1.951638, 6.583246], [4.610384, -0.684341, 17.210618], [10.498773, 5.239435, 16.865423], [7.488464, -0.564513, 17.218796], [1.765876, -0.644566, 17.241185], [7.454305, 5.164291, 17.171023], [5.988436, 0.832654, 19.202594], [8.932274, -2.141332, 19.179149], [6.057419, 6.638996, 19.288599], [8.965755, 3.768015, 19.193625], [8.985988, 6.610396, 19.180831], [5.715295, 2.823744, -0.003092], [7.473238, 5.15595, 21.271521], [4.557853, -0.624884, 21.263929], [8.62601, 5.752761, -0.001724], [5.702326, -0.078472, -0.012309], [7.17884, 4.213948, 2.076627], [4.202042, -1.530182, 2.023069], [4.226258, 1.356227, 2.109795], [7.165777, -1.540049, 2.0002], [4.255869, 7.300433, 2.049131], [8.549983, 5.74326, 4.033461], [5.679197, -0.215077, 4.082798], [11.418958, 5.774944, 4.14138], [5.685863, 5.714151, 3.994199], [2.701727, 0.048816, 4.266175], [8.624692, 4.951562, 14.73512], [5.140185, 0.35939, 14.76669], [7.388838, -1.484113, 14.698721], [9.71825, -3.104053, 14.720014], [6.193915, 6.72412, 15.066035], [10.64549, 5.27802, 12.668766], [7.17524, 0.62098, 12.753429], [6.58103, 4.759963, 12.736674], [3.064894, 0.010542, 12.745897], [5.340349, -1.68544, 12.752951], [6.898529, 2.670866, 10.694257], [6.295015, 6.77071, 10.649211], [8.625261, 5.008947, 10.698801], [5.128802, 0.338977, 10.641347], [7.439642, -1.388842, 10.689927], [3.103378, 0.030542, 8.602012], [5.476983, -1.643724, 8.551608], [10.666206, 5.361219, 8.644434], [7.213935, 0.638642, 8.593732], [6.69209, 4.699529, 8.660011], [5.212134, 0.617261, 6.578966], [7.403736, -1.354187, 6.299928], [3.917314, 8.478862, 6.55547], [6.681826, 7.05695, 6.209164], [8.722828, 5.000634, 6.612848], [5.460769, 5.609069, 7.185511]]}}, {"cell": "Σ5(100) twist boundary with one N", "site": "in place of one Au, 1.3 Å from site 1, with like sites only 2.70 Å apart, 4 neighbours at 2.08–2.19 Å and the next at 3.14", "energy_from_the_grain_eV": -0.448, "k_mesh": [4, 4, 2], "energy_eV": -1303564.808013285, "stress_GPa": [[2.2004, -0.0284, -0.2752], [-0.0284, 1.8947, -0.3088], [-0.2752, -0.3088, 0.6929]], "total_site_moment_bohr_magnetons": 0.0, "start_made_by": "relaxation in the learned potential PET-OMat", "start_angstrom": {"symbols": ["Au", "Au", "Au", "Au", "Au", "Au", "Au", "Au", "Au", "Au", "Au", "Au", "Au", "Au", "Au", "Au", "Au", "Au", "Au", "Au", "Au", "Au", "Au", "Au", "Au", "Au", "N", "Au", "Au", "Au", "Au", "Au", "Au", "Au", "Au", "Au", "Au", "Au", "Au", "Au", "Au", "Au", "Au", "Au", "Au", "Au", "Au", "Au", "Au", "Au", "Au", "Au", "Au", "Au", "Au", "Au", "Au", "Au", "Au", "Au", "Au", "Au", "Au", "Au", "Au", "Au", "Au", "Au", "Au", "Au", "Au", "Au", "Au", "Au", "Au", "Au", "Au", "Au", "Au", "Au", "Au", "Au", "Au", "Au", "Au", "Au", "Au", "Au", "Au", "Au", "Au", "Au", "Au", "Au", "Au", "Au", "Au", "Au", "Au", "Au"], "cell": [[8.748961, -2.91632, 0.0], [2.91632, 8.748961, 0.0], [1.749792, -0.583264, 21.268301]], "positions": [[10.780934, 2.274032, 16.387811], [4.807635, 2.356746, 16.943863], [4.781502, 5.407386, 17.153196], [7.934193, 2.549722, 17.116647], [10.633781, -0.309471, 17.227649], [12.063138, 3.963884, 19.11904], [6.269011, 3.908821, 19.150332], [9.215397, 1.10212, 19.240407], [3.372554, 1.058533, 19.17417], [3.374574, 3.998324, 19.148024], [0.136896, 0.14189, -0.005829], [10.633097, -0.431976, 21.254704], [10.645385, 2.48211, 21.257957], [3.02455, 3.052167, -0.017719], [3.026279, 5.975464, -0.032926], [1.608475, 1.553904, 2.066782], [10.272476, 1.592309, 2.090885], [10.292484, 4.443899, 2.086984], [4.442786, 4.478414, 1.988712], [7.410205, 1.615014, 2.099368], [2.979501, 3.046991, 4.102058], [3.054759, 5.946913, 4.111601], [5.854828, 3.024669, 4.062267], [8.842414, 0.015464, 4.05088], [8.79286, 2.940575, 4.435063], [2.395006, 1.69171, 14.739814], [10.61185, 4.17784, 15.628532], [4.193374, 4.084154, 14.810993], [6.617603, 2.409344, 14.746259], [8.956833, 0.696933, 14.88848], [4.563844, 2.233256, 12.666099], [3.962424, 6.126401, 12.803246], [9.153766, -1.342215, 12.733527], [8.676834, 2.681551, 12.680927], [10.939415, 0.969133, 12.79271], [9.533047, -3.379149, 10.640118], [8.964101, 0.704869, 10.635604], [2.515143, 1.885169, 10.664922], [10.734557, 3.014207, 10.671193], [4.320636, 4.240333, 10.695678], [8.69754, 2.822336, 8.663888], [2.324014, 3.93931, 8.58022], [4.60101, 2.268896, 8.572013], [4.009824, 6.249173, 8.584664], [9.224123, -1.283009, 8.543639], [10.707218, 3.140528, 6.584324], [4.382164, 4.339263, 6.234156], [6.697418, 2.476733, 6.569466], [9.030105, 0.846731, 6.6047], [2.524464, 1.92622, 6.539617], [4.904111, -0.521118, 17.239049], [10.617893, 5.579879, 17.171281], [7.759594, -0.306713, 17.214001], [2.041487, -0.329467, 17.037818], [7.657065, 5.425465, 17.155054], [6.267289, 1.087691, 19.202018], [9.223077, -1.890803, 19.213366], [6.216706, 6.856866, 19.214064], [9.199229, 3.972579, 19.189706], [9.225321, 6.882074, 19.278735], [5.962587, 3.074767, 0.003935], [7.689528, 5.39723, 21.275761], [4.793018, -0.452221, 21.259749], [8.876404, 5.960335, -0.004233], [5.964038, 0.175033, 0.037367], [7.437617, 4.475864, 2.070635], [4.437212, -1.324235, 2.106495], [4.451612, 1.524504, 2.103188], [7.374898, -1.354209, 1.996509], [4.472393, 7.43381, 2.080214], [8.809735, 5.956557, 4.101861], [5.98078, 0.116218, 4.123168], [11.689905, 5.933293, 4.067554], [5.912703, 5.852766, 4.05043], [2.961142, 0.01932, 4.424733], [8.651783, 4.531374, 14.756231], [4.77654, 0.24876, 14.663791], [7.015644, -1.515298, 14.843756], [9.33702, -3.527598, 14.695496], [6.100223, 6.614659, 15.024072], [10.385649, 5.076026, 12.59244], [6.904561, 0.416338, 12.696361], [6.395538, 4.577175, 12.949508], [2.71189, -0.259138, 12.734291], [5.144062, -1.918854, 12.775075], [6.607912, 2.486864, 10.645149], [6.046477, 6.539994, 10.696782], [8.322022, 4.805925, 10.68126], [4.845911, 0.153288, 10.690468], [7.185066, -1.579867, 10.624521], [2.855089, -0.111394, 8.666835], [5.227161, -1.882693, 8.588101], [10.437619, 5.170491, 8.574361], [6.909021, 0.436715, 8.564958], [6.318749, 4.555543, 8.57143], [4.858015, 0.229573, 6.587906], [7.295747, -1.491239, 6.223125], [3.787779, 8.298395, 6.574319], [6.119979, 6.666317, 6.607616], [8.3694, 4.84731, 6.551338]]}, "relaxed_by_dft_angstrom": {"symbols": ["Au", "Au", "Au", "Au", "Au", "Au", "Au", "Au", "Au", "Au", "Au", "Au", "Au", "Au", "Au", "Au", "Au", "Au", "Au", "Au", "Au", "Au", "Au", "Au", "Au", "Au", "N", "Au", "Au", "Au", "Au", "Au", "Au", "Au", "Au", "Au", "Au", "Au", "Au", "Au", "Au", "Au", "Au", "Au", "Au", "Au", "Au", "Au", "Au", "Au", "Au", "Au", "Au", "Au", "Au", "Au", "Au", "Au", "Au", "Au", "Au", "Au", "Au", "Au", "Au", "Au", "Au", "Au", "Au", "Au", "Au", "Au", "Au", "Au", "Au", "Au", "Au", "Au", "Au", "Au", "Au", "Au", "Au", "Au", "Au", "Au", "Au", "Au", "Au", "Au", "Au", "Au", "Au", "Au", "Au", "Au", "Au", "Au", "Au", "Au"], "cell": [[8.748961, -2.91632, 0.0], [2.91632, 8.748961, 0.0], [1.749792, -0.583264, 21.268301]], "positions": [[10.777696, 2.254624, 16.394988], [4.806765, 2.387898, 16.952497], [4.779242, 5.434598, 17.154843], [7.919614, 2.539097, 17.105444], [10.625733, -0.319826, 17.231299], [12.048531, 3.944037, 19.126725], [6.261596, 3.897098, 19.145064], [9.207171, 1.092949, 19.239842], [3.365018, 1.059611, 19.180908], [3.376863, 3.990317, 19.164342], [0.129011, 0.137618, 0.000505], [10.632421, -0.434554, 21.261952], [10.635976, 2.476934, 21.261964], [3.02645, 3.051894, -0.004766], [3.027989, 5.976184, -0.01734], [1.606232, 1.561563, 2.072657], [10.279209, 1.601484, 2.103093], [10.294686, 4.444232, 2.095034], [4.454381, 4.490373, 1.991162], [7.414934, 1.617161, 2.096792], [2.983511, 3.047623, 4.101409], [3.069596, 5.954592, 4.117658], [5.852843, 3.025678, 4.062469], [8.843241, 0.028596, 4.058199], [8.792346, 2.946742, 4.435414], [2.431267, 1.69831, 14.744217], [10.620616, 4.171441, 15.603245], [4.196485, 4.120349, 14.803594], [6.59182, 2.438524, 14.736448], [8.948303, 0.704825, 14.88048], [4.550508, 2.23047, 12.667465], [3.957193, 6.138312, 12.78984], [9.175496, -1.329793, 12.745519], [8.689443, 2.689331, 12.692761], [10.939505, 0.99111, 12.796665], [9.525282, -3.369338, 10.646155], [8.966833, 0.70937, 10.640258], [2.517245, 1.886296, 10.660839], [10.732056, 3.028594, 10.662058], [4.317111, 4.236839, 10.692265], [8.684447, 2.816439, 8.665182], [2.321264, 3.938794, 8.583253], [4.600044, 2.259011, 8.574024], [4.006534, 6.241266, 8.578522], [9.221665, -1.287257, 8.545242], [10.700792, 3.136193, 6.583537], [4.378178, 4.328003, 6.238481], [6.695661, 2.462558, 6.567906], [9.033829, 0.840026, 6.614399], [2.527822, 1.917344, 6.540093], [4.895078, -0.512504, 17.242453], [10.626528, 5.569551, 17.170613], [7.756941, -0.310062, 17.21403], [2.05015, -0.341585, 17.045008], [7.649169, 5.429625, 17.171957], [6.256278, 1.074897, 19.202165], [9.215821, -1.910138, 19.209251], [6.21169, 6.856919, 19.226558], [9.203117, 3.95768, 19.171655], [9.224108, 6.864053, 19.268342], [5.956327, 3.066015, -0.001311], [7.690132, 5.392329, 21.262259], [4.790001, -0.452162, 21.259692], [8.874175, 5.951581, 0.002351], [5.962435, 0.164317, 0.027414], [7.433554, 4.473968, 2.067159], [4.446132, -1.323878, 2.094496], [4.455244, 1.529133, 2.0945], [7.379046, -1.345023, 1.998022], [4.483412, 7.447106, 2.087408], [8.817022, 5.953784, 4.096573], [5.979907, 0.11932, 4.118506], [11.691162, 5.947533, 4.065972], [5.927423, 5.856888, 4.047497], [2.968499, 0.021327, 4.421489], [8.63111, 4.537688, 14.76933], [4.803423, 0.250916, 14.668427], [7.019695, -1.519334, 14.832051], [9.35646, -3.518228, 14.697047], [6.130648, 6.595387, 15.008815], [10.386144, 5.079201, 12.608275], [6.916809, 0.423247, 12.698658], [6.392396, 4.580799, 12.909068], [2.718409, -0.261159, 12.736601], [5.139035, -1.908198, 12.763276], [6.60623, 2.490666, 10.658844], [6.03938, 6.544171, 10.676859], [8.328883, 4.809447, 10.676921], [4.847393, 0.156808, 10.68813], [7.190256, -1.586513, 10.635916], [2.841333, -0.116982, 8.662745], [5.221254, -1.881535, 8.588688], [10.432573, 5.168091, 8.568292], [6.909333, 0.426706, 8.577957], [6.316449, 4.545684, 8.564912], [4.85942, 0.220895, 6.587809], [7.290046, -1.495802, 6.225449], [3.778474, 8.288665, 6.568619], [6.116534, 6.659847, 6.60672], [8.36474, 4.84709, 6.55029]]}}], "run_times": ["r²SCAN equation of state in the DFT code (1 atoms): 14 s on 16 vCPUs (Intel Xeon).", "vibrations with the learned potential PET-OMat (108 atoms): 68 s on 16 vCPUs (Intel Xeon).", "search for sites, and vibrations, with the learned potential PET-OMat, 4 runs (96 to 108 atoms): 154 to 242 s each on 16 vCPUs (AMD EPYC, Intel Xeon).", "r²SCAN relaxation, 11 runs (96 to 109 atoms): 41 to 371 s each on 16 vCPUs (AMD EPYC, Intel Xeon).", "search for the boundary's structure with the learned potential PET-OMat, 3 runs (96 to 100 atoms): 54 to 71 s each on 16 vCPUs (AMD EPYC, Intel Xeon).", "r²SCAN relaxation, 7 runs (96 to 101 atoms): 173 to 1,026 s each on 60 vCPUs (AMD EPYC)."]}